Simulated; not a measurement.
{"series": "Oxygen vacancies in amorphous indium oxides in which a sixth of the In is replaced", "what_changes": "the cation that replaces it, with the O that keeps every cation fully oxidised, and the cells' size and rate of cooling where the members' names differ in them. Size alone can do as much as a cation, since In-rich cells of 60 metal atoms quenched 2 to 3% denser than those of 72. Films of In, Ga and Zn alone, but for In₂O₃ in its smaller cells, were quenched by another version of the learned potential", "about": "These values are gathered from the members' own records, and the series may have further members that aren't given here. A pair of members is compared in the methods that have both. The methods disagree on it if two put it in opposite orders, each by more than any stated margin, and it's otherwise too close to tell if one is within that margin. Signs are counted likewise. A percentage is null where the mean size is within the margin. Agreement between methods doesn't show that they're right.", "quantities": [{"quantity": "the share of sites that aren't at charge +2 with the Fermi level at the conduction edge, before any hop, in %", "methods_and_checks": [{"for": ["In₂O₃, in cells of 150 atoms, cooled at 30 K/ps", "In:Mg = 5:1, in cells of 145 atoms, cooled at 30 K/ps", "In:Sc = 5:1, in cells of 150 atoms, cooled at 30 K/ps", "In:Y = 5:1, in cells of 150 atoms, cooled at 30 K/ps", "In:La = 5:1, in cells of 150 atoms, cooled at 30 K/ps", "In:Si = 5:1, in cells of 155 atoms, cooled at 30 K/ps", "In:Ge = 5:1, in cells of 155 atoms, cooled at 30 K/ps", "In:Sn = 5:1, in cells of 155 atoms, cooled at 30 K/ps", "In:Hf = 5:1, in cells of 155 atoms, cooled at 30 K/ps", "In:Sb = 5:1, in cells of 160 atoms, cooled at 30 K/ps"], "about": "Plane-wave PAW DFT, in periodic amorphous cells of 52 to 72 metal atoms that a learned potential quenched and r²SCAN relaxed. r²SCAN found the structures, and the hybrids are single points there. DD-PBE0 has 1/ε∞ of exact exchange, and HISS is a double range-separated hybrid. \"HSE06, relaxed\" is no single point, but has each structure converged again in HSE06. At each charge DFT relaxed starting structures about the site, and for a full shell that stayed there a learned potential proposed more. The lowest form at the site was taken, which needn't be the lowest in the cell. Where hops were searched, it then settled, step by step, into any lower minimum that it reaches with its electrons kept, either over less than 0.2 eV or, if that minimum is no hop away, by a way no higher than its lowest hop. Values are for the settled form unless they say otherwise. A vacancy lies at that O site of the perfect film which is left over when all O are matched to those by the least movement, so it can move while trapped electrons stay on some of the same metals. An ionised one often settles at another site, and its main level then includes that move. Annealing, which wasn't done, would let an ionised one find lower sites and the glass close up further about it, and so raise its levels. Where no other start held two electrons, some moved metals or an O by 1 to 3 Å to make room for them, and how fast such a form arises is unknown. A formation energy has the Fermi level at the conduction edge, counts O from ½O₂ and H from ½H₂ at rest, and has Kumagai and Oba's correction for a charge's images. A level (q/q′) is the Fermi level at which those charges tie. Levels are counted from the same method's conduction edge in the perfect cell, with its atoms at rest, so a negative one is in the gap and a positive one in the band. A site that traps nothing in r²SCAN counts as a donor in the hybrids too, in which no search was made. A random sample of defects was repeated, across some tens of amorphous oxides of In or Sn with various other cations. From each method's conduction edge, 136 levels lay on average 0.53 eV higher in r²SCAN than in the RPA with G₀W₀'s edge, and 0.38 higher in HSE06 (20 and 14% of G₀W₀'s gap). DD-PBE0's and HISS's differed from the RPA's by 2 and 4% of it (root mean squares), though their gaps are 19 and 23% wider. None of those was a one-electron level, or that of a hydroxyl's own search. Shallow forms may ionise in a larger cell. Nothing that this method gives for defects in this film has been checked against measurements. Against six measured amorphous oxides with Sn or Mg, HSE06's gaps were on average 31% too narrow, and HISS's and DD-PBE0's 12 and 15% off (root mean squares). What follows is of the same method in oxides of In, Ga and Zn alone. We found no measured thermodynamic level or formation energy of this defect in an amorphous film, so those and their trends with composition are unchecked. In crystalline ZnO, each method makes the vacancy deep, with no stable +1 charge, as is observed. Its filled level's depth there was 32% (1.0 eV) less than its absorption peak's energy in HSE06, which misses our bar of 0.8 eV, and 9 to 11% less in DD-PBE0 and HISS. With no bar set, 53 neutral vacancies' filled levels in amorphous InGaZnO₄ were compared with the mean optical depths of states in two sorts of transistor, which were put down to vacancies only by comparison with DFT. On average HSE06's were 17 and 31% too shallow, DD-PBE0's 36 and 13% too deep, and HISS's within 15%. HSE06's gap of amorphous InGaZnO₄ is 21% under measured ones, and DD-PBE0's and HISS's are 8 to 9% over."}, {"for": ["In:Zn = 5:1, in cells of 174 atoms, cooled at 30 K/ps"], "about": "Plane-wave PAW DFT, in periodic amorphous cells of about 72 metal atoms that a learned potential quenched and r²SCAN relaxed. r²SCAN found the structures, and the hybrids are single points there. DD-PBE0 has 1/ε∞ of exact exchange, and HISS is a double range-separated hybrid. \"HSE06, relaxed\" is no single point, but has each structure converged again in HSE06. At each charge DFT relaxed starting structures about the site, and for a full shell that stayed there a learned potential proposed more. The lowest form at the site was taken, which needn't be the lowest in the cell. Where hops were searched, it then settled, step by step, into any lower minimum that it reaches with its electrons kept, either over less than 0.2 eV or, if that minimum is no hop away, by a way no higher than its lowest hop. Values are for the settled form unless they say otherwise. A vacancy lies at that O site of the perfect film which is left over when all O are matched to those by the least movement, so it can move while trapped electrons stay on some of the same metals. An ionised one often settles at another site, and its main level then includes that move. Annealing, which wasn't done, would let an ionised one find lower sites and the glass close up further about it, and so raise its levels. A formation energy has the Fermi level at the conduction edge, counts O from ½O₂ and H from ½H₂ at rest, and has Kumagai and Oba's correction for a charge's images. A level (q/q′) is the Fermi level at which those charges tie. Levels are counted from the same method's conduction edge in the perfect cell, with its atoms at rest, so a negative one is in the gap and a positive one in the band. A site that traps nothing in r²SCAN counts as a donor in the hybrids too, in which no search was made. From each method's conduction edge, 29 levels lay on average 0.57 eV higher in r²SCAN than in the RPA with G₀W₀'s edge, and 0.40 higher in HSE06 (19 and 14% of G₀W₀'s gap). DD-PBE0's and HISS's differed from the RPA's by 2 and 5% of it (root mean squares), though their gaps are 17% wider. In a larger sample r²SCAN's offset from the RPA was about 60% greater in Ga₂O₃ than in In-rich films, and HSE06's 35% (from seven and eight levels), so both probably understate a fall in levels with Ga. Shallow forms may ionise in a larger cell, and are commonest in films with little Ga. We found no measured thermodynamic level or formation energy of this defect in an amorphous film, so those and their trends with composition are unchecked. In crystalline ZnO, each method makes the vacancy deep, with no stable +1 charge, as is observed. Its filled level's depth there was 32% (1.0 eV) less than its absorption peak's energy in HSE06, which misses our bar of 0.8 eV, and 9 to 11% less in DD-PBE0 and HISS. With no bar set, 53 neutral vacancies' filled levels in amorphous InGaZnO₄ were compared with the mean optical depths of states in two sorts of transistor, which were put down to vacancies only by comparison with DFT. On average HSE06's were 17 and 31% too shallow, DD-PBE0's 36 and 13% too deep, and HISS's within 15%. HSE06's gap of amorphous InGaZnO₄ is 21% under measured ones, and DD-PBE0's and HISS's are 8 to 9% over."}, {"for": ["In:Ti = 5:1, in cells of 155 atoms, cooled at 30 K/ps"], "about": "Plane-wave PAW DFT, in periodic amorphous cells of 52 to 72 metal atoms that a learned potential quenched and r²SCAN relaxed. r²SCAN found the structures, and the hybrids are single points there. DD-PBE0 has 1/ε∞ of exact exchange, and HISS is a double range-separated hybrid. \"HSE06, relaxed\" is no single point, but has each structure converged again in HSE06. At each charge DFT relaxed starting structures about the site, and for a full shell that stayed there a learned potential proposed more. The lowest form at the site was taken, which needn't be the lowest in the cell. Where hops were searched, it then settled, step by step, into any lower minimum that it reaches with its electrons kept, either over less than 0.2 eV or, if that minimum is no hop away, by a way no higher than its lowest hop. Values are for the settled form unless they say otherwise. No search was made for single electrons on one or two Ti ions, which r²SCAN may not hold. A vacancy lies at that O site of the perfect film which is left over when all O are matched to those by the least movement, so it can move while trapped electrons stay on some of the same metals. An ionised one often settles at another site, and its main level then includes that move. Annealing, which wasn't done, would let an ionised one find lower sites and the glass close up further about it, and so raise its levels. Where no other start held two electrons, some moved metals or an O by 1 to 3 Å to make room for them, and how fast such a form arises is unknown. A formation energy has the Fermi level at the conduction edge, counts O from ½O₂ and H from ½H₂ at rest, and has Kumagai and Oba's correction for a charge's images. A level (q/q′) is the Fermi level at which those charges tie. Levels are counted from the same method's conduction edge in the perfect cell, with its atoms at rest, so a negative one is in the gap and a positive one in the band. A site that traps nothing in r²SCAN counts as a donor in the hybrids too, in which no search was made. A random sample of defects was repeated, across some tens of amorphous oxides of In or Sn with various other cations. From each method's conduction edge, 136 levels lay on average 0.53 eV higher in r²SCAN than in the RPA with G₀W₀'s edge, and 0.38 higher in HSE06 (20 and 14% of G₀W₀'s gap). DD-PBE0's and HISS's differed from the RPA's by 2 and 4% of it (root mean squares), though their gaps are 19 and 23% wider. None of those was a one-electron level, or that of a hydroxyl's own search. Shallow forms may ionise in a larger cell. Nothing that this method gives for defects in this film has been checked against measurements. Against six measured amorphous oxides with Sn or Mg, HSE06's gaps were on average 31% too narrow, and HISS's and DD-PBE0's 12 and 15% off (root mean squares). What follows is of the same method in oxides of In, Ga and Zn alone. We found no measured thermodynamic level or formation energy of this defect in an amorphous film, so those and their trends with composition are unchecked. In crystalline ZnO, each method makes the vacancy deep, with no stable +1 charge, as is observed. Its filled level's depth there was 32% (1.0 eV) less than its absorption peak's energy in HSE06, which misses our bar of 0.8 eV, and 9 to 11% less in DD-PBE0 and HISS. With no bar set, 53 neutral vacancies' filled levels in amorphous InGaZnO₄ were compared with the mean optical depths of states in two sorts of transistor, which were put down to vacancies only by comparison with DFT. On average HSE06's were 17 and 31% too shallow, DD-PBE0's 36 and 13% too deep, and HISS's within 15%. HSE06's gap of amorphous InGaZnO₄ is 21% under measured ones, and DD-PBE0's and HISS's are 8 to 9% over."}, {"for": ["In:Nb = 5:1, in cells of 160 atoms, cooled at 30 K/ps"], "about": "Plane-wave PAW DFT, in periodic amorphous cells of 52 to 72 metal atoms that a learned potential quenched and r²SCAN relaxed. r²SCAN found the structures, and the hybrids are single points there. DD-PBE0 has 1/ε∞ of exact exchange, and HISS is a double range-separated hybrid. \"HSE06, relaxed\" is no single point, but has each structure converged again in HSE06. At each charge DFT relaxed starting structures about the site, and for a full shell that stayed there a learned potential proposed more. The lowest form at the site was taken, which needn't be the lowest in the cell. Where hops were searched, it then settled, step by step, into any lower minimum that it reaches with its electrons kept, either over less than 0.2 eV or, if that minimum is no hop away, by a way no higher than its lowest hop. Values are for the settled form unless they say otherwise. No search was made for single electrons on one or two Nb ions, which r²SCAN may not hold. A vacancy lies at that O site of the perfect film which is left over when all O are matched to those by the least movement, so it can move while trapped electrons stay on some of the same metals. An ionised one often settles at another site, and its main level then includes that move. Annealing, which wasn't done, would let an ionised one find lower sites and the glass close up further about it, and so raise its levels. Where no other start held two electrons, some moved metals or an O by 1 to 3 Å to make room for them, and how fast such a form arises is unknown. A formation energy has the Fermi level at the conduction edge, counts O from ½O₂ and H from ½H₂ at rest, and has Kumagai and Oba's correction for a charge's images. A level (q/q′) is the Fermi level at which those charges tie. Levels are counted from the same method's conduction edge in the perfect cell, with its atoms at rest, so a negative one is in the gap and a positive one in the band. A site that traps nothing in r²SCAN counts as a donor in the hybrids too, in which no search was made. A random sample of defects was repeated, across some tens of amorphous oxides of In or Sn with various other cations. From each method's conduction edge, 136 levels lay on average 0.53 eV higher in r²SCAN than in the RPA with G₀W₀'s edge, and 0.38 higher in HSE06 (20 and 14% of G₀W₀'s gap). DD-PBE0's and HISS's differed from the RPA's by 2 and 4% of it (root mean squares), though their gaps are 19 and 23% wider. None of those was a one-electron level, or that of a hydroxyl's own search. Shallow forms may ionise in a larger cell. Nothing that this method gives for defects in this film has been checked against measurements. Against six measured amorphous oxides with Sn or Mg, HSE06's gaps were on average 31% too narrow, and HISS's and DD-PBE0's 12 and 15% off (root mean squares). What follows is of the same method in oxides of In, Ga and Zn alone. We found no measured thermodynamic level or formation energy of this defect in an amorphous film, so those and their trends with composition are unchecked. In crystalline ZnO, each method makes the vacancy deep, with no stable +1 charge, as is observed. Its filled level's depth there was 32% (1.0 eV) less than its absorption peak's energy in HSE06, which misses our bar of 0.8 eV, and 9 to 11% less in DD-PBE0 and HISS. With no bar set, 53 neutral vacancies' filled levels in amorphous InGaZnO₄ were compared with the mean optical depths of states in two sorts of transistor, which were put down to vacancies only by comparison with DFT. On average HSE06's were 17 and 31% too shallow, DD-PBE0's 36 and 13% too deep, and HISS's within 15%. HSE06's gap of amorphous InGaZnO₄ is 21% under measured ones, and DD-PBE0's and HISS's are 8 to 9% over."}, {"for": ["In:Ta = 5:1, in cells of 160 atoms, cooled at 30 K/ps"], "about": "Plane-wave PAW DFT, in periodic amorphous cells of 52 to 72 metal atoms that a learned potential quenched and r²SCAN relaxed. r²SCAN found the structures, and the hybrids are single points there. DD-PBE0 has 1/ε∞ of exact exchange, and HISS is a double range-separated hybrid. \"HSE06, relaxed\" is no single point, but has each structure converged again in HSE06. At each charge DFT relaxed starting structures about the site, and for a full shell that stayed there a learned potential proposed more. The lowest form at the site was taken, which needn't be the lowest in the cell. Where hops were searched, it then settled, step by step, into any lower minimum that it reaches with its electrons kept, either over less than 0.2 eV or, if that minimum is no hop away, by a way no higher than its lowest hop. Values are for the settled form unless they say otherwise. No search was made for single electrons on one or two Ta ions, which r²SCAN may not hold. A vacancy lies at that O site of the perfect film which is left over when all O are matched to those by the least movement, so it can move while trapped electrons stay on some of the same metals. An ionised one often settles at another site, and its main level then includes that move. Annealing, which wasn't done, would let an ionised one find lower sites and the glass close up further about it, and so raise its levels. Where no other start held two electrons, some moved metals or an O by 1 to 3 Å to make room for them, and how fast such a form arises is unknown. A formation energy has the Fermi level at the conduction edge, counts O from ½O₂ and H from ½H₂ at rest, and has Kumagai and Oba's correction for a charge's images. A level (q/q′) is the Fermi level at which those charges tie. Levels are counted from the same method's conduction edge in the perfect cell, with its atoms at rest, so a negative one is in the gap and a positive one in the band. A site that traps nothing in r²SCAN counts as a donor in the hybrids too, in which no search was made. A random sample of defects was repeated, across some tens of amorphous oxides of In or Sn with various other cations. From each method's conduction edge, 136 levels lay on average 0.53 eV higher in r²SCAN than in the RPA with G₀W₀'s edge, and 0.38 higher in HSE06 (20 and 14% of G₀W₀'s gap). DD-PBE0's and HISS's differed from the RPA's by 2 and 4% of it (root mean squares), though their gaps are 19 and 23% wider. None of those was a one-electron level, or that of a hydroxyl's own search. Shallow forms may ionise in a larger cell. Nothing that this method gives for defects in this film has been checked against measurements. Against six measured amorphous oxides with Sn or Mg, HSE06's gaps were on average 31% too narrow, and HISS's and DD-PBE0's 12 and 15% off (root mean squares). What follows is of the same method in oxides of In, Ga and Zn alone. We found no measured thermodynamic level or formation energy of this defect in an amorphous film, so those and their trends with composition are unchecked. In crystalline ZnO, each method makes the vacancy deep, with no stable +1 charge, as is observed. Its filled level's depth there was 32% (1.0 eV) less than its absorption peak's energy in HSE06, which misses our bar of 0.8 eV, and 9 to 11% less in DD-PBE0 and HISS. With no bar set, 53 neutral vacancies' filled levels in amorphous InGaZnO₄ were compared with the mean optical depths of states in two sorts of transistor, which were put down to vacancies only by comparison with DFT. On average HSE06's were 17 and 31% too shallow, DD-PBE0's 36 and 13% too deep, and HISS's within 15%. HSE06's gap of amorphous InGaZnO₄ is 21% under measured ones, and DD-PBE0's and HISS's are 8 to 9% over."}, {"for": ["In:W = 5:1, in cells of 165 atoms, cooled at 30 K/ps"], "about": "Plane-wave PAW DFT, in periodic amorphous cells of 52 to 72 metal atoms that a learned potential quenched and r²SCAN relaxed. r²SCAN found the structures, and the hybrids are single points there. DD-PBE0 has 1/ε∞ of exact exchange, and HISS is a double range-separated hybrid. \"HSE06, relaxed\" is no single point, but has each structure converged again in HSE06. At each charge DFT relaxed starting structures about the site, and for a full shell that stayed there a learned potential proposed more. The lowest form at the site was taken, which needn't be the lowest in the cell. Where hops were searched, it then settled, step by step, into any lower minimum that it reaches with its electrons kept, either over less than 0.2 eV or, if that minimum is no hop away, by a way no higher than its lowest hop. Values are for the settled form unless they say otherwise. No search was made for single electrons on one or two W ions, which r²SCAN may not hold. A vacancy lies at that O site of the perfect film which is left over when all O are matched to those by the least movement, so it can move while trapped electrons stay on some of the same metals. An ionised one often settles at another site, and its main level then includes that move. Annealing, which wasn't done, would let an ionised one find lower sites and the glass close up further about it, and so raise its levels. Where no other start held two electrons, some moved metals or an O by 1 to 3 Å to make room for them, and how fast such a form arises is unknown. A formation energy has the Fermi level at the conduction edge, counts O from ½O₂ and H from ½H₂ at rest, and has Kumagai and Oba's correction for a charge's images. A level (q/q′) is the Fermi level at which those charges tie. Levels are counted from the same method's conduction edge in the perfect cell, with its atoms at rest, so a negative one is in the gap and a positive one in the band. A site that traps nothing in r²SCAN counts as a donor in the hybrids too, in which no search was made. A random sample of defects was repeated, across some tens of amorphous oxides of In or Sn with various other cations. From each method's conduction edge, 136 levels lay on average 0.53 eV higher in r²SCAN than in the RPA with G₀W₀'s edge, and 0.38 higher in HSE06 (20 and 14% of G₀W₀'s gap). DD-PBE0's and HISS's differed from the RPA's by 2 and 4% of it (root mean squares), though their gaps are 19 and 23% wider. None of those was a one-electron level, or that of a hydroxyl's own search. Shallow forms may ionise in a larger cell. Nothing that this method gives for defects in this film has been checked against measurements. Against six measured amorphous oxides with Sn or Mg, HSE06's gaps were on average 31% too narrow, and HISS's and DD-PBE0's 12 and 15% off (root mean squares). What follows is of the same method in oxides of In, Ga and Zn alone. We found no measured thermodynamic level or formation energy of this defect in an amorphous film, so those and their trends with composition are unchecked. In crystalline ZnO, each method makes the vacancy deep, with no stable +1 charge, as is observed. Its filled level's depth there was 32% (1.0 eV) less than its absorption peak's energy in HSE06, which misses our bar of 0.8 eV, and 9 to 11% less in DD-PBE0 and HISS. With no bar set, 53 neutral vacancies' filled levels in amorphous InGaZnO₄ were compared with the mean optical depths of states in two sorts of transistor, which were put down to vacancies only by comparison with DFT. On average HSE06's were 17 and 31% too shallow, DD-PBE0's 36 and 13% too deep, and HISS's within 15%. HSE06's gap of amorphous InGaZnO₄ is 21% under measured ones, and DD-PBE0's and HISS's are 8 to 9% over."}], "members": [{"member": "In₂O₃, in cells of 150 atoms, cooled at 30 K/ps", "note": "Of 24 sites.", "r²SCAN": 0.0, "HSE06": 0.0, "DD-PBE0": 0.0, "HISS": 0.0}, {"member": "In:Mg = 5:1, in cells of 145 atoms, cooled at 30 K/ps", "note": "Of 24 sites.", "r²SCAN": 0.0, "HSE06": 4.0, "DD-PBE0": 25.0, "HISS": 25.0}, {"member": "In:Zn = 5:1, in cells of 174 atoms, cooled at 30 K/ps", "note": "Of 28 sites.", "r²SCAN": 4.0, "HSE06": 4.0, "DD-PBE0": 14.0, "HISS": 25.0}, {"member": "In:Sc = 5:1, in cells of 150 atoms, cooled at 30 K/ps", "note": "Of 12 sites.", "r²SCAN": 0.0, "HSE06": 17.0, "DD-PBE0": 42.0}, {"member": "In:Y = 5:1, in cells of 150 atoms, cooled at 30 K/ps", "note": "Of 12 sites.", "r²SCAN": 8.0, "HSE06": 17.0, "DD-PBE0": 42.0, "HISS": 42.0}, {"member": "In:La = 5:1, in cells of 150 atoms, cooled at 30 K/ps", "note": "Of 12 sites.", "r²SCAN": 8.0, "HSE06": 17.0, "DD-PBE0": 58.0, "HISS": 58.0}, {"member": "In:Si = 5:1, in cells of 155 atoms, cooled at 30 K/ps", "note": "Of 24 sites.", "r²SCAN": 8.0, "HSE06": 12.0, "DD-PBE0": 42.0}, {"member": "In:Ge = 5:1, in cells of 155 atoms, cooled at 30 K/ps", "note": "Of 24 sites.", "r²SCAN": 4.0, "HSE06": 12.0}, {"member": "In:Sn = 5:1, in cells of 155 atoms, cooled at 30 K/ps", "note": "Of 24 sites.", "r²SCAN": 0.0, "HSE06": 0.0, "DD-PBE0": 0.0, "HISS": 4.0}, {"member": "In:Ti = 5:1, in cells of 155 atoms, cooled at 30 K/ps", "note": "Of 24 sites.", "r²SCAN": 4.0, "HSE06": 8.0, "DD-PBE0": 25.0, "HISS": 25.0}, {"member": "In:Hf = 5:1, in cells of 155 atoms, cooled at 30 K/ps", "note": "Of 24 sites.", "r²SCAN": 9.0, "HSE06": 13.0, "DD-PBE0": 30.0, "HISS": 30.0}, {"member": "In:Sb = 5:1, in cells of 160 atoms, cooled at 30 K/ps", "note": "Of 12 sites.", "r²SCAN": 0.0, "HSE06": 8.0, "DD-PBE0": 42.0, "HISS": 42.0}, {"member": "In:Nb = 5:1, in cells of 160 atoms, cooled at 30 K/ps", "note": "Of 12 sites.", "r²SCAN": 0.0, "HSE06": 25.0, "DD-PBE0": 50.0, "HISS": 50.0}, {"member": "In:Ta = 5:1, in cells of 160 atoms, cooled at 30 K/ps", "note": "Of 12 sites.", "r²SCAN": 17.0, "HSE06": 25.0, "DD-PBE0": 50.0, "HISS": 42.0}, {"member": "In:W = 5:1, in cells of 165 atoms, cooled at 30 K/ps", "note": "Of 24 sites.", "r²SCAN": 25.0, "HSE06": 42.0, "DD-PBE0": 62.0, "HISS": 62.0}]}, {"quantity": "the mean over sites of the level (+2/0) from the conduction edge, in eV", "methods_and_checks": [{"for": ["In₂O₃, in cells of 150 atoms, cooled at 30 K/ps", "In:Mg = 5:1, in cells of 145 atoms, cooled at 30 K/ps", "In:Sc = 5:1, in cells of 150 atoms, cooled at 30 K/ps", "In:Y = 5:1, in cells of 150 atoms, cooled at 30 K/ps", "In:La = 5:1, in cells of 150 atoms, cooled at 30 K/ps", "In:Si = 5:1, in cells of 155 atoms, cooled at 30 K/ps", "In:Ge = 5:1, in cells of 155 atoms, cooled at 30 K/ps", "In:Sn = 5:1, in cells of 155 atoms, cooled at 30 K/ps", "In:Hf = 5:1, in cells of 155 atoms, cooled at 30 K/ps", "In:Sb = 5:1, in cells of 160 atoms, cooled at 30 K/ps"], "about": "Plane-wave PAW DFT, in periodic amorphous cells of 52 to 72 metal atoms that a learned potential quenched and r²SCAN relaxed. r²SCAN found the structures, and the hybrids are single points there. DD-PBE0 has 1/ε∞ of exact exchange, and HISS is a double range-separated hybrid. \"HSE06, relaxed\" is no single point, but has each structure converged again in HSE06. At each charge DFT relaxed starting structures about the site, and for a full shell that stayed there a learned potential proposed more. The lowest form at the site was taken, which needn't be the lowest in the cell. Where hops were searched, it then settled, step by step, into any lower minimum that it reaches with its electrons kept, either over less than 0.2 eV or, if that minimum is no hop away, by a way no higher than its lowest hop. Values are for the settled form unless they say otherwise. A vacancy lies at that O site of the perfect film which is left over when all O are matched to those by the least movement, so it can move while trapped electrons stay on some of the same metals. An ionised one often settles at another site, and its main level then includes that move. Annealing, which wasn't done, would let an ionised one find lower sites and the glass close up further about it, and so raise its levels. Where no other start held two electrons, some moved metals or an O by 1 to 3 Å to make room for them, and how fast such a form arises is unknown. A formation energy has the Fermi level at the conduction edge, counts O from ½O₂ and H from ½H₂ at rest, and has Kumagai and Oba's correction for a charge's images. A level (q/q′) is the Fermi level at which those charges tie. Levels are counted from the same method's conduction edge in the perfect cell, with its atoms at rest, so a negative one is in the gap and a positive one in the band. A site that has no such form, as one that traps nothing, has no value. Two sites of a cell that give the same values, as where they lead to one form, count once. The methods share their sites, so they can agree on a difference that is only the sites' scatter, and the margin is only about one standard error of a difference. A random sample of defects was repeated, across some tens of amorphous oxides of In or Sn with various other cations. From each method's conduction edge, 136 levels lay on average 0.53 eV higher in r²SCAN than in the RPA with G₀W₀'s edge, and 0.38 higher in HSE06 (20 and 14% of G₀W₀'s gap). DD-PBE0's and HISS's differed from the RPA's by 2 and 4% of it (root mean squares), though their gaps are 19 and 23% wider. None of those was a one-electron level, or that of a hydroxyl's own search. Shallow forms may ionise in a larger cell. Nothing that this method gives for defects in this film has been checked against measurements. Against six measured amorphous oxides with Sn or Mg, HSE06's gaps were on average 31% too narrow, and HISS's and DD-PBE0's 12 and 15% off (root mean squares). What follows is of the same method in oxides of In, Ga and Zn alone. We found no measured thermodynamic level or formation energy of this defect in an amorphous film, so those and their trends with composition are unchecked. In crystalline ZnO, each method makes the vacancy deep, with no stable +1 charge, as is observed. Its filled level's depth there was 32% (1.0 eV) less than its absorption peak's energy in HSE06, which misses our bar of 0.8 eV, and 9 to 11% less in DD-PBE0 and HISS. With no bar set, 53 neutral vacancies' filled levels in amorphous InGaZnO₄ were compared with the mean optical depths of states in two sorts of transistor, which were put down to vacancies only by comparison with DFT. On average HSE06's were 17 and 31% too shallow, DD-PBE0's 36 and 13% too deep, and HISS's within 15%. HSE06's gap of amorphous InGaZnO₄ is 21% under measured ones, and DD-PBE0's and HISS's are 8 to 9% over."}, {"for": ["In:Zn = 5:1, in cells of 174 atoms, cooled at 30 K/ps"], "about": "Plane-wave PAW DFT, in periodic amorphous cells of about 72 metal atoms that a learned potential quenched and r²SCAN relaxed. r²SCAN found the structures, and the hybrids are single points there. DD-PBE0 has 1/ε∞ of exact exchange, and HISS is a double range-separated hybrid. \"HSE06, relaxed\" is no single point, but has each structure converged again in HSE06. At each charge DFT relaxed starting structures about the site, and for a full shell that stayed there a learned potential proposed more. The lowest form at the site was taken, which needn't be the lowest in the cell. Where hops were searched, it then settled, step by step, into any lower minimum that it reaches with its electrons kept, either over less than 0.2 eV or, if that minimum is no hop away, by a way no higher than its lowest hop. Values are for the settled form unless they say otherwise. A vacancy lies at that O site of the perfect film which is left over when all O are matched to those by the least movement, so it can move while trapped electrons stay on some of the same metals. An ionised one often settles at another site, and its main level then includes that move. Annealing, which wasn't done, would let an ionised one find lower sites and the glass close up further about it, and so raise its levels. A formation energy has the Fermi level at the conduction edge, counts O from ½O₂ and H from ½H₂ at rest, and has Kumagai and Oba's correction for a charge's images. A level (q/q′) is the Fermi level at which those charges tie. Levels are counted from the same method's conduction edge in the perfect cell, with its atoms at rest, so a negative one is in the gap and a positive one in the band. A site that has no such form, as one that traps nothing, has no value. Two sites of a cell that give the same values, as where they lead to one form, count once. The methods share their sites, so they can agree on a difference that is only the sites' scatter, and the margin is only about one standard error of a difference. From each method's conduction edge, 29 levels lay on average 0.57 eV higher in r²SCAN than in the RPA with G₀W₀'s edge, and 0.40 higher in HSE06 (19 and 14% of G₀W₀'s gap). DD-PBE0's and HISS's differed from the RPA's by 2 and 5% of it (root mean squares), though their gaps are 17% wider. In a larger sample r²SCAN's offset from the RPA was about 60% greater in Ga₂O₃ than in In-rich films, and HSE06's 35% (from seven and eight levels), so both probably understate a fall in levels with Ga. Shallow forms may ionise in a larger cell, and are commonest in films with little Ga. We found no measured thermodynamic level or formation energy of this defect in an amorphous film, so those and their trends with composition are unchecked. In crystalline ZnO, each method makes the vacancy deep, with no stable +1 charge, as is observed. Its filled level's depth there was 32% (1.0 eV) less than its absorption peak's energy in HSE06, which misses our bar of 0.8 eV, and 9 to 11% less in DD-PBE0 and HISS. With no bar set, 53 neutral vacancies' filled levels in amorphous InGaZnO₄ were compared with the mean optical depths of states in two sorts of transistor, which were put down to vacancies only by comparison with DFT. On average HSE06's were 17 and 31% too shallow, DD-PBE0's 36 and 13% too deep, and HISS's within 15%. HSE06's gap of amorphous InGaZnO₄ is 21% under measured ones, and DD-PBE0's and HISS's are 8 to 9% over."}, {"for": ["In:Ti = 5:1, in cells of 155 atoms, cooled at 30 K/ps"], "about": "Plane-wave PAW DFT, in periodic amorphous cells of 52 to 72 metal atoms that a learned potential quenched and r²SCAN relaxed. r²SCAN found the structures, and the hybrids are single points there. DD-PBE0 has 1/ε∞ of exact exchange, and HISS is a double range-separated hybrid. \"HSE06, relaxed\" is no single point, but has each structure converged again in HSE06. At each charge DFT relaxed starting structures about the site, and for a full shell that stayed there a learned potential proposed more. The lowest form at the site was taken, which needn't be the lowest in the cell. Where hops were searched, it then settled, step by step, into any lower minimum that it reaches with its electrons kept, either over less than 0.2 eV or, if that minimum is no hop away, by a way no higher than its lowest hop. Values are for the settled form unless they say otherwise. No search was made for single electrons on one or two Ti ions, which r²SCAN may not hold. A vacancy lies at that O site of the perfect film which is left over when all O are matched to those by the least movement, so it can move while trapped electrons stay on some of the same metals. An ionised one often settles at another site, and its main level then includes that move. Annealing, which wasn't done, would let an ionised one find lower sites and the glass close up further about it, and so raise its levels. Where no other start held two electrons, some moved metals or an O by 1 to 3 Å to make room for them, and how fast such a form arises is unknown. A formation energy has the Fermi level at the conduction edge, counts O from ½O₂ and H from ½H₂ at rest, and has Kumagai and Oba's correction for a charge's images. A level (q/q′) is the Fermi level at which those charges tie. Levels are counted from the same method's conduction edge in the perfect cell, with its atoms at rest, so a negative one is in the gap and a positive one in the band. A site that has no such form, as one that traps nothing, has no value. Two sites of a cell that give the same values, as where they lead to one form, count once. The methods share their sites, so they can agree on a difference that is only the sites' scatter, and the margin is only about one standard error of a difference. A random sample of defects was repeated, across some tens of amorphous oxides of In or Sn with various other cations. From each method's conduction edge, 136 levels lay on average 0.53 eV higher in r²SCAN than in the RPA with G₀W₀'s edge, and 0.38 higher in HSE06 (20 and 14% of G₀W₀'s gap). DD-PBE0's and HISS's differed from the RPA's by 2 and 4% of it (root mean squares), though their gaps are 19 and 23% wider. None of those was a one-electron level, or that of a hydroxyl's own search. Shallow forms may ionise in a larger cell. Nothing that this method gives for defects in this film has been checked against measurements. Against six measured amorphous oxides with Sn or Mg, HSE06's gaps were on average 31% too narrow, and HISS's and DD-PBE0's 12 and 15% off (root mean squares). What follows is of the same method in oxides of In, Ga and Zn alone. We found no measured thermodynamic level or formation energy of this defect in an amorphous film, so those and their trends with composition are unchecked. In crystalline ZnO, each method makes the vacancy deep, with no stable +1 charge, as is observed. Its filled level's depth there was 32% (1.0 eV) less than its absorption peak's energy in HSE06, which misses our bar of 0.8 eV, and 9 to 11% less in DD-PBE0 and HISS. With no bar set, 53 neutral vacancies' filled levels in amorphous InGaZnO₄ were compared with the mean optical depths of states in two sorts of transistor, which were put down to vacancies only by comparison with DFT. On average HSE06's were 17 and 31% too shallow, DD-PBE0's 36 and 13% too deep, and HISS's within 15%. HSE06's gap of amorphous InGaZnO₄ is 21% under measured ones, and DD-PBE0's and HISS's are 8 to 9% over."}, {"for": ["In:Nb = 5:1, in cells of 160 atoms, cooled at 30 K/ps"], "about": "Plane-wave PAW DFT, in periodic amorphous cells of 52 to 72 metal atoms that a learned potential quenched and r²SCAN relaxed. r²SCAN found the structures, and the hybrids are single points there. DD-PBE0 has 1/ε∞ of exact exchange, and HISS is a double range-separated hybrid. \"HSE06, relaxed\" is no single point, but has each structure converged again in HSE06. At each charge DFT relaxed starting structures about the site, and for a full shell that stayed there a learned potential proposed more. The lowest form at the site was taken, which needn't be the lowest in the cell. Where hops were searched, it then settled, step by step, into any lower minimum that it reaches with its electrons kept, either over less than 0.2 eV or, if that minimum is no hop away, by a way no higher than its lowest hop. Values are for the settled form unless they say otherwise. No search was made for single electrons on one or two Nb ions, which r²SCAN may not hold. A vacancy lies at that O site of the perfect film which is left over when all O are matched to those by the least movement, so it can move while trapped electrons stay on some of the same metals. An ionised one often settles at another site, and its main level then includes that move. Annealing, which wasn't done, would let an ionised one find lower sites and the glass close up further about it, and so raise its levels. Where no other start held two electrons, some moved metals or an O by 1 to 3 Å to make room for them, and how fast such a form arises is unknown. A formation energy has the Fermi level at the conduction edge, counts O from ½O₂ and H from ½H₂ at rest, and has Kumagai and Oba's correction for a charge's images. A level (q/q′) is the Fermi level at which those charges tie. Levels are counted from the same method's conduction edge in the perfect cell, with its atoms at rest, so a negative one is in the gap and a positive one in the band. A site that has no such form, as one that traps nothing, has no value. Two sites of a cell that give the same values, as where they lead to one form, count once. The methods share their sites, so they can agree on a difference that is only the sites' scatter, and the margin is only about one standard error of a difference. A random sample of defects was repeated, across some tens of amorphous oxides of In or Sn with various other cations. From each method's conduction edge, 136 levels lay on average 0.53 eV higher in r²SCAN than in the RPA with G₀W₀'s edge, and 0.38 higher in HSE06 (20 and 14% of G₀W₀'s gap). DD-PBE0's and HISS's differed from the RPA's by 2 and 4% of it (root mean squares), though their gaps are 19 and 23% wider. None of those was a one-electron level, or that of a hydroxyl's own search. Shallow forms may ionise in a larger cell. Nothing that this method gives for defects in this film has been checked against measurements. Against six measured amorphous oxides with Sn or Mg, HSE06's gaps were on average 31% too narrow, and HISS's and DD-PBE0's 12 and 15% off (root mean squares). What follows is of the same method in oxides of In, Ga and Zn alone. We found no measured thermodynamic level or formation energy of this defect in an amorphous film, so those and their trends with composition are unchecked. In crystalline ZnO, each method makes the vacancy deep, with no stable +1 charge, as is observed. Its filled level's depth there was 32% (1.0 eV) less than its absorption peak's energy in HSE06, which misses our bar of 0.8 eV, and 9 to 11% less in DD-PBE0 and HISS. With no bar set, 53 neutral vacancies' filled levels in amorphous InGaZnO₄ were compared with the mean optical depths of states in two sorts of transistor, which were put down to vacancies only by comparison with DFT. On average HSE06's were 17 and 31% too shallow, DD-PBE0's 36 and 13% too deep, and HISS's within 15%. HSE06's gap of amorphous InGaZnO₄ is 21% under measured ones, and DD-PBE0's and HISS's are 8 to 9% over."}, {"for": ["In:Ta = 5:1, in cells of 160 atoms, cooled at 30 K/ps"], "about": "Plane-wave PAW DFT, in periodic amorphous cells of 52 to 72 metal atoms that a learned potential quenched and r²SCAN relaxed. r²SCAN found the structures, and the hybrids are single points there. DD-PBE0 has 1/ε∞ of exact exchange, and HISS is a double range-separated hybrid. \"HSE06, relaxed\" is no single point, but has each structure converged again in HSE06. At each charge DFT relaxed starting structures about the site, and for a full shell that stayed there a learned potential proposed more. The lowest form at the site was taken, which needn't be the lowest in the cell. Where hops were searched, it then settled, step by step, into any lower minimum that it reaches with its electrons kept, either over less than 0.2 eV or, if that minimum is no hop away, by a way no higher than its lowest hop. Values are for the settled form unless they say otherwise. No search was made for single electrons on one or two Ta ions, which r²SCAN may not hold. A vacancy lies at that O site of the perfect film which is left over when all O are matched to those by the least movement, so it can move while trapped electrons stay on some of the same metals. An ionised one often settles at another site, and its main level then includes that move. Annealing, which wasn't done, would let an ionised one find lower sites and the glass close up further about it, and so raise its levels. Where no other start held two electrons, some moved metals or an O by 1 to 3 Å to make room for them, and how fast such a form arises is unknown. A formation energy has the Fermi level at the conduction edge, counts O from ½O₂ and H from ½H₂ at rest, and has Kumagai and Oba's correction for a charge's images. A level (q/q′) is the Fermi level at which those charges tie. Levels are counted from the same method's conduction edge in the perfect cell, with its atoms at rest, so a negative one is in the gap and a positive one in the band. A site that has no such form, as one that traps nothing, has no value. Two sites of a cell that give the same values, as where they lead to one form, count once. The methods share their sites, so they can agree on a difference that is only the sites' scatter, and the margin is only about one standard error of a difference. A random sample of defects was repeated, across some tens of amorphous oxides of In or Sn with various other cations. From each method's conduction edge, 136 levels lay on average 0.53 eV higher in r²SCAN than in the RPA with G₀W₀'s edge, and 0.38 higher in HSE06 (20 and 14% of G₀W₀'s gap). DD-PBE0's and HISS's differed from the RPA's by 2 and 4% of it (root mean squares), though their gaps are 19 and 23% wider. None of those was a one-electron level, or that of a hydroxyl's own search. Shallow forms may ionise in a larger cell. Nothing that this method gives for defects in this film has been checked against measurements. Against six measured amorphous oxides with Sn or Mg, HSE06's gaps were on average 31% too narrow, and HISS's and DD-PBE0's 12 and 15% off (root mean squares). What follows is of the same method in oxides of In, Ga and Zn alone. We found no measured thermodynamic level or formation energy of this defect in an amorphous film, so those and their trends with composition are unchecked. In crystalline ZnO, each method makes the vacancy deep, with no stable +1 charge, as is observed. Its filled level's depth there was 32% (1.0 eV) less than its absorption peak's energy in HSE06, which misses our bar of 0.8 eV, and 9 to 11% less in DD-PBE0 and HISS. With no bar set, 53 neutral vacancies' filled levels in amorphous InGaZnO₄ were compared with the mean optical depths of states in two sorts of transistor, which were put down to vacancies only by comparison with DFT. On average HSE06's were 17 and 31% too shallow, DD-PBE0's 36 and 13% too deep, and HISS's within 15%. HSE06's gap of amorphous InGaZnO₄ is 21% under measured ones, and DD-PBE0's and HISS's are 8 to 9% over."}, {"for": ["In:W = 5:1, in cells of 165 atoms, cooled at 30 K/ps"], "about": "Plane-wave PAW DFT, in periodic amorphous cells of 52 to 72 metal atoms that a learned potential quenched and r²SCAN relaxed. r²SCAN found the structures, and the hybrids are single points there. DD-PBE0 has 1/ε∞ of exact exchange, and HISS is a double range-separated hybrid. \"HSE06, relaxed\" is no single point, but has each structure converged again in HSE06. At each charge DFT relaxed starting structures about the site, and for a full shell that stayed there a learned potential proposed more. The lowest form at the site was taken, which needn't be the lowest in the cell. Where hops were searched, it then settled, step by step, into any lower minimum that it reaches with its electrons kept, either over less than 0.2 eV or, if that minimum is no hop away, by a way no higher than its lowest hop. Values are for the settled form unless they say otherwise. No search was made for single electrons on one or two W ions, which r²SCAN may not hold. A vacancy lies at that O site of the perfect film which is left over when all O are matched to those by the least movement, so it can move while trapped electrons stay on some of the same metals. An ionised one often settles at another site, and its main level then includes that move. Annealing, which wasn't done, would let an ionised one find lower sites and the glass close up further about it, and so raise its levels. Where no other start held two electrons, some moved metals or an O by 1 to 3 Å to make room for them, and how fast such a form arises is unknown. A formation energy has the Fermi level at the conduction edge, counts O from ½O₂ and H from ½H₂ at rest, and has Kumagai and Oba's correction for a charge's images. A level (q/q′) is the Fermi level at which those charges tie. Levels are counted from the same method's conduction edge in the perfect cell, with its atoms at rest, so a negative one is in the gap and a positive one in the band. A site that has no such form, as one that traps nothing, has no value. Two sites of a cell that give the same values, as where they lead to one form, count once. The methods share their sites, so they can agree on a difference that is only the sites' scatter, and the margin is only about one standard error of a difference. A random sample of defects was repeated, across some tens of amorphous oxides of In or Sn with various other cations. From each method's conduction edge, 136 levels lay on average 0.53 eV higher in r²SCAN than in the RPA with G₀W₀'s edge, and 0.38 higher in HSE06 (20 and 14% of G₀W₀'s gap). DD-PBE0's and HISS's differed from the RPA's by 2 and 4% of it (root mean squares), though their gaps are 19 and 23% wider. None of those was a one-electron level, or that of a hydroxyl's own search. Shallow forms may ionise in a larger cell. Nothing that this method gives for defects in this film has been checked against measurements. Against six measured amorphous oxides with Sn or Mg, HSE06's gaps were on average 31% too narrow, and HISS's and DD-PBE0's 12 and 15% off (root mean squares). What follows is of the same method in oxides of In, Ga and Zn alone. We found no measured thermodynamic level or formation energy of this defect in an amorphous film, so those and their trends with composition are unchecked. In crystalline ZnO, each method makes the vacancy deep, with no stable +1 charge, as is observed. Its filled level's depth there was 32% (1.0 eV) less than its absorption peak's energy in HSE06, which misses our bar of 0.8 eV, and 9 to 11% less in DD-PBE0 and HISS. With no bar set, 53 neutral vacancies' filled levels in amorphous InGaZnO₄ were compared with the mean optical depths of states in two sorts of transistor, which were put down to vacancies only by comparison with DFT. On average HSE06's were 17 and 31% too shallow, DD-PBE0's 36 and 13% too deep, and HISS's within 15%. HSE06's gap of amorphous InGaZnO₄ is 21% under measured ones, and DD-PBE0's and HISS's are 8 to 9% over."}], "members": [{"member": "In₂O₃, in cells of 150 atoms, cooled at 30 K/ps", "note": "Over 15 of 24 sites, with a standard error of about 0.08. It leaves out the 8 at which r²SCAN traps nothing, and so is probably too deep for the film as a whole. At 11 of those 15 sites it rests on a form that is shallow in r²SCAN, with a filled level over the conduction edge or within 0.3 eV of it, and half or more of such forms ionised in a larger cell of an In–Ga–Zn oxide.", "r²SCAN": 1.08, "HSE06": 0.94, "DD-PBE0": 0.69, "HISS": 0.64, "HSE06, relaxed": 0.91}, {"member": "In:Mg = 5:1, in cells of 145 atoms, cooled at 30 K/ps", "note": "Over 18 of 24 sites, with a standard error of about 0.09. It leaves out the 4 at which r²SCAN traps nothing, and so is probably too deep for the film as a whole. At 10 of those 18 sites it rests on a form that is shallow in r²SCAN, with a filled level over the conduction edge or within 0.3 eV of it, and half or more of such forms ionised in a larger cell of an In–Ga–Zn oxide.", "r²SCAN": 0.69, "DD-PBE0": 0.27, "HISS": 0.32, "HSE06, relaxed": 0.53}, {"member": "In:Zn = 5:1, in cells of 174 atoms, cooled at 30 K/ps", "note": "Over 19 of 28 sites, with a standard error of about 0.11. It leaves out the 7 at which r²SCAN traps nothing, which probably lowers it. At 1 of the film's sites the form at charge 0 lies over 1 eV above another trap that its search found, and such sites raise the mean. At 11 of those 19 sites it rests on a form that is shallow in r²SCAN, with a filled level over the conduction edge or within 0.3 eV of it, and half or more of such forms ionised in a larger cell.", "r²SCAN": 0.76, "HSE06": 0.66, "DD-PBE0": 0.38, "HISS": 0.41, "HSE06, relaxed": 0.62}, {"member": "In:Sc = 5:1, in cells of 150 atoms, cooled at 30 K/ps", "note": "Over 9 of 12 sites, with a standard error of about 0.17. It leaves out the 2 at which r²SCAN traps nothing, which probably lowers it. At 1 of the film's sites the form at charge 0 lies over 1 eV above another trap that its search found, and such sites raise the mean.", "r²SCAN": 0.54, "HSE06": 0.42, "DD-PBE0": 0.12, "HISS": 0.18, "HSE06, relaxed": 0.38}, {"member": "In:Y = 5:1, in cells of 150 atoms, cooled at 30 K/ps", "note": "Over 11 of 12 sites, with a standard error of about 0.13. It leaves out the 1 at which r²SCAN traps nothing, which probably lowers it. At 1 of the film's sites the form at charge 0 lies over 1 eV above another trap that its search found, and such sites raise the mean. At 1 of those 11 sites it rests on a form that is shallow in r²SCAN, with a filled level over the conduction edge or within 0.3 eV of it, and half or more of such forms ionised in a larger cell of an In–Ga–Zn oxide.", "r²SCAN": 0.54, "HSE06": 0.39, "DD-PBE0": 0.09, "HISS": 0.14}, {"member": "In:La = 5:1, in cells of 150 atoms, cooled at 30 K/ps", "note": "Over 12 of 12 sites, with a standard error of about 0.13. At 2 of the film's sites the form at charge 0 lies over 1 eV above another trap that its search found, and such sites raise the mean. At 2 of those 12 sites it rests on a form that is shallow in r²SCAN, with a filled level over the conduction edge or within 0.3 eV of it, and half or more of such forms ionised in a larger cell of an In–Ga–Zn oxide.", "HSE06": 0.4, "DD-PBE0": 0.11, "HISS": 0.14}, {"member": "In:Si = 5:1, in cells of 155 atoms, cooled at 30 K/ps", "note": "Over 19 of 24 sites, with a standard error of about 0.12. It leaves out the 1 at which r²SCAN traps nothing, and so is probably too deep for the film as a whole. At 3 of those 19 sites it rests on a form that is shallow in r²SCAN, with a filled level over the conduction edge or within 0.3 eV of it, and half or more of such forms ionised in a larger cell of an In–Ga–Zn oxide.", "r²SCAN": 0.71, "DD-PBE0": 0.18, "HISS": 0.28, "HSE06, relaxed": 0.51}, {"member": "In:Ge = 5:1, in cells of 155 atoms, cooled at 30 K/ps", "note": "Over 21 of 24 sites, with a standard error of about 0.07. It leaves out the 1 at which r²SCAN traps nothing, which probably lowers it. At 1 of the film's sites the form at charge 0 lies over 1 eV above another trap that its search found, and such sites raise the mean. At 6 of those 21 sites it rests on a form that is shallow in r²SCAN, with a filled level over the conduction edge or within 0.3 eV of it, and half or more of such forms ionised in a larger cell of an In–Ga–Zn oxide.", "HSE06": 0.41, "DD-PBE0": 0.08, "HISS": 0.11, "HSE06, relaxed": 0.37}, {"member": "In:Sn = 5:1, in cells of 155 atoms, cooled at 30 K/ps", "note": "Over 15 of 24 sites, with a standard error of about 0.12. It leaves out the 6 at which r²SCAN traps nothing, which probably lowers it. At 4 of the film's sites the form at charge 0 lies over 1 eV above another trap that its search found, and such sites raise the mean. At 9 of those 15 sites it rests on a form that is shallow in r²SCAN, with a filled level over the conduction edge or within 0.3 eV of it, and half or more of such forms ionised in a larger cell of an In–Ga–Zn oxide.", "r²SCAN": 0.87, "HSE06": 0.77, "DD-PBE0": 0.5, "HISS": 0.49, "HSE06, relaxed": 0.73}, {"member": "In:Ti = 5:1, in cells of 155 atoms, cooled at 30 K/ps", "note": "Over 19 of 24 sites, with a standard error of about 0.08. It leaves out the 5 at which r²SCAN traps nothing, and so is probably too deep for the film as a whole. At 2 of those 19 sites it rests on a form that is shallow in r²SCAN, with a filled level over the conduction edge or within 0.3 eV of it, and half or more of such forms ionised in a larger cell of an In–Ga–Zn oxide.", "HSE06": 0.41, "DD-PBE0": 0.12, "HISS": 0.15}, {"member": "In:Hf = 5:1, in cells of 155 atoms, cooled at 30 K/ps", "note": "Over 19 of 24 sites, with a standard error of about 0.08. It leaves out the 3 at which r²SCAN traps nothing, and so is probably too deep for the film as a whole. At 4 of those 19 sites it rests on a form that is shallow in r²SCAN, with a filled level over the conduction edge or within 0.3 eV of it, and half or more of such forms ionised in a larger cell of an In–Ga–Zn oxide.", "r²SCAN": 0.59, "HSE06": 0.43, "DD-PBE0": 0.14, "HISS": 0.16, "HSE06, relaxed": 0.4}, {"member": "In:Sb = 5:1, in cells of 160 atoms, cooled at 30 K/ps", "note": "Over 11 of 12 sites, with a standard error of about 0.12. It leaves out the 1 at which r²SCAN traps nothing, which probably lowers it. At 2 of the film's sites the form at charge 0 lies over 1 eV above another trap that its search found, and such sites raise the mean. At 3 of those 11 sites it rests on a form that is shallow in r²SCAN, with a filled level over the conduction edge or within 0.3 eV of it, and half or more of such forms ionised in a larger cell of an In–Ga–Zn oxide.", "HSE06": 0.48, "DD-PBE0": 0.18, "HISS": 0.13, "HSE06, relaxed": 0.41}, {"member": "In:Nb = 5:1, in cells of 160 atoms, cooled at 30 K/ps", "note": "Over 12 of 12 sites, with a standard error of about 0.13. At 2 of the film's sites the form at charge 0 lies over 1 eV above another trap that its search found, and such sites raise the mean. At 1 of those 12 sites it rests on a form that is shallow in r²SCAN, with a filled level over the conduction edge or within 0.3 eV of it, and half or more of such forms ionised in a larger cell of an In–Ga–Zn oxide.", "r²SCAN": 0.44, "HSE06": 0.28, "DD-PBE0": -0.02, "HISS": 0.01}, {"member": "In:Ta = 5:1, in cells of 160 atoms, cooled at 30 K/ps", "note": "Over 11 of 12 sites, with a standard error of about 0.16. At 1 of the film's sites the form at charge 0 lies over 1 eV above another trap that its search found, and such sites raise the mean. At 1 of those 11 sites it rests on a form that is shallow in r²SCAN, with a filled level over the conduction edge or within 0.3 eV of it, and half or more of such forms ionised in a larger cell of an In–Ga–Zn oxide.", "r²SCAN": 0.48, "HSE06": 0.32, "DD-PBE0": 0.03, "HISS": 0.06, "HSE06, relaxed": 0.29}, {"member": "In:W = 5:1, in cells of 165 atoms, cooled at 30 K/ps", "note": "Over 20 of 24 sites, with a standard error of about 0.11. It leaves out the 1 at which r²SCAN traps nothing, which probably lowers it. At 2 of the film's sites the form at charge 0 lies over 1 eV above another trap that its search found, and such sites raise the mean.", "r²SCAN": 0.22, "HSE06": 0.04, "DD-PBE0": -0.31, "HISS": -0.23, "HSE06, relaxed": 0.0}]}, {"quantity": "the mean over sites of the level (+2/0) from the conduction edge once each charge has made the most downhill of its lowest few hops, if any, in eV", "methods_and_checks": [{"for": ["In₂O₃, in cells of 150 atoms, cooled at 30 K/ps", "In:Mg = 5:1, in cells of 145 atoms, cooled at 30 K/ps", "In:Sc = 5:1, in cells of 150 atoms, cooled at 30 K/ps", "In:Y = 5:1, in cells of 150 atoms, cooled at 30 K/ps", "In:La = 5:1, in cells of 150 atoms, cooled at 30 K/ps", "In:Si = 5:1, in cells of 155 atoms, cooled at 30 K/ps", "In:Ge = 5:1, in cells of 155 atoms, cooled at 30 K/ps", "In:Sn = 5:1, in cells of 155 atoms, cooled at 30 K/ps", "In:Hf = 5:1, in cells of 155 atoms, cooled at 30 K/ps", "In:Sb = 5:1, in cells of 160 atoms, cooled at 30 K/ps"], "about": "Plane-wave PAW DFT, in periodic amorphous cells of 52 to 72 metal atoms that a learned potential quenched and r²SCAN relaxed. r²SCAN found the structures, and the hybrids are single points there. DD-PBE0 has 1/ε∞ of exact exchange, and HISS is a double range-separated hybrid. \"HSE06, relaxed\" is no single point, but has each structure converged again in HSE06. At each charge DFT relaxed starting structures about the site, and for a full shell that stayed there a learned potential proposed more. The lowest form at the site was taken, which needn't be the lowest in the cell. Where hops were searched, it then settled, step by step, into any lower minimum that it reaches with its electrons kept, either over less than 0.2 eV or, if that minimum is no hop away, by a way no higher than its lowest hop. Values are for the settled form unless they say otherwise. A vacancy lies at that O site of the perfect film which is left over when all O are matched to those by the least movement, so it can move while trapped electrons stay on some of the same metals. An ionised one often settles at another site, and its main level then includes that move. Annealing, which wasn't done, would let an ionised one find lower sites and the glass close up further about it, and so raise its levels. Where no other start held two electrons, some moved metals or an O by 1 to 3 Å to make room for them, and how fast such a form arises is unknown. A formation energy has the Fermi level at the conduction edge, counts O from ½O₂ and H from ½H₂ at rest, and has Kumagai and Oba's correction for a charge's images. A level (q/q′) is the Fermi level at which those charges tie. Levels are counted from the same method's conduction edge in the perfect cell, with its atoms at rest, so a negative one is in the gap and a positive one in the band. A site that has no such form, as one that traps nothing, has no value. Two sites of a cell that give the same values, as where they lead to one form, count once. The methods share their sites, so they can agree on a difference that is only the sites' scatter, and the margin is only about one standard error of a difference. A random sample of defects was repeated, across some tens of amorphous oxides of In or Sn with various other cations. From each method's conduction edge, 136 levels lay on average 0.53 eV higher in r²SCAN than in the RPA with G₀W₀'s edge, and 0.38 higher in HSE06 (20 and 14% of G₀W₀'s gap). DD-PBE0's and HISS's differed from the RPA's by 2 and 4% of it (root mean squares), though their gaps are 19 and 23% wider. None of those was a one-electron level, or that of a hydroxyl's own search. Shallow forms may ionise in a larger cell. Nothing that this method gives for defects in this film has been checked against measurements. Against six measured amorphous oxides with Sn or Mg, HSE06's gaps were on average 31% too narrow, and HISS's and DD-PBE0's 12 and 15% off (root mean squares). What follows is of the same method in oxides of In, Ga and Zn alone. We found no measured thermodynamic level or formation energy of this defect in an amorphous film, so those and their trends with composition are unchecked. In crystalline ZnO, each method makes the vacancy deep, with no stable +1 charge, as is observed. Its filled level's depth there was 32% (1.0 eV) less than its absorption peak's energy in HSE06, which misses our bar of 0.8 eV, and 9 to 11% less in DD-PBE0 and HISS. With no bar set, 53 neutral vacancies' filled levels in amorphous InGaZnO₄ were compared with the mean optical depths of states in two sorts of transistor, which were put down to vacancies only by comparison with DFT. On average HSE06's were 17 and 31% too shallow, DD-PBE0's 36 and 13% too deep, and HISS's within 15%. HSE06's gap of amorphous InGaZnO₄ is 21% under measured ones, and DD-PBE0's and HISS's are 8 to 9% over."}, {"for": ["In:Zn = 5:1, in cells of 174 atoms, cooled at 30 K/ps"], "about": "Plane-wave PAW DFT, in periodic amorphous cells of about 72 metal atoms that a learned potential quenched and r²SCAN relaxed. r²SCAN found the structures, and the hybrids are single points there. DD-PBE0 has 1/ε∞ of exact exchange, and HISS is a double range-separated hybrid. \"HSE06, relaxed\" is no single point, but has each structure converged again in HSE06. At each charge DFT relaxed starting structures about the site, and for a full shell that stayed there a learned potential proposed more. The lowest form at the site was taken, which needn't be the lowest in the cell. Where hops were searched, it then settled, step by step, into any lower minimum that it reaches with its electrons kept, either over less than 0.2 eV or, if that minimum is no hop away, by a way no higher than its lowest hop. Values are for the settled form unless they say otherwise. A vacancy lies at that O site of the perfect film which is left over when all O are matched to those by the least movement, so it can move while trapped electrons stay on some of the same metals. An ionised one often settles at another site, and its main level then includes that move. Annealing, which wasn't done, would let an ionised one find lower sites and the glass close up further about it, and so raise its levels. A formation energy has the Fermi level at the conduction edge, counts O from ½O₂ and H from ½H₂ at rest, and has Kumagai and Oba's correction for a charge's images. A level (q/q′) is the Fermi level at which those charges tie. Levels are counted from the same method's conduction edge in the perfect cell, with its atoms at rest, so a negative one is in the gap and a positive one in the band. A site that has no such form, as one that traps nothing, has no value. Two sites of a cell that give the same values, as where they lead to one form, count once. The methods share their sites, so they can agree on a difference that is only the sites' scatter, and the margin is only about one standard error of a difference. From each method's conduction edge, 29 levels lay on average 0.57 eV higher in r²SCAN than in the RPA with G₀W₀'s edge, and 0.40 higher in HSE06 (19 and 14% of G₀W₀'s gap). DD-PBE0's and HISS's differed from the RPA's by 2 and 5% of it (root mean squares), though their gaps are 17% wider. In a larger sample r²SCAN's offset from the RPA was about 60% greater in Ga₂O₃ than in In-rich films, and HSE06's 35% (from seven and eight levels), so both probably understate a fall in levels with Ga. Shallow forms may ionise in a larger cell, and are commonest in films with little Ga. We found no measured thermodynamic level or formation energy of this defect in an amorphous film, so those and their trends with composition are unchecked. In crystalline ZnO, each method makes the vacancy deep, with no stable +1 charge, as is observed. Its filled level's depth there was 32% (1.0 eV) less than its absorption peak's energy in HSE06, which misses our bar of 0.8 eV, and 9 to 11% less in DD-PBE0 and HISS. With no bar set, 53 neutral vacancies' filled levels in amorphous InGaZnO₄ were compared with the mean optical depths of states in two sorts of transistor, which were put down to vacancies only by comparison with DFT. On average HSE06's were 17 and 31% too shallow, DD-PBE0's 36 and 13% too deep, and HISS's within 15%. HSE06's gap of amorphous InGaZnO₄ is 21% under measured ones, and DD-PBE0's and HISS's are 8 to 9% over."}, {"for": ["In:Ti = 5:1, in cells of 155 atoms, cooled at 30 K/ps"], "about": "Plane-wave PAW DFT, in periodic amorphous cells of 52 to 72 metal atoms that a learned potential quenched and r²SCAN relaxed. r²SCAN found the structures, and the hybrids are single points there. DD-PBE0 has 1/ε∞ of exact exchange, and HISS is a double range-separated hybrid. \"HSE06, relaxed\" is no single point, but has each structure converged again in HSE06. At each charge DFT relaxed starting structures about the site, and for a full shell that stayed there a learned potential proposed more. The lowest form at the site was taken, which needn't be the lowest in the cell. Where hops were searched, it then settled, step by step, into any lower minimum that it reaches with its electrons kept, either over less than 0.2 eV or, if that minimum is no hop away, by a way no higher than its lowest hop. Values are for the settled form unless they say otherwise. No search was made for single electrons on one or two Ti ions, which r²SCAN may not hold. A vacancy lies at that O site of the perfect film which is left over when all O are matched to those by the least movement, so it can move while trapped electrons stay on some of the same metals. An ionised one often settles at another site, and its main level then includes that move. Annealing, which wasn't done, would let an ionised one find lower sites and the glass close up further about it, and so raise its levels. Where no other start held two electrons, some moved metals or an O by 1 to 3 Å to make room for them, and how fast such a form arises is unknown. A formation energy has the Fermi level at the conduction edge, counts O from ½O₂ and H from ½H₂ at rest, and has Kumagai and Oba's correction for a charge's images. A level (q/q′) is the Fermi level at which those charges tie. Levels are counted from the same method's conduction edge in the perfect cell, with its atoms at rest, so a negative one is in the gap and a positive one in the band. A site that has no such form, as one that traps nothing, has no value. Two sites of a cell that give the same values, as where they lead to one form, count once. The methods share their sites, so they can agree on a difference that is only the sites' scatter, and the margin is only about one standard error of a difference. A random sample of defects was repeated, across some tens of amorphous oxides of In or Sn with various other cations. From each method's conduction edge, 136 levels lay on average 0.53 eV higher in r²SCAN than in the RPA with G₀W₀'s edge, and 0.38 higher in HSE06 (20 and 14% of G₀W₀'s gap). DD-PBE0's and HISS's differed from the RPA's by 2 and 4% of it (root mean squares), though their gaps are 19 and 23% wider. None of those was a one-electron level, or that of a hydroxyl's own search. Shallow forms may ionise in a larger cell. Nothing that this method gives for defects in this film has been checked against measurements. Against six measured amorphous oxides with Sn or Mg, HSE06's gaps were on average 31% too narrow, and HISS's and DD-PBE0's 12 and 15% off (root mean squares). What follows is of the same method in oxides of In, Ga and Zn alone. We found no measured thermodynamic level or formation energy of this defect in an amorphous film, so those and their trends with composition are unchecked. In crystalline ZnO, each method makes the vacancy deep, with no stable +1 charge, as is observed. Its filled level's depth there was 32% (1.0 eV) less than its absorption peak's energy in HSE06, which misses our bar of 0.8 eV, and 9 to 11% less in DD-PBE0 and HISS. With no bar set, 53 neutral vacancies' filled levels in amorphous InGaZnO₄ were compared with the mean optical depths of states in two sorts of transistor, which were put down to vacancies only by comparison with DFT. On average HSE06's were 17 and 31% too shallow, DD-PBE0's 36 and 13% too deep, and HISS's within 15%. HSE06's gap of amorphous InGaZnO₄ is 21% under measured ones, and DD-PBE0's and HISS's are 8 to 9% over."}, {"for": ["In:Nb = 5:1, in cells of 160 atoms, cooled at 30 K/ps"], "about": "Plane-wave PAW DFT, in periodic amorphous cells of 52 to 72 metal atoms that a learned potential quenched and r²SCAN relaxed. r²SCAN found the structures, and the hybrids are single points there. DD-PBE0 has 1/ε∞ of exact exchange, and HISS is a double range-separated hybrid. \"HSE06, relaxed\" is no single point, but has each structure converged again in HSE06. At each charge DFT relaxed starting structures about the site, and for a full shell that stayed there a learned potential proposed more. The lowest form at the site was taken, which needn't be the lowest in the cell. Where hops were searched, it then settled, step by step, into any lower minimum that it reaches with its electrons kept, either over less than 0.2 eV or, if that minimum is no hop away, by a way no higher than its lowest hop. Values are for the settled form unless they say otherwise. No search was made for single electrons on one or two Nb ions, which r²SCAN may not hold. A vacancy lies at that O site of the perfect film which is left over when all O are matched to those by the least movement, so it can move while trapped electrons stay on some of the same metals. An ionised one often settles at another site, and its main level then includes that move. Annealing, which wasn't done, would let an ionised one find lower sites and the glass close up further about it, and so raise its levels. Where no other start held two electrons, some moved metals or an O by 1 to 3 Å to make room for them, and how fast such a form arises is unknown. A formation energy has the Fermi level at the conduction edge, counts O from ½O₂ and H from ½H₂ at rest, and has Kumagai and Oba's correction for a charge's images. A level (q/q′) is the Fermi level at which those charges tie. Levels are counted from the same method's conduction edge in the perfect cell, with its atoms at rest, so a negative one is in the gap and a positive one in the band. A site that has no such form, as one that traps nothing, has no value. Two sites of a cell that give the same values, as where they lead to one form, count once. The methods share their sites, so they can agree on a difference that is only the sites' scatter, and the margin is only about one standard error of a difference. A random sample of defects was repeated, across some tens of amorphous oxides of In or Sn with various other cations. From each method's conduction edge, 136 levels lay on average 0.53 eV higher in r²SCAN than in the RPA with G₀W₀'s edge, and 0.38 higher in HSE06 (20 and 14% of G₀W₀'s gap). DD-PBE0's and HISS's differed from the RPA's by 2 and 4% of it (root mean squares), though their gaps are 19 and 23% wider. None of those was a one-electron level, or that of a hydroxyl's own search. Shallow forms may ionise in a larger cell. Nothing that this method gives for defects in this film has been checked against measurements. Against six measured amorphous oxides with Sn or Mg, HSE06's gaps were on average 31% too narrow, and HISS's and DD-PBE0's 12 and 15% off (root mean squares). What follows is of the same method in oxides of In, Ga and Zn alone. We found no measured thermodynamic level or formation energy of this defect in an amorphous film, so those and their trends with composition are unchecked. In crystalline ZnO, each method makes the vacancy deep, with no stable +1 charge, as is observed. Its filled level's depth there was 32% (1.0 eV) less than its absorption peak's energy in HSE06, which misses our bar of 0.8 eV, and 9 to 11% less in DD-PBE0 and HISS. With no bar set, 53 neutral vacancies' filled levels in amorphous InGaZnO₄ were compared with the mean optical depths of states in two sorts of transistor, which were put down to vacancies only by comparison with DFT. On average HSE06's were 17 and 31% too shallow, DD-PBE0's 36 and 13% too deep, and HISS's within 15%. HSE06's gap of amorphous InGaZnO₄ is 21% under measured ones, and DD-PBE0's and HISS's are 8 to 9% over."}, {"for": ["In:Ta = 5:1, in cells of 160 atoms, cooled at 30 K/ps"], "about": "Plane-wave PAW DFT, in periodic amorphous cells of 52 to 72 metal atoms that a learned potential quenched and r²SCAN relaxed. r²SCAN found the structures, and the hybrids are single points there. DD-PBE0 has 1/ε∞ of exact exchange, and HISS is a double range-separated hybrid. \"HSE06, relaxed\" is no single point, but has each structure converged again in HSE06. At each charge DFT relaxed starting structures about the site, and for a full shell that stayed there a learned potential proposed more. The lowest form at the site was taken, which needn't be the lowest in the cell. Where hops were searched, it then settled, step by step, into any lower minimum that it reaches with its electrons kept, either over less than 0.2 eV or, if that minimum is no hop away, by a way no higher than its lowest hop. Values are for the settled form unless they say otherwise. No search was made for single electrons on one or two Ta ions, which r²SCAN may not hold. A vacancy lies at that O site of the perfect film which is left over when all O are matched to those by the least movement, so it can move while trapped electrons stay on some of the same metals. An ionised one often settles at another site, and its main level then includes that move. Annealing, which wasn't done, would let an ionised one find lower sites and the glass close up further about it, and so raise its levels. Where no other start held two electrons, some moved metals or an O by 1 to 3 Å to make room for them, and how fast such a form arises is unknown. A formation energy has the Fermi level at the conduction edge, counts O from ½O₂ and H from ½H₂ at rest, and has Kumagai and Oba's correction for a charge's images. A level (q/q′) is the Fermi level at which those charges tie. Levels are counted from the same method's conduction edge in the perfect cell, with its atoms at rest, so a negative one is in the gap and a positive one in the band. A site that has no such form, as one that traps nothing, has no value. Two sites of a cell that give the same values, as where they lead to one form, count once. The methods share their sites, so they can agree on a difference that is only the sites' scatter, and the margin is only about one standard error of a difference. A random sample of defects was repeated, across some tens of amorphous oxides of In or Sn with various other cations. From each method's conduction edge, 136 levels lay on average 0.53 eV higher in r²SCAN than in the RPA with G₀W₀'s edge, and 0.38 higher in HSE06 (20 and 14% of G₀W₀'s gap). DD-PBE0's and HISS's differed from the RPA's by 2 and 4% of it (root mean squares), though their gaps are 19 and 23% wider. None of those was a one-electron level, or that of a hydroxyl's own search. Shallow forms may ionise in a larger cell. Nothing that this method gives for defects in this film has been checked against measurements. Against six measured amorphous oxides with Sn or Mg, HSE06's gaps were on average 31% too narrow, and HISS's and DD-PBE0's 12 and 15% off (root mean squares). What follows is of the same method in oxides of In, Ga and Zn alone. We found no measured thermodynamic level or formation energy of this defect in an amorphous film, so those and their trends with composition are unchecked. In crystalline ZnO, each method makes the vacancy deep, with no stable +1 charge, as is observed. Its filled level's depth there was 32% (1.0 eV) less than its absorption peak's energy in HSE06, which misses our bar of 0.8 eV, and 9 to 11% less in DD-PBE0 and HISS. With no bar set, 53 neutral vacancies' filled levels in amorphous InGaZnO₄ were compared with the mean optical depths of states in two sorts of transistor, which were put down to vacancies only by comparison with DFT. On average HSE06's were 17 and 31% too shallow, DD-PBE0's 36 and 13% too deep, and HISS's within 15%. HSE06's gap of amorphous InGaZnO₄ is 21% under measured ones, and DD-PBE0's and HISS's are 8 to 9% over."}, {"for": ["In:W = 5:1, in cells of 165 atoms, cooled at 30 K/ps"], "about": "Plane-wave PAW DFT, in periodic amorphous cells of 52 to 72 metal atoms that a learned potential quenched and r²SCAN relaxed. r²SCAN found the structures, and the hybrids are single points there. DD-PBE0 has 1/ε∞ of exact exchange, and HISS is a double range-separated hybrid. \"HSE06, relaxed\" is no single point, but has each structure converged again in HSE06. At each charge DFT relaxed starting structures about the site, and for a full shell that stayed there a learned potential proposed more. The lowest form at the site was taken, which needn't be the lowest in the cell. Where hops were searched, it then settled, step by step, into any lower minimum that it reaches with its electrons kept, either over less than 0.2 eV or, if that minimum is no hop away, by a way no higher than its lowest hop. Values are for the settled form unless they say otherwise. No search was made for single electrons on one or two W ions, which r²SCAN may not hold. A vacancy lies at that O site of the perfect film which is left over when all O are matched to those by the least movement, so it can move while trapped electrons stay on some of the same metals. An ionised one often settles at another site, and its main level then includes that move. Annealing, which wasn't done, would let an ionised one find lower sites and the glass close up further about it, and so raise its levels. Where no other start held two electrons, some moved metals or an O by 1 to 3 Å to make room for them, and how fast such a form arises is unknown. A formation energy has the Fermi level at the conduction edge, counts O from ½O₂ and H from ½H₂ at rest, and has Kumagai and Oba's correction for a charge's images. A level (q/q′) is the Fermi level at which those charges tie. Levels are counted from the same method's conduction edge in the perfect cell, with its atoms at rest, so a negative one is in the gap and a positive one in the band. A site that has no such form, as one that traps nothing, has no value. Two sites of a cell that give the same values, as where they lead to one form, count once. The methods share their sites, so they can agree on a difference that is only the sites' scatter, and the margin is only about one standard error of a difference. A random sample of defects was repeated, across some tens of amorphous oxides of In or Sn with various other cations. From each method's conduction edge, 136 levels lay on average 0.53 eV higher in r²SCAN than in the RPA with G₀W₀'s edge, and 0.38 higher in HSE06 (20 and 14% of G₀W₀'s gap). DD-PBE0's and HISS's differed from the RPA's by 2 and 4% of it (root mean squares), though their gaps are 19 and 23% wider. None of those was a one-electron level, or that of a hydroxyl's own search. Shallow forms may ionise in a larger cell. Nothing that this method gives for defects in this film has been checked against measurements. Against six measured amorphous oxides with Sn or Mg, HSE06's gaps were on average 31% too narrow, and HISS's and DD-PBE0's 12 and 15% off (root mean squares). What follows is of the same method in oxides of In, Ga and Zn alone. We found no measured thermodynamic level or formation energy of this defect in an amorphous film, so those and their trends with composition are unchecked. In crystalline ZnO, each method makes the vacancy deep, with no stable +1 charge, as is observed. Its filled level's depth there was 32% (1.0 eV) less than its absorption peak's energy in HSE06, which misses our bar of 0.8 eV, and 9 to 11% less in DD-PBE0 and HISS. With no bar set, 53 neutral vacancies' filled levels in amorphous InGaZnO₄ were compared with the mean optical depths of states in two sorts of transistor, which were put down to vacancies only by comparison with DFT. On average HSE06's were 17 and 31% too shallow, DD-PBE0's 36 and 13% too deep, and HISS's within 15%. HSE06's gap of amorphous InGaZnO₄ is 21% under measured ones, and DD-PBE0's and HISS's are 8 to 9% over."}], "members": [{"member": "In₂O₃, in cells of 150 atoms, cooled at 30 K/ps", "note": "Over 15 of 24 sites, with a standard error of about 0.05. It leaves out the 8 at which r²SCAN traps nothing, and so is probably too deep for the film as a whole. At 11 of those 15 sites it rests on a form that is shallow in r²SCAN, with a filled level over the conduction edge or within 0.3 eV of it, and half or more of such forms ionised in a larger cell of an In–Ga–Zn oxide.", "r²SCAN": 1.19, "HSE06": 1.07, "DD-PBE0": 0.81, "HISS": 0.79, "HSE06, relaxed": 1.03}, {"member": "In:Mg = 5:1, in cells of 145 atoms, cooled at 30 K/ps", "note": "Over 19 of 24 sites, with a standard error of about 0.07. It leaves out the 4 at which r²SCAN traps nothing, and so is probably too deep for the film as a whole. At 10 of those 19 sites it rests on a form that is shallow in r²SCAN, with a filled level over the conduction edge or within 0.3 eV of it, and half or more of such forms ionised in a larger cell of an In–Ga–Zn oxide.", "r²SCAN": 0.88, "HSE06": 0.75, "DD-PBE0": 0.44, "HISS": 0.49, "HSE06, relaxed": 0.71}, {"member": "In:Zn = 5:1, in cells of 174 atoms, cooled at 30 K/ps", "note": "Over 19 of 28 sites, with a standard error of about 0.09. It leaves out the 7 at which r²SCAN traps nothing, which probably lowers it. At 1 of the film's sites the form at charge 0 lies over 1 eV above another trap that its search found, and such sites raise the mean. At 12 of those 19 sites it rests on a form that is shallow in r²SCAN, with a filled level over the conduction edge or within 0.3 eV of it, and half or more of such forms ionised in a larger cell.", "r²SCAN": 0.92, "HSE06": 0.83, "HISS": 0.6, "HSE06, relaxed": 0.79}, {"member": "In:Sc = 5:1, in cells of 150 atoms, cooled at 30 K/ps", "note": "Over 10 of 12 sites, with a standard error of about 0.11. It leaves out the 2 at which r²SCAN traps nothing, which probably lowers it. At 1 of the film's sites the form at charge 0 lies over 1 eV above another trap that its search found, and such sites raise the mean.", "r²SCAN": 0.7, "DD-PBE0": 0.27, "HISS": 0.33, "HSE06, relaxed": 0.54}, {"member": "In:Y = 5:1, in cells of 150 atoms, cooled at 30 K/ps", "note": "Over 11 of 12 sites, with a standard error of about 0.18. It leaves out the 1 at which r²SCAN traps nothing, which probably lowers it. At 1 of the film's sites the form at charge 0 lies over 1 eV above another trap that its search found, and such sites raise the mean. At 1 of those 11 sites it rests on a form that is shallow in r²SCAN, with a filled level over the conduction edge or within 0.3 eV of it, and half or more of such forms ionised in a larger cell of an In–Ga–Zn oxide.", "r²SCAN": 0.65, "HSE06": 0.5, "DD-PBE0": 0.2, "HISS": 0.24}, {"member": "In:La = 5:1, in cells of 150 atoms, cooled at 30 K/ps", "note": "Over 11 of 12 sites, with a standard error of about 0.14. At 2 of the film's sites the form at charge 0 lies over 1 eV above another trap that its search found, and such sites raise the mean. At 2 of those 11 sites it rests on a form that is shallow in r²SCAN, with a filled level over the conduction edge or within 0.3 eV of it, and half or more of such forms ionised in a larger cell of an In–Ga–Zn oxide.", "r²SCAN": 0.65, "HSE06": 0.5, "DD-PBE0": 0.2, "HISS": 0.26, "HSE06, relaxed": 0.46}, {"member": "In:Si = 5:1, in cells of 155 atoms, cooled at 30 K/ps", "note": "Over 19 of 24 sites, with a standard error of about 0.11. It leaves out the 1 at which r²SCAN traps nothing, and so is probably too deep for the film as a whole. At 3 of those 19 sites it rests on a form that is shallow in r²SCAN, with a filled level over the conduction edge or within 0.3 eV of it, and half or more of such forms ionised in a larger cell of an In–Ga–Zn oxide.", "r²SCAN": 0.84, "HSE06": 0.69, "DD-PBE0": 0.31, "HISS": 0.42, "HSE06, relaxed": 0.65}, {"member": "In:Ge = 5:1, in cells of 155 atoms, cooled at 30 K/ps", "note": "Over 20 of 24 sites, with a standard error of about 0.08. It leaves out the 1 at which r²SCAN traps nothing, which probably lowers it. At 1 of the film's sites the form at charge 0 lies over 1 eV above another trap that its search found, and such sites raise the mean. At 6 of those 20 sites it rests on a form that is shallow in r²SCAN, with a filled level over the conduction edge or within 0.3 eV of it, and half or more of such forms ionised in a larger cell of an In–Ga–Zn oxide.", "r²SCAN": 0.75, "HSE06": 0.59, "DD-PBE0": 0.26, "HISS": 0.29}, {"member": "In:Sn = 5:1, in cells of 155 atoms, cooled at 30 K/ps", "note": "Over 17 of 24 sites, with a standard error of about 0.10. It leaves out the 6 at which r²SCAN traps nothing, which probably lowers it. At 4 of the film's sites the form at charge 0 lies over 1 eV above another trap that its search found, and such sites raise the mean. At 11 of those 17 sites it rests on a form that is shallow in r²SCAN, with a filled level over the conduction edge or within 0.3 eV of it, and half or more of such forms ionised in a larger cell of an In–Ga–Zn oxide.", "r²SCAN": 1.12, "HSE06": 1.01, "DD-PBE0": 0.74, "HISS": 0.72, "HSE06, relaxed": 0.97}, {"member": "In:Ti = 5:1, in cells of 155 atoms, cooled at 30 K/ps", "note": "Over 19 of 24 sites, with a standard error of about 0.07. It leaves out the 5 at which r²SCAN traps nothing, and so is probably too deep for the film as a whole. At 2 of those 19 sites it rests on a form that is shallow in r²SCAN, with a filled level over the conduction edge or within 0.3 eV of it, and half or more of such forms ionised in a larger cell of an In–Ga–Zn oxide.", "r²SCAN": 0.67, "HSE06": 0.51, "DD-PBE0": 0.22, "HISS": 0.24}, {"member": "In:Hf = 5:1, in cells of 155 atoms, cooled at 30 K/ps", "note": "Over 19 of 24 sites, with a standard error of about 0.08. It leaves out the 3 at which r²SCAN traps nothing, and so is probably too deep for the film as a whole. At 4 of those 19 sites it rests on a form that is shallow in r²SCAN, with a filled level over the conduction edge or within 0.3 eV of it, and half or more of such forms ionised in a larger cell of an In–Ga–Zn oxide.", "r²SCAN": 0.74, "HSE06": 0.58, "DD-PBE0": 0.3, "HISS": 0.33}, {"member": "In:Sb = 5:1, in cells of 160 atoms, cooled at 30 K/ps", "note": "Over 11 of 12 sites, with a standard error of about 0.13. It leaves out the 1 at which r²SCAN traps nothing, which probably lowers it. At 2 of the film's sites the form at charge 0 lies over 1 eV above another trap that its search found, and such sites raise the mean. At 3 of those 11 sites it rests on a form that is shallow in r²SCAN, with a filled level over the conduction edge or within 0.3 eV of it, and half or more of such forms ionised in a larger cell of an In–Ga–Zn oxide.", "r²SCAN": 0.86, "HSE06": 0.71, "DD-PBE0": 0.4, "HISS": 0.35, "HSE06, relaxed": 0.64}, {"member": "In:Nb = 5:1, in cells of 160 atoms, cooled at 30 K/ps", "note": "Over 12 of 12 sites, with a standard error of about 0.15. At 2 of the film's sites the form at charge 0 lies over 1 eV above another trap that its search found, and such sites raise the mean. At 1 of those 12 sites it rests on a form that is shallow in r²SCAN, with a filled level over the conduction edge or within 0.3 eV of it, and half or more of such forms ionised in a larger cell of an In–Ga–Zn oxide.", "r²SCAN": 0.47, "HSE06": 0.31, "DD-PBE0": 0.02, "HISS": 0.06}, {"member": "In:Ta = 5:1, in cells of 160 atoms, cooled at 30 K/ps", "note": "Over 10 of 12 sites, with a standard error of about 0.16. At 1 of the film's sites the form at charge 0 lies over 1 eV above another trap that its search found, and such sites raise the mean. At 1 of those 10 sites it rests on a form that is shallow in r²SCAN, with a filled level over the conduction edge or within 0.3 eV of it, and half or more of such forms ionised in a larger cell of an In–Ga–Zn oxide.", "r²SCAN": 0.46, "HSE06": 0.3, "DD-PBE0": 0.01, "HISS": 0.04, "HSE06, relaxed": 0.26}, {"member": "In:W = 5:1, in cells of 165 atoms, cooled at 30 K/ps", "note": "Over 20 of 24 sites, with a standard error of about 0.10. It leaves out the 1 at which r²SCAN traps nothing, which probably lowers it. At 2 of the film's sites the form at charge 0 lies over 1 eV above another trap that its search found, and such sites raise the mean.", "r²SCAN": 0.36, "HSE06": 0.2, "DD-PBE0": -0.15, "HISS": -0.05, "HSE06, relaxed": 0.16}]}, {"quantity": "the mean over sites of the level (+2/0) from the conduction edge with both charges at the chosen site, before any settling elsewhere, in eV", "methods_and_checks": [{"for": ["In₂O₃, in cells of 150 atoms, cooled at 30 K/ps", "In:Mg = 5:1, in cells of 145 atoms, cooled at 30 K/ps", "In:Sc = 5:1, in cells of 150 atoms, cooled at 30 K/ps", "In:Y = 5:1, in cells of 150 atoms, cooled at 30 K/ps", "In:La = 5:1, in cells of 150 atoms, cooled at 30 K/ps", "In:Si = 5:1, in cells of 155 atoms, cooled at 30 K/ps", "In:Ge = 5:1, in cells of 155 atoms, cooled at 30 K/ps", "In:Sn = 5:1, in cells of 155 atoms, cooled at 30 K/ps", "In:Hf = 5:1, in cells of 155 atoms, cooled at 30 K/ps", "In:Sb = 5:1, in cells of 160 atoms, cooled at 30 K/ps"], "about": "Plane-wave PAW DFT, in periodic amorphous cells of 52 to 72 metal atoms that a learned potential quenched and r²SCAN relaxed. r²SCAN found the structures, and the hybrids are single points there. DD-PBE0 has 1/ε∞ of exact exchange, and HISS is a double range-separated hybrid. \"HSE06, relaxed\" is no single point, but has each structure converged again in HSE06. At each charge DFT relaxed starting structures about the site, and for a full shell that stayed there a learned potential proposed more. The lowest form at the site was taken, which needn't be the lowest in the cell. Where hops were searched, it then settled, step by step, into any lower minimum that it reaches with its electrons kept, either over less than 0.2 eV or, if that minimum is no hop away, by a way no higher than its lowest hop. Values are for the settled form unless they say otherwise. A vacancy lies at that O site of the perfect film which is left over when all O are matched to those by the least movement, so it can move while trapped electrons stay on some of the same metals. An ionised one often settles at another site, and its main level then includes that move. Annealing, which wasn't done, would let an ionised one find lower sites and the glass close up further about it, and so raise its levels. Where no other start held two electrons, some moved metals or an O by 1 to 3 Å to make room for them, and how fast such a form arises is unknown. A formation energy has the Fermi level at the conduction edge, counts O from ½O₂ and H from ½H₂ at rest, and has Kumagai and Oba's correction for a charge's images. A level (q/q′) is the Fermi level at which those charges tie. Levels are counted from the same method's conduction edge in the perfect cell, with its atoms at rest, so a negative one is in the gap and a positive one in the band. A site that has no such form, as one that traps nothing, has no value. Two sites of a cell that give the same values, as where they lead to one form, count once. The methods share their sites, so they can agree on a difference that is only the sites' scatter, and the margin is only about one standard error of a difference. A random sample of defects was repeated, across some tens of amorphous oxides of In or Sn with various other cations. From each method's conduction edge, 136 levels lay on average 0.53 eV higher in r²SCAN than in the RPA with G₀W₀'s edge, and 0.38 higher in HSE06 (20 and 14% of G₀W₀'s gap). DD-PBE0's and HISS's differed from the RPA's by 2 and 4% of it (root mean squares), though their gaps are 19 and 23% wider. None of those was a one-electron level, or that of a hydroxyl's own search. Shallow forms may ionise in a larger cell. Nothing that this method gives for defects in this film has been checked against measurements. Against six measured amorphous oxides with Sn or Mg, HSE06's gaps were on average 31% too narrow, and HISS's and DD-PBE0's 12 and 15% off (root mean squares). What follows is of the same method in oxides of In, Ga and Zn alone. We found no measured thermodynamic level or formation energy of this defect in an amorphous film, so those and their trends with composition are unchecked. In crystalline ZnO, each method makes the vacancy deep, with no stable +1 charge, as is observed. Its filled level's depth there was 32% (1.0 eV) less than its absorption peak's energy in HSE06, which misses our bar of 0.8 eV, and 9 to 11% less in DD-PBE0 and HISS. With no bar set, 53 neutral vacancies' filled levels in amorphous InGaZnO₄ were compared with the mean optical depths of states in two sorts of transistor, which were put down to vacancies only by comparison with DFT. On average HSE06's were 17 and 31% too shallow, DD-PBE0's 36 and 13% too deep, and HISS's within 15%. HSE06's gap of amorphous InGaZnO₄ is 21% under measured ones, and DD-PBE0's and HISS's are 8 to 9% over."}, {"for": ["In:Zn = 5:1, in cells of 174 atoms, cooled at 30 K/ps"], "about": "Plane-wave PAW DFT, in periodic amorphous cells of about 72 metal atoms that a learned potential quenched and r²SCAN relaxed. r²SCAN found the structures, and the hybrids are single points there. DD-PBE0 has 1/ε∞ of exact exchange, and HISS is a double range-separated hybrid. \"HSE06, relaxed\" is no single point, but has each structure converged again in HSE06. At each charge DFT relaxed starting structures about the site, and for a full shell that stayed there a learned potential proposed more. The lowest form at the site was taken, which needn't be the lowest in the cell. Where hops were searched, it then settled, step by step, into any lower minimum that it reaches with its electrons kept, either over less than 0.2 eV or, if that minimum is no hop away, by a way no higher than its lowest hop. Values are for the settled form unless they say otherwise. A vacancy lies at that O site of the perfect film which is left over when all O are matched to those by the least movement, so it can move while trapped electrons stay on some of the same metals. An ionised one often settles at another site, and its main level then includes that move. Annealing, which wasn't done, would let an ionised one find lower sites and the glass close up further about it, and so raise its levels. A formation energy has the Fermi level at the conduction edge, counts O from ½O₂ and H from ½H₂ at rest, and has Kumagai and Oba's correction for a charge's images. A level (q/q′) is the Fermi level at which those charges tie. Levels are counted from the same method's conduction edge in the perfect cell, with its atoms at rest, so a negative one is in the gap and a positive one in the band. A site that has no such form, as one that traps nothing, has no value. Two sites of a cell that give the same values, as where they lead to one form, count once. The methods share their sites, so they can agree on a difference that is only the sites' scatter, and the margin is only about one standard error of a difference. From each method's conduction edge, 29 levels lay on average 0.57 eV higher in r²SCAN than in the RPA with G₀W₀'s edge, and 0.40 higher in HSE06 (19 and 14% of G₀W₀'s gap). DD-PBE0's and HISS's differed from the RPA's by 2 and 5% of it (root mean squares), though their gaps are 17% wider. In a larger sample r²SCAN's offset from the RPA was about 60% greater in Ga₂O₃ than in In-rich films, and HSE06's 35% (from seven and eight levels), so both probably understate a fall in levels with Ga. Shallow forms may ionise in a larger cell, and are commonest in films with little Ga. We found no measured thermodynamic level or formation energy of this defect in an amorphous film, so those and their trends with composition are unchecked. In crystalline ZnO, each method makes the vacancy deep, with no stable +1 charge, as is observed. Its filled level's depth there was 32% (1.0 eV) less than its absorption peak's energy in HSE06, which misses our bar of 0.8 eV, and 9 to 11% less in DD-PBE0 and HISS. With no bar set, 53 neutral vacancies' filled levels in amorphous InGaZnO₄ were compared with the mean optical depths of states in two sorts of transistor, which were put down to vacancies only by comparison with DFT. On average HSE06's were 17 and 31% too shallow, DD-PBE0's 36 and 13% too deep, and HISS's within 15%. HSE06's gap of amorphous InGaZnO₄ is 21% under measured ones, and DD-PBE0's and HISS's are 8 to 9% over."}, {"for": ["In:Ti = 5:1, in cells of 155 atoms, cooled at 30 K/ps"], "about": "Plane-wave PAW DFT, in periodic amorphous cells of 52 to 72 metal atoms that a learned potential quenched and r²SCAN relaxed. r²SCAN found the structures, and the hybrids are single points there. DD-PBE0 has 1/ε∞ of exact exchange, and HISS is a double range-separated hybrid. \"HSE06, relaxed\" is no single point, but has each structure converged again in HSE06. At each charge DFT relaxed starting structures about the site, and for a full shell that stayed there a learned potential proposed more. The lowest form at the site was taken, which needn't be the lowest in the cell. Where hops were searched, it then settled, step by step, into any lower minimum that it reaches with its electrons kept, either over less than 0.2 eV or, if that minimum is no hop away, by a way no higher than its lowest hop. Values are for the settled form unless they say otherwise. No search was made for single electrons on one or two Ti ions, which r²SCAN may not hold. A vacancy lies at that O site of the perfect film which is left over when all O are matched to those by the least movement, so it can move while trapped electrons stay on some of the same metals. An ionised one often settles at another site, and its main level then includes that move. Annealing, which wasn't done, would let an ionised one find lower sites and the glass close up further about it, and so raise its levels. Where no other start held two electrons, some moved metals or an O by 1 to 3 Å to make room for them, and how fast such a form arises is unknown. A formation energy has the Fermi level at the conduction edge, counts O from ½O₂ and H from ½H₂ at rest, and has Kumagai and Oba's correction for a charge's images. A level (q/q′) is the Fermi level at which those charges tie. Levels are counted from the same method's conduction edge in the perfect cell, with its atoms at rest, so a negative one is in the gap and a positive one in the band. A site that has no such form, as one that traps nothing, has no value. Two sites of a cell that give the same values, as where they lead to one form, count once. The methods share their sites, so they can agree on a difference that is only the sites' scatter, and the margin is only about one standard error of a difference. A random sample of defects was repeated, across some tens of amorphous oxides of In or Sn with various other cations. From each method's conduction edge, 136 levels lay on average 0.53 eV higher in r²SCAN than in the RPA with G₀W₀'s edge, and 0.38 higher in HSE06 (20 and 14% of G₀W₀'s gap). DD-PBE0's and HISS's differed from the RPA's by 2 and 4% of it (root mean squares), though their gaps are 19 and 23% wider. None of those was a one-electron level, or that of a hydroxyl's own search. Shallow forms may ionise in a larger cell. Nothing that this method gives for defects in this film has been checked against measurements. Against six measured amorphous oxides with Sn or Mg, HSE06's gaps were on average 31% too narrow, and HISS's and DD-PBE0's 12 and 15% off (root mean squares). What follows is of the same method in oxides of In, Ga and Zn alone. We found no measured thermodynamic level or formation energy of this defect in an amorphous film, so those and their trends with composition are unchecked. In crystalline ZnO, each method makes the vacancy deep, with no stable +1 charge, as is observed. Its filled level's depth there was 32% (1.0 eV) less than its absorption peak's energy in HSE06, which misses our bar of 0.8 eV, and 9 to 11% less in DD-PBE0 and HISS. With no bar set, 53 neutral vacancies' filled levels in amorphous InGaZnO₄ were compared with the mean optical depths of states in two sorts of transistor, which were put down to vacancies only by comparison with DFT. On average HSE06's were 17 and 31% too shallow, DD-PBE0's 36 and 13% too deep, and HISS's within 15%. HSE06's gap of amorphous InGaZnO₄ is 21% under measured ones, and DD-PBE0's and HISS's are 8 to 9% over."}, {"for": ["In:Nb = 5:1, in cells of 160 atoms, cooled at 30 K/ps"], "about": "Plane-wave PAW DFT, in periodic amorphous cells of 52 to 72 metal atoms that a learned potential quenched and r²SCAN relaxed. r²SCAN found the structures, and the hybrids are single points there. DD-PBE0 has 1/ε∞ of exact exchange, and HISS is a double range-separated hybrid. \"HSE06, relaxed\" is no single point, but has each structure converged again in HSE06. At each charge DFT relaxed starting structures about the site, and for a full shell that stayed there a learned potential proposed more. The lowest form at the site was taken, which needn't be the lowest in the cell. Where hops were searched, it then settled, step by step, into any lower minimum that it reaches with its electrons kept, either over less than 0.2 eV or, if that minimum is no hop away, by a way no higher than its lowest hop. Values are for the settled form unless they say otherwise. No search was made for single electrons on one or two Nb ions, which r²SCAN may not hold. A vacancy lies at that O site of the perfect film which is left over when all O are matched to those by the least movement, so it can move while trapped electrons stay on some of the same metals. An ionised one often settles at another site, and its main level then includes that move. Annealing, which wasn't done, would let an ionised one find lower sites and the glass close up further about it, and so raise its levels. Where no other start held two electrons, some moved metals or an O by 1 to 3 Å to make room for them, and how fast such a form arises is unknown. A formation energy has the Fermi level at the conduction edge, counts O from ½O₂ and H from ½H₂ at rest, and has Kumagai and Oba's correction for a charge's images. A level (q/q′) is the Fermi level at which those charges tie. Levels are counted from the same method's conduction edge in the perfect cell, with its atoms at rest, so a negative one is in the gap and a positive one in the band. A site that has no such form, as one that traps nothing, has no value. Two sites of a cell that give the same values, as where they lead to one form, count once. The methods share their sites, so they can agree on a difference that is only the sites' scatter, and the margin is only about one standard error of a difference. A random sample of defects was repeated, across some tens of amorphous oxides of In or Sn with various other cations. From each method's conduction edge, 136 levels lay on average 0.53 eV higher in r²SCAN than in the RPA with G₀W₀'s edge, and 0.38 higher in HSE06 (20 and 14% of G₀W₀'s gap). DD-PBE0's and HISS's differed from the RPA's by 2 and 4% of it (root mean squares), though their gaps are 19 and 23% wider. None of those was a one-electron level, or that of a hydroxyl's own search. Shallow forms may ionise in a larger cell. Nothing that this method gives for defects in this film has been checked against measurements. Against six measured amorphous oxides with Sn or Mg, HSE06's gaps were on average 31% too narrow, and HISS's and DD-PBE0's 12 and 15% off (root mean squares). What follows is of the same method in oxides of In, Ga and Zn alone. We found no measured thermodynamic level or formation energy of this defect in an amorphous film, so those and their trends with composition are unchecked. In crystalline ZnO, each method makes the vacancy deep, with no stable +1 charge, as is observed. Its filled level's depth there was 32% (1.0 eV) less than its absorption peak's energy in HSE06, which misses our bar of 0.8 eV, and 9 to 11% less in DD-PBE0 and HISS. With no bar set, 53 neutral vacancies' filled levels in amorphous InGaZnO₄ were compared with the mean optical depths of states in two sorts of transistor, which were put down to vacancies only by comparison with DFT. On average HSE06's were 17 and 31% too shallow, DD-PBE0's 36 and 13% too deep, and HISS's within 15%. HSE06's gap of amorphous InGaZnO₄ is 21% under measured ones, and DD-PBE0's and HISS's are 8 to 9% over."}, {"for": ["In:Ta = 5:1, in cells of 160 atoms, cooled at 30 K/ps"], "about": "Plane-wave PAW DFT, in periodic amorphous cells of 52 to 72 metal atoms that a learned potential quenched and r²SCAN relaxed. r²SCAN found the structures, and the hybrids are single points there. DD-PBE0 has 1/ε∞ of exact exchange, and HISS is a double range-separated hybrid. \"HSE06, relaxed\" is no single point, but has each structure converged again in HSE06. At each charge DFT relaxed starting structures about the site, and for a full shell that stayed there a learned potential proposed more. The lowest form at the site was taken, which needn't be the lowest in the cell. Where hops were searched, it then settled, step by step, into any lower minimum that it reaches with its electrons kept, either over less than 0.2 eV or, if that minimum is no hop away, by a way no higher than its lowest hop. Values are for the settled form unless they say otherwise. No search was made for single electrons on one or two Ta ions, which r²SCAN may not hold. A vacancy lies at that O site of the perfect film which is left over when all O are matched to those by the least movement, so it can move while trapped electrons stay on some of the same metals. An ionised one often settles at another site, and its main level then includes that move. Annealing, which wasn't done, would let an ionised one find lower sites and the glass close up further about it, and so raise its levels. Where no other start held two electrons, some moved metals or an O by 1 to 3 Å to make room for them, and how fast such a form arises is unknown. A formation energy has the Fermi level at the conduction edge, counts O from ½O₂ and H from ½H₂ at rest, and has Kumagai and Oba's correction for a charge's images. A level (q/q′) is the Fermi level at which those charges tie. Levels are counted from the same method's conduction edge in the perfect cell, with its atoms at rest, so a negative one is in the gap and a positive one in the band. A site that has no such form, as one that traps nothing, has no value. Two sites of a cell that give the same values, as where they lead to one form, count once. The methods share their sites, so they can agree on a difference that is only the sites' scatter, and the margin is only about one standard error of a difference. A random sample of defects was repeated, across some tens of amorphous oxides of In or Sn with various other cations. From each method's conduction edge, 136 levels lay on average 0.53 eV higher in r²SCAN than in the RPA with G₀W₀'s edge, and 0.38 higher in HSE06 (20 and 14% of G₀W₀'s gap). DD-PBE0's and HISS's differed from the RPA's by 2 and 4% of it (root mean squares), though their gaps are 19 and 23% wider. None of those was a one-electron level, or that of a hydroxyl's own search. Shallow forms may ionise in a larger cell. Nothing that this method gives for defects in this film has been checked against measurements. Against six measured amorphous oxides with Sn or Mg, HSE06's gaps were on average 31% too narrow, and HISS's and DD-PBE0's 12 and 15% off (root mean squares). What follows is of the same method in oxides of In, Ga and Zn alone. We found no measured thermodynamic level or formation energy of this defect in an amorphous film, so those and their trends with composition are unchecked. In crystalline ZnO, each method makes the vacancy deep, with no stable +1 charge, as is observed. Its filled level's depth there was 32% (1.0 eV) less than its absorption peak's energy in HSE06, which misses our bar of 0.8 eV, and 9 to 11% less in DD-PBE0 and HISS. With no bar set, 53 neutral vacancies' filled levels in amorphous InGaZnO₄ were compared with the mean optical depths of states in two sorts of transistor, which were put down to vacancies only by comparison with DFT. On average HSE06's were 17 and 31% too shallow, DD-PBE0's 36 and 13% too deep, and HISS's within 15%. HSE06's gap of amorphous InGaZnO₄ is 21% under measured ones, and DD-PBE0's and HISS's are 8 to 9% over."}, {"for": ["In:W = 5:1, in cells of 165 atoms, cooled at 30 K/ps"], "about": "Plane-wave PAW DFT, in periodic amorphous cells of 52 to 72 metal atoms that a learned potential quenched and r²SCAN relaxed. r²SCAN found the structures, and the hybrids are single points there. DD-PBE0 has 1/ε∞ of exact exchange, and HISS is a double range-separated hybrid. \"HSE06, relaxed\" is no single point, but has each structure converged again in HSE06. At each charge DFT relaxed starting structures about the site, and for a full shell that stayed there a learned potential proposed more. The lowest form at the site was taken, which needn't be the lowest in the cell. Where hops were searched, it then settled, step by step, into any lower minimum that it reaches with its electrons kept, either over less than 0.2 eV or, if that minimum is no hop away, by a way no higher than its lowest hop. Values are for the settled form unless they say otherwise. No search was made for single electrons on one or two W ions, which r²SCAN may not hold. A vacancy lies at that O site of the perfect film which is left over when all O are matched to those by the least movement, so it can move while trapped electrons stay on some of the same metals. An ionised one often settles at another site, and its main level then includes that move. Annealing, which wasn't done, would let an ionised one find lower sites and the glass close up further about it, and so raise its levels. Where no other start held two electrons, some moved metals or an O by 1 to 3 Å to make room for them, and how fast such a form arises is unknown. A formation energy has the Fermi level at the conduction edge, counts O from ½O₂ and H from ½H₂ at rest, and has Kumagai and Oba's correction for a charge's images. A level (q/q′) is the Fermi level at which those charges tie. Levels are counted from the same method's conduction edge in the perfect cell, with its atoms at rest, so a negative one is in the gap and a positive one in the band. A site that has no such form, as one that traps nothing, has no value. Two sites of a cell that give the same values, as where they lead to one form, count once. The methods share their sites, so they can agree on a difference that is only the sites' scatter, and the margin is only about one standard error of a difference. A random sample of defects was repeated, across some tens of amorphous oxides of In or Sn with various other cations. From each method's conduction edge, 136 levels lay on average 0.53 eV higher in r²SCAN than in the RPA with G₀W₀'s edge, and 0.38 higher in HSE06 (20 and 14% of G₀W₀'s gap). DD-PBE0's and HISS's differed from the RPA's by 2 and 4% of it (root mean squares), though their gaps are 19 and 23% wider. None of those was a one-electron level, or that of a hydroxyl's own search. Shallow forms may ionise in a larger cell. Nothing that this method gives for defects in this film has been checked against measurements. Against six measured amorphous oxides with Sn or Mg, HSE06's gaps were on average 31% too narrow, and HISS's and DD-PBE0's 12 and 15% off (root mean squares). What follows is of the same method in oxides of In, Ga and Zn alone. We found no measured thermodynamic level or formation energy of this defect in an amorphous film, so those and their trends with composition are unchecked. In crystalline ZnO, each method makes the vacancy deep, with no stable +1 charge, as is observed. Its filled level's depth there was 32% (1.0 eV) less than its absorption peak's energy in HSE06, which misses our bar of 0.8 eV, and 9 to 11% less in DD-PBE0 and HISS. With no bar set, 53 neutral vacancies' filled levels in amorphous InGaZnO₄ were compared with the mean optical depths of states in two sorts of transistor, which were put down to vacancies only by comparison with DFT. On average HSE06's were 17 and 31% too shallow, DD-PBE0's 36 and 13% too deep, and HISS's within 15%. HSE06's gap of amorphous InGaZnO₄ is 21% under measured ones, and DD-PBE0's and HISS's are 8 to 9% over."}], "members": [{"member": "In₂O₃, in cells of 150 atoms, cooled at 30 K/ps", "note": "Over 11 of 24 sites, with a standard error of about 0.07. It leaves out the 8 at which r²SCAN traps nothing, and so is probably too deep for the film as a whole. At 9 of those 11 sites it rests on a form that is shallow in r²SCAN, with a filled level over the conduction edge or within 0.3 eV of it, and half or more of such forms ionised in a larger cell of an In–Ga–Zn oxide.", "r²SCAN": 0.83, "HSE06": 0.7, "DD-PBE0": 0.44, "HISS": 0.4, "HSE06, relaxed": 0.66}, {"member": "In:Mg = 5:1, in cells of 145 atoms, cooled at 30 K/ps", "note": "Over 16 of 24 sites, with a standard error of about 0.08. It leaves out the 4 at which r²SCAN traps nothing, and so is probably too deep for the film as a whole. At 9 of those 16 sites it rests on a form that is shallow in r²SCAN, with a filled level over the conduction edge or within 0.3 eV of it, and half or more of such forms ionised in a larger cell of an In–Ga–Zn oxide.", "r²SCAN": 0.42, "HSE06": 0.3, "DD-PBE0": -0.01, "HISS": 0.04, "HSE06, relaxed": 0.26}, {"member": "In:Zn = 5:1, in cells of 174 atoms, cooled at 30 K/ps", "note": "Over 17 of 28 sites, with a standard error of about 0.11. It leaves out the 7 at which r²SCAN traps nothing, which probably lowers it. At 1 of the film's sites the form at charge 0 lies over 1 eV above another trap that its search found, and such sites raise the mean. At 9 of those 17 sites it rests on a form that is shallow in r²SCAN, with a filled level over the conduction edge or within 0.3 eV of it, and half or more of such forms ionised in a larger cell.", "r²SCAN": 0.48, "HSE06": 0.35, "DD-PBE0": 0.07, "HISS": 0.07, "HSE06, relaxed": 0.31}, {"member": "In:Sc = 5:1, in cells of 150 atoms, cooled at 30 K/ps", "note": "Over 7 of 12 sites, with a standard error of about 0.12. It leaves out the 2 at which r²SCAN traps nothing, which probably lowers it. At 1 of the film's sites the form at charge 0 lies over 1 eV above another trap that its search found, and such sites raise the mean.", "r²SCAN": 0.26, "HSE06": 0.13, "DD-PBE0": -0.17, "HISS": -0.12, "HSE06, relaxed": 0.09}, {"member": "In:Y = 5:1, in cells of 150 atoms, cooled at 30 K/ps", "note": "Over 11 of 12 sites, with a standard error of about 0.16. It leaves out the 1 at which r²SCAN traps nothing, which probably lowers it. At 1 of the film's sites the form at charge 0 lies over 1 eV above another trap that its search found, and such sites raise the mean. At 1 of those 11 sites it rests on a form that is shallow in r²SCAN, with a filled level over the conduction edge or within 0.3 eV of it, and half or more of such forms ionised in a larger cell of an In–Ga–Zn oxide.", "r²SCAN": 0.21, "HSE06": 0.06, "DD-PBE0": -0.24, "HISS": -0.22}, {"member": "In:La = 5:1, in cells of 150 atoms, cooled at 30 K/ps", "note": "Over 9 of 12 sites, with a standard error of about 0.17. At 2 of the film's sites the form at charge 0 lies over 1 eV above another trap that its search found, and such sites raise the mean. At 2 of those 9 sites it rests on a form that is shallow in r²SCAN, with a filled level over the conduction edge or within 0.3 eV of it, and half or more of such forms ionised in a larger cell of an In–Ga–Zn oxide.", "r²SCAN": 0.43, "HSE06": 0.27, "DD-PBE0": -0.02, "HISS": 0.02, "HSE06, relaxed": 0.25}, {"member": "In:Si = 5:1, in cells of 155 atoms, cooled at 30 K/ps", "note": "Over 17 of 24 sites, with a standard error of about 0.13. It leaves out the 1 at which r²SCAN traps nothing, and so is probably too deep for the film as a whole. At 2 of those 17 sites it rests on a form that is shallow in r²SCAN, with a filled level over the conduction edge or within 0.3 eV of it, and half or more of such forms ionised in a larger cell of an In–Ga–Zn oxide.", "HSE06": 0.41, "DD-PBE0": 0.03, "HISS": 0.11, "HSE06, relaxed": 0.35}, {"member": "In:Ge = 5:1, in cells of 155 atoms, cooled at 30 K/ps", "note": "Over 19 of 24 sites, with a standard error of about 0.08. It leaves out the 1 at which r²SCAN traps nothing, which probably lowers it. At 1 of the film's sites the form at charge 0 lies over 1 eV above another trap that its search found, and such sites raise the mean. At 4 of those 19 sites it rests on a form that is shallow in r²SCAN, with a filled level over the conduction edge or within 0.3 eV of it, and half or more of such forms ionised in a larger cell of an In–Ga–Zn oxide.", "r²SCAN": 0.42, "HSE06": 0.27, "DD-PBE0": -0.07, "HISS": -0.05, "HSE06, relaxed": 0.23}, {"member": "In:Sn = 5:1, in cells of 155 atoms, cooled at 30 K/ps", "note": "Over 18 of 24 sites, with a standard error of about 0.12. It leaves out the 6 at which r²SCAN traps nothing, which probably lowers it. At 4 of the film's sites the form at charge 0 lies over 1 eV above another trap that its search found, and such sites raise the mean. At 11 of those 18 sites it rests on a form that is shallow in r²SCAN, with a filled level over the conduction edge or within 0.3 eV of it, and half or more of such forms ionised in a larger cell of an In–Ga–Zn oxide.", "r²SCAN": 0.74, "HSE06": 0.64, "DD-PBE0": 0.36, "HISS": 0.35}, {"member": "In:Ti = 5:1, in cells of 155 atoms, cooled at 30 K/ps", "note": "Over 17 of 24 sites, with a standard error of about 0.10. It leaves out the 5 at which r²SCAN traps nothing, and so is probably too deep for the film as a whole. At 2 of those 17 sites it rests on a form that is shallow in r²SCAN, with a filled level over the conduction edge or within 0.3 eV of it, and half or more of such forms ionised in a larger cell of an In–Ga–Zn oxide.", "r²SCAN": 0.12, "HSE06": -0.04, "DD-PBE0": -0.33, "HISS": -0.33}, {"member": "In:Hf = 5:1, in cells of 155 atoms, cooled at 30 K/ps", "note": "Over 17 of 24 sites, with a standard error of about 0.10. It leaves out the 3 at which r²SCAN traps nothing, and so is probably too deep for the film as a whole. At 3 of those 17 sites it rests on a form that is shallow in r²SCAN, with a filled level over the conduction edge or within 0.3 eV of it, and half or more of such forms ionised in a larger cell of an In–Ga–Zn oxide.", "r²SCAN": 0.22, "HSE06": 0.04, "DD-PBE0": -0.25, "HISS": -0.27}, {"member": "In:Sb = 5:1, in cells of 160 atoms, cooled at 30 K/ps", "note": "Over 10 of 12 sites, with a standard error of about 0.10. It leaves out the 1 at which r²SCAN traps nothing, which probably lowers it. At 2 of the film's sites the form at charge 0 lies over 1 eV above another trap that its search found, and such sites raise the mean. At 2 of those 10 sites it rests on a form that is shallow in r²SCAN, with a filled level over the conduction edge or within 0.3 eV of it, and half or more of such forms ionised in a larger cell of an In–Ga–Zn oxide.", "r²SCAN": 0.48, "HSE06": 0.33, "DD-PBE0": 0.03, "HISS": -0.02, "HSE06, relaxed": 0.26}, {"member": "In:Nb = 5:1, in cells of 160 atoms, cooled at 30 K/ps", "note": "Over 9 of 12 sites, with a standard error of about 0.10. At 2 of the film's sites the form at charge 0 lies over 1 eV above another trap that its search found, and such sites raise the mean.", "r²SCAN": 0.31, "HSE06": 0.15, "DD-PBE0": -0.15, "HISS": -0.13, "HSE06, relaxed": 0.11}, {"member": "In:Ta = 5:1, in cells of 160 atoms, cooled at 30 K/ps", "note": "Over 8 of 12 sites, with a standard error of about 0.14. At 1 of the film's sites the form at charge 0 lies over 1 eV above another trap that its search found, and such sites raise the mean.", "r²SCAN": 0.11, "HSE06": -0.06, "DD-PBE0": -0.36, "HISS": -0.37, "HSE06, relaxed": -0.09}, {"member": "In:W = 5:1, in cells of 165 atoms, cooled at 30 K/ps", "note": "Over 15 of 24 sites, with a standard error of about 0.12. It leaves out the 1 at which r²SCAN traps nothing, which probably lowers it. At 2 of the film's sites the form at charge 0 lies over 1 eV above another trap that its search found, and such sites raise the mean.", "r²SCAN": -0.06, "HSE06": -0.26, "DD-PBE0": -0.61, "HSE06, relaxed": -0.29}]}, {"quantity": "the mean over sites of the formation energy at charge +2, in eV", "methods_and_checks": [{"for": ["In₂O₃, in cells of 150 atoms, cooled at 30 K/ps", "In:Mg = 5:1, in cells of 145 atoms, cooled at 30 K/ps", "In:Sc = 5:1, in cells of 150 atoms, cooled at 30 K/ps", "In:Y = 5:1, in cells of 150 atoms, cooled at 30 K/ps", "In:La = 5:1, in cells of 150 atoms, cooled at 30 K/ps", "In:Si = 5:1, in cells of 155 atoms, cooled at 30 K/ps", "In:Ge = 5:1, in cells of 155 atoms, cooled at 30 K/ps", "In:Sn = 5:1, in cells of 155 atoms, cooled at 30 K/ps", "In:Hf = 5:1, in cells of 155 atoms, cooled at 30 K/ps", "In:Sb = 5:1, in cells of 160 atoms, cooled at 30 K/ps"], "about": "Plane-wave PAW DFT, in periodic amorphous cells of 52 to 72 metal atoms that a learned potential quenched and r²SCAN relaxed. r²SCAN found the structures, and the hybrids are single points there. DD-PBE0 has 1/ε∞ of exact exchange, and HISS is a double range-separated hybrid. \"HSE06, relaxed\" is no single point, but has each structure converged again in HSE06. At each charge DFT relaxed starting structures about the site, and for a full shell that stayed there a learned potential proposed more. The lowest form at the site was taken, which needn't be the lowest in the cell. Where hops were searched, it then settled, step by step, into any lower minimum that it reaches with its electrons kept, either over less than 0.2 eV or, if that minimum is no hop away, by a way no higher than its lowest hop. Values are for the settled form unless they say otherwise. A vacancy lies at that O site of the perfect film which is left over when all O are matched to those by the least movement, so it can move while trapped electrons stay on some of the same metals. An ionised one often settles at another site, and its main level then includes that move. Annealing, which wasn't done, would let an ionised one find lower sites and the glass close up further about it, and so raise its levels. Where no other start held two electrons, some moved metals or an O by 1 to 3 Å to make room for them, and how fast such a form arises is unknown. A formation energy has the Fermi level at the conduction edge, counts O from ½O₂ and H from ½H₂ at rest, and has Kumagai and Oba's correction for a charge's images. A level (q/q′) is the Fermi level at which those charges tie. Levels are counted from the same method's conduction edge in the perfect cell, with its atoms at rest, so a negative one is in the gap and a positive one in the band. A site that has no such form, as one that traps nothing, has no value. Two sites of a cell that give the same values, as where they lead to one form, count once. The methods share their sites, so they can agree on a difference that is only the sites' scatter, and the margin is only about one standard error of a difference. A random sample of defects was repeated, across some tens of amorphous oxides of In or Sn with various other cations. From each method's conduction edge, 136 levels lay on average 0.53 eV higher in r²SCAN than in the RPA with G₀W₀'s edge, and 0.38 higher in HSE06 (20 and 14% of G₀W₀'s gap). DD-PBE0's and HISS's differed from the RPA's by 2 and 4% of it (root mean squares), though their gaps are 19 and 23% wider. None of those was a one-electron level, or that of a hydroxyl's own search. Shallow forms may ionise in a larger cell. Nothing that this method gives for defects in this film has been checked against measurements. Against six measured amorphous oxides with Sn or Mg, HSE06's gaps were on average 31% too narrow, and HISS's and DD-PBE0's 12 and 15% off (root mean squares). What follows is of the same method in oxides of In, Ga and Zn alone. We found no measured thermodynamic level or formation energy of this defect in an amorphous film, so those and their trends with composition are unchecked. In crystalline ZnO, each method makes the vacancy deep, with no stable +1 charge, as is observed. Its filled level's depth there was 32% (1.0 eV) less than its absorption peak's energy in HSE06, which misses our bar of 0.8 eV, and 9 to 11% less in DD-PBE0 and HISS. With no bar set, 53 neutral vacancies' filled levels in amorphous InGaZnO₄ were compared with the mean optical depths of states in two sorts of transistor, which were put down to vacancies only by comparison with DFT. On average HSE06's were 17 and 31% too shallow, DD-PBE0's 36 and 13% too deep, and HISS's within 15%. HSE06's gap of amorphous InGaZnO₄ is 21% under measured ones, and DD-PBE0's and HISS's are 8 to 9% over."}, {"for": ["In:Zn = 5:1, in cells of 174 atoms, cooled at 30 K/ps"], "about": "Plane-wave PAW DFT, in periodic amorphous cells of about 72 metal atoms that a learned potential quenched and r²SCAN relaxed. r²SCAN found the structures, and the hybrids are single points there. DD-PBE0 has 1/ε∞ of exact exchange, and HISS is a double range-separated hybrid. \"HSE06, relaxed\" is no single point, but has each structure converged again in HSE06. At each charge DFT relaxed starting structures about the site, and for a full shell that stayed there a learned potential proposed more. The lowest form at the site was taken, which needn't be the lowest in the cell. Where hops were searched, it then settled, step by step, into any lower minimum that it reaches with its electrons kept, either over less than 0.2 eV or, if that minimum is no hop away, by a way no higher than its lowest hop. Values are for the settled form unless they say otherwise. A vacancy lies at that O site of the perfect film which is left over when all O are matched to those by the least movement, so it can move while trapped electrons stay on some of the same metals. An ionised one often settles at another site, and its main level then includes that move. Annealing, which wasn't done, would let an ionised one find lower sites and the glass close up further about it, and so raise its levels. A formation energy has the Fermi level at the conduction edge, counts O from ½O₂ and H from ½H₂ at rest, and has Kumagai and Oba's correction for a charge's images. A level (q/q′) is the Fermi level at which those charges tie. Levels are counted from the same method's conduction edge in the perfect cell, with its atoms at rest, so a negative one is in the gap and a positive one in the band. A site that has no such form, as one that traps nothing, has no value. Two sites of a cell that give the same values, as where they lead to one form, count once. The methods share their sites, so they can agree on a difference that is only the sites' scatter, and the margin is only about one standard error of a difference. From each method's conduction edge, 29 levels lay on average 0.57 eV higher in r²SCAN than in the RPA with G₀W₀'s edge, and 0.40 higher in HSE06 (19 and 14% of G₀W₀'s gap). DD-PBE0's and HISS's differed from the RPA's by 2 and 5% of it (root mean squares), though their gaps are 17% wider. In a larger sample r²SCAN's offset from the RPA was about 60% greater in Ga₂O₃ than in In-rich films, and HSE06's 35% (from seven and eight levels), so both probably understate a fall in levels with Ga. Shallow forms may ionise in a larger cell, and are commonest in films with little Ga. We found no measured thermodynamic level or formation energy of this defect in an amorphous film, so those and their trends with composition are unchecked. In crystalline ZnO, each method makes the vacancy deep, with no stable +1 charge, as is observed. Its filled level's depth there was 32% (1.0 eV) less than its absorption peak's energy in HSE06, which misses our bar of 0.8 eV, and 9 to 11% less in DD-PBE0 and HISS. With no bar set, 53 neutral vacancies' filled levels in amorphous InGaZnO₄ were compared with the mean optical depths of states in two sorts of transistor, which were put down to vacancies only by comparison with DFT. On average HSE06's were 17 and 31% too shallow, DD-PBE0's 36 and 13% too deep, and HISS's within 15%. HSE06's gap of amorphous InGaZnO₄ is 21% under measured ones, and DD-PBE0's and HISS's are 8 to 9% over."}, {"for": ["In:Ti = 5:1, in cells of 155 atoms, cooled at 30 K/ps"], "about": "Plane-wave PAW DFT, in periodic amorphous cells of 52 to 72 metal atoms that a learned potential quenched and r²SCAN relaxed. r²SCAN found the structures, and the hybrids are single points there. DD-PBE0 has 1/ε∞ of exact exchange, and HISS is a double range-separated hybrid. \"HSE06, relaxed\" is no single point, but has each structure converged again in HSE06. At each charge DFT relaxed starting structures about the site, and for a full shell that stayed there a learned potential proposed more. The lowest form at the site was taken, which needn't be the lowest in the cell. Where hops were searched, it then settled, step by step, into any lower minimum that it reaches with its electrons kept, either over less than 0.2 eV or, if that minimum is no hop away, by a way no higher than its lowest hop. Values are for the settled form unless they say otherwise. No search was made for single electrons on one or two Ti ions, which r²SCAN may not hold. A vacancy lies at that O site of the perfect film which is left over when all O are matched to those by the least movement, so it can move while trapped electrons stay on some of the same metals. An ionised one often settles at another site, and its main level then includes that move. Annealing, which wasn't done, would let an ionised one find lower sites and the glass close up further about it, and so raise its levels. Where no other start held two electrons, some moved metals or an O by 1 to 3 Å to make room for them, and how fast such a form arises is unknown. A formation energy has the Fermi level at the conduction edge, counts O from ½O₂ and H from ½H₂ at rest, and has Kumagai and Oba's correction for a charge's images. A level (q/q′) is the Fermi level at which those charges tie. Levels are counted from the same method's conduction edge in the perfect cell, with its atoms at rest, so a negative one is in the gap and a positive one in the band. A site that has no such form, as one that traps nothing, has no value. Two sites of a cell that give the same values, as where they lead to one form, count once. The methods share their sites, so they can agree on a difference that is only the sites' scatter, and the margin is only about one standard error of a difference. A random sample of defects was repeated, across some tens of amorphous oxides of In or Sn with various other cations. From each method's conduction edge, 136 levels lay on average 0.53 eV higher in r²SCAN than in the RPA with G₀W₀'s edge, and 0.38 higher in HSE06 (20 and 14% of G₀W₀'s gap). DD-PBE0's and HISS's differed from the RPA's by 2 and 4% of it (root mean squares), though their gaps are 19 and 23% wider. None of those was a one-electron level, or that of a hydroxyl's own search. Shallow forms may ionise in a larger cell. Nothing that this method gives for defects in this film has been checked against measurements. Against six measured amorphous oxides with Sn or Mg, HSE06's gaps were on average 31% too narrow, and HISS's and DD-PBE0's 12 and 15% off (root mean squares). What follows is of the same method in oxides of In, Ga and Zn alone. We found no measured thermodynamic level or formation energy of this defect in an amorphous film, so those and their trends with composition are unchecked. In crystalline ZnO, each method makes the vacancy deep, with no stable +1 charge, as is observed. Its filled level's depth there was 32% (1.0 eV) less than its absorption peak's energy in HSE06, which misses our bar of 0.8 eV, and 9 to 11% less in DD-PBE0 and HISS. With no bar set, 53 neutral vacancies' filled levels in amorphous InGaZnO₄ were compared with the mean optical depths of states in two sorts of transistor, which were put down to vacancies only by comparison with DFT. On average HSE06's were 17 and 31% too shallow, DD-PBE0's 36 and 13% too deep, and HISS's within 15%. HSE06's gap of amorphous InGaZnO₄ is 21% under measured ones, and DD-PBE0's and HISS's are 8 to 9% over."}, {"for": ["In:Nb = 5:1, in cells of 160 atoms, cooled at 30 K/ps"], "about": "Plane-wave PAW DFT, in periodic amorphous cells of 52 to 72 metal atoms that a learned potential quenched and r²SCAN relaxed. r²SCAN found the structures, and the hybrids are single points there. DD-PBE0 has 1/ε∞ of exact exchange, and HISS is a double range-separated hybrid. \"HSE06, relaxed\" is no single point, but has each structure converged again in HSE06. At each charge DFT relaxed starting structures about the site, and for a full shell that stayed there a learned potential proposed more. The lowest form at the site was taken, which needn't be the lowest in the cell. Where hops were searched, it then settled, step by step, into any lower minimum that it reaches with its electrons kept, either over less than 0.2 eV or, if that minimum is no hop away, by a way no higher than its lowest hop. Values are for the settled form unless they say otherwise. No search was made for single electrons on one or two Nb ions, which r²SCAN may not hold. A vacancy lies at that O site of the perfect film which is left over when all O are matched to those by the least movement, so it can move while trapped electrons stay on some of the same metals. An ionised one often settles at another site, and its main level then includes that move. Annealing, which wasn't done, would let an ionised one find lower sites and the glass close up further about it, and so raise its levels. Where no other start held two electrons, some moved metals or an O by 1 to 3 Å to make room for them, and how fast such a form arises is unknown. A formation energy has the Fermi level at the conduction edge, counts O from ½O₂ and H from ½H₂ at rest, and has Kumagai and Oba's correction for a charge's images. A level (q/q′) is the Fermi level at which those charges tie. Levels are counted from the same method's conduction edge in the perfect cell, with its atoms at rest, so a negative one is in the gap and a positive one in the band. A site that has no such form, as one that traps nothing, has no value. Two sites of a cell that give the same values, as where they lead to one form, count once. The methods share their sites, so they can agree on a difference that is only the sites' scatter, and the margin is only about one standard error of a difference. A random sample of defects was repeated, across some tens of amorphous oxides of In or Sn with various other cations. From each method's conduction edge, 136 levels lay on average 0.53 eV higher in r²SCAN than in the RPA with G₀W₀'s edge, and 0.38 higher in HSE06 (20 and 14% of G₀W₀'s gap). DD-PBE0's and HISS's differed from the RPA's by 2 and 4% of it (root mean squares), though their gaps are 19 and 23% wider. None of those was a one-electron level, or that of a hydroxyl's own search. Shallow forms may ionise in a larger cell. Nothing that this method gives for defects in this film has been checked against measurements. Against six measured amorphous oxides with Sn or Mg, HSE06's gaps were on average 31% too narrow, and HISS's and DD-PBE0's 12 and 15% off (root mean squares). What follows is of the same method in oxides of In, Ga and Zn alone. We found no measured thermodynamic level or formation energy of this defect in an amorphous film, so those and their trends with composition are unchecked. In crystalline ZnO, each method makes the vacancy deep, with no stable +1 charge, as is observed. Its filled level's depth there was 32% (1.0 eV) less than its absorption peak's energy in HSE06, which misses our bar of 0.8 eV, and 9 to 11% less in DD-PBE0 and HISS. With no bar set, 53 neutral vacancies' filled levels in amorphous InGaZnO₄ were compared with the mean optical depths of states in two sorts of transistor, which were put down to vacancies only by comparison with DFT. On average HSE06's were 17 and 31% too shallow, DD-PBE0's 36 and 13% too deep, and HISS's within 15%. HSE06's gap of amorphous InGaZnO₄ is 21% under measured ones, and DD-PBE0's and HISS's are 8 to 9% over."}, {"for": ["In:Ta = 5:1, in cells of 160 atoms, cooled at 30 K/ps"], "about": "Plane-wave PAW DFT, in periodic amorphous cells of 52 to 72 metal atoms that a learned potential quenched and r²SCAN relaxed. r²SCAN found the structures, and the hybrids are single points there. DD-PBE0 has 1/ε∞ of exact exchange, and HISS is a double range-separated hybrid. \"HSE06, relaxed\" is no single point, but has each structure converged again in HSE06. At each charge DFT relaxed starting structures about the site, and for a full shell that stayed there a learned potential proposed more. The lowest form at the site was taken, which needn't be the lowest in the cell. Where hops were searched, it then settled, step by step, into any lower minimum that it reaches with its electrons kept, either over less than 0.2 eV or, if that minimum is no hop away, by a way no higher than its lowest hop. Values are for the settled form unless they say otherwise. No search was made for single electrons on one or two Ta ions, which r²SCAN may not hold. A vacancy lies at that O site of the perfect film which is left over when all O are matched to those by the least movement, so it can move while trapped electrons stay on some of the same metals. An ionised one often settles at another site, and its main level then includes that move. Annealing, which wasn't done, would let an ionised one find lower sites and the glass close up further about it, and so raise its levels. Where no other start held two electrons, some moved metals or an O by 1 to 3 Å to make room for them, and how fast such a form arises is unknown. A formation energy has the Fermi level at the conduction edge, counts O from ½O₂ and H from ½H₂ at rest, and has Kumagai and Oba's correction for a charge's images. A level (q/q′) is the Fermi level at which those charges tie. Levels are counted from the same method's conduction edge in the perfect cell, with its atoms at rest, so a negative one is in the gap and a positive one in the band. A site that has no such form, as one that traps nothing, has no value. Two sites of a cell that give the same values, as where they lead to one form, count once. The methods share their sites, so they can agree on a difference that is only the sites' scatter, and the margin is only about one standard error of a difference. A random sample of defects was repeated, across some tens of amorphous oxides of In or Sn with various other cations. From each method's conduction edge, 136 levels lay on average 0.53 eV higher in r²SCAN than in the RPA with G₀W₀'s edge, and 0.38 higher in HSE06 (20 and 14% of G₀W₀'s gap). DD-PBE0's and HISS's differed from the RPA's by 2 and 4% of it (root mean squares), though their gaps are 19 and 23% wider. None of those was a one-electron level, or that of a hydroxyl's own search. Shallow forms may ionise in a larger cell. Nothing that this method gives for defects in this film has been checked against measurements. Against six measured amorphous oxides with Sn or Mg, HSE06's gaps were on average 31% too narrow, and HISS's and DD-PBE0's 12 and 15% off (root mean squares). What follows is of the same method in oxides of In, Ga and Zn alone. We found no measured thermodynamic level or formation energy of this defect in an amorphous film, so those and their trends with composition are unchecked. In crystalline ZnO, each method makes the vacancy deep, with no stable +1 charge, as is observed. Its filled level's depth there was 32% (1.0 eV) less than its absorption peak's energy in HSE06, which misses our bar of 0.8 eV, and 9 to 11% less in DD-PBE0 and HISS. With no bar set, 53 neutral vacancies' filled levels in amorphous InGaZnO₄ were compared with the mean optical depths of states in two sorts of transistor, which were put down to vacancies only by comparison with DFT. On average HSE06's were 17 and 31% too shallow, DD-PBE0's 36 and 13% too deep, and HISS's within 15%. HSE06's gap of amorphous InGaZnO₄ is 21% under measured ones, and DD-PBE0's and HISS's are 8 to 9% over."}, {"for": ["In:W = 5:1, in cells of 165 atoms, cooled at 30 K/ps"], "about": "Plane-wave PAW DFT, in periodic amorphous cells of 52 to 72 metal atoms that a learned potential quenched and r²SCAN relaxed. r²SCAN found the structures, and the hybrids are single points there. DD-PBE0 has 1/ε∞ of exact exchange, and HISS is a double range-separated hybrid. \"HSE06, relaxed\" is no single point, but has each structure converged again in HSE06. At each charge DFT relaxed starting structures about the site, and for a full shell that stayed there a learned potential proposed more. The lowest form at the site was taken, which needn't be the lowest in the cell. Where hops were searched, it then settled, step by step, into any lower minimum that it reaches with its electrons kept, either over less than 0.2 eV or, if that minimum is no hop away, by a way no higher than its lowest hop. Values are for the settled form unless they say otherwise. No search was made for single electrons on one or two W ions, which r²SCAN may not hold. A vacancy lies at that O site of the perfect film which is left over when all O are matched to those by the least movement, so it can move while trapped electrons stay on some of the same metals. An ionised one often settles at another site, and its main level then includes that move. Annealing, which wasn't done, would let an ionised one find lower sites and the glass close up further about it, and so raise its levels. Where no other start held two electrons, some moved metals or an O by 1 to 3 Å to make room for them, and how fast such a form arises is unknown. A formation energy has the Fermi level at the conduction edge, counts O from ½O₂ and H from ½H₂ at rest, and has Kumagai and Oba's correction for a charge's images. A level (q/q′) is the Fermi level at which those charges tie. Levels are counted from the same method's conduction edge in the perfect cell, with its atoms at rest, so a negative one is in the gap and a positive one in the band. A site that has no such form, as one that traps nothing, has no value. Two sites of a cell that give the same values, as where they lead to one form, count once. The methods share their sites, so they can agree on a difference that is only the sites' scatter, and the margin is only about one standard error of a difference. A random sample of defects was repeated, across some tens of amorphous oxides of In or Sn with various other cations. From each method's conduction edge, 136 levels lay on average 0.53 eV higher in r²SCAN than in the RPA with G₀W₀'s edge, and 0.38 higher in HSE06 (20 and 14% of G₀W₀'s gap). DD-PBE0's and HISS's differed from the RPA's by 2 and 4% of it (root mean squares), though their gaps are 19 and 23% wider. None of those was a one-electron level, or that of a hydroxyl's own search. Shallow forms may ionise in a larger cell. Nothing that this method gives for defects in this film has been checked against measurements. Against six measured amorphous oxides with Sn or Mg, HSE06's gaps were on average 31% too narrow, and HISS's and DD-PBE0's 12 and 15% off (root mean squares). What follows is of the same method in oxides of In, Ga and Zn alone. We found no measured thermodynamic level or formation energy of this defect in an amorphous film, so those and their trends with composition are unchecked. In crystalline ZnO, each method makes the vacancy deep, with no stable +1 charge, as is observed. Its filled level's depth there was 32% (1.0 eV) less than its absorption peak's energy in HSE06, which misses our bar of 0.8 eV, and 9 to 11% less in DD-PBE0 and HISS. With no bar set, 53 neutral vacancies' filled levels in amorphous InGaZnO₄ were compared with the mean optical depths of states in two sorts of transistor, which were put down to vacancies only by comparison with DFT. On average HSE06's were 17 and 31% too shallow, DD-PBE0's 36 and 13% too deep, and HISS's within 15%. HSE06's gap of amorphous InGaZnO₄ is 21% under measured ones, and DD-PBE0's and HISS's are 8 to 9% over."}], "members": [{"member": "In₂O₃, in cells of 150 atoms, cooled at 30 K/ps", "note": "Over 21 of 24 sites, with a standard error of about 0.10.", "r²SCAN": 1.26, "HSE06": 1.28, "DD-PBE0": 1.8, "HISS": 2.36, "HSE06, relaxed": 1.33}, {"member": "In:Mg = 5:1, in cells of 145 atoms, cooled at 30 K/ps", "note": "Over 22 of 24 sites, with a standard error of about 0.16.", "r²SCAN": 2.2, "HSE06": 2.18, "DD-PBE0": 2.84, "HISS": 3.18, "HSE06, relaxed": 2.25}, {"member": "In:Zn = 5:1, in cells of 174 atoms, cooled at 30 K/ps", "note": "Over 27 of 28 sites, with a standard error of about 0.12.", "r²SCAN": 1.79, "HSE06": 1.82, "DD-PBE0": 2.39, "HISS": 2.82, "HSE06, relaxed": 1.89}, {"member": "In:Sc = 5:1, in cells of 150 atoms, cooled at 30 K/ps", "note": "Over 11 of 12 sites, with a standard error of about 0.22.", "r²SCAN": 2.67, "HSE06": 2.69, "DD-PBE0": 3.3, "HISS": 3.68, "HSE06, relaxed": 2.76}, {"member": "In:Y = 5:1, in cells of 150 atoms, cooled at 30 K/ps", "note": "Over 12 of 12 sites, with a standard error of about 0.15.", "r²SCAN": 2.8, "HSE06": 2.85, "DD-PBE0": 3.47, "HISS": 3.83, "HSE06, relaxed": 2.9}, {"member": "In:La = 5:1, in cells of 150 atoms, cooled at 30 K/ps", "note": "Over 12 of 12 sites, with a standard error of about 0.15.", "r²SCAN": 2.8, "HSE06": 2.88, "DD-PBE0": 3.48, "HISS": 3.87}, {"member": "In:Si = 5:1, in cells of 155 atoms, cooled at 30 K/ps", "note": "Over 20 of 24 sites, with a standard error of about 0.18.", "r²SCAN": 2.59, "HSE06": 2.68, "DD-PBE0": 3.51, "HISS": 3.73, "HSE06, relaxed": 2.77}, {"member": "In:Ge = 5:1, in cells of 155 atoms, cooled at 30 K/ps", "note": "Over 23 of 24 sites, with a standard error of about 0.15.", "r²SCAN": 2.16, "HSE06": 2.27, "DD-PBE0": 2.98, "HISS": 3.34, "HSE06, relaxed": 2.34}, {"member": "In:Sn = 5:1, in cells of 155 atoms, cooled at 30 K/ps", "note": "Over 20 of 24 sites, with a standard error of about 0.15.", "r²SCAN": 1.54, "HSE06": 1.56, "DD-PBE0": 2.11, "HISS": 2.65, "HSE06, relaxed": 1.62}, {"member": "In:Ti = 5:1, in cells of 155 atoms, cooled at 30 K/ps", "note": "Over 20 of 24 sites, with a standard error of about 0.11.", "r²SCAN": 2.65, "HSE06": 2.7, "DD-PBE0": 3.28, "HISS": 3.7, "HSE06, relaxed": 2.76}, {"member": "In:Hf = 5:1, in cells of 155 atoms, cooled at 30 K/ps", "note": "Over 23 of 24 sites, with a standard error of about 0.11.", "r²SCAN": 2.56, "HSE06": 2.59, "DD-PBE0": 3.18, "HISS": 3.58, "HSE06, relaxed": 2.65}, {"member": "In:Sb = 5:1, in cells of 160 atoms, cooled at 30 K/ps", "note": "Over 12 of 12 sites, with a standard error of about 0.18.", "r²SCAN": 2.14, "HSE06": 2.24, "DD-PBE0": 2.86, "HISS": 3.39, "HSE06, relaxed": 2.37}, {"member": "In:Nb = 5:1, in cells of 160 atoms, cooled at 30 K/ps", "note": "Over 12 of 12 sites, with a standard error of about 0.12.", "r²SCAN": 2.89, "HSE06": 3.01, "DD-PBE0": 3.6, "HISS": 4.02, "HSE06, relaxed": 3.06}, {"member": "In:Ta = 5:1, in cells of 160 atoms, cooled at 30 K/ps", "note": "Over 12 of 12 sites, with a standard error of about 0.21.", "r²SCAN": 2.58, "HSE06": 2.67, "DD-PBE0": 3.28, "HISS": 3.68, "HSE06, relaxed": 2.74}, {"member": "In:W = 5:1, in cells of 165 atoms, cooled at 30 K/ps", "note": "Over 21 of 24 sites, with a standard error of about 0.13.", "r²SCAN": 3.21, "HSE06": 3.34, "DD-PBE0": 4.06, "HISS": 4.32, "HSE06, relaxed": 3.4}], "agreement": {"margin": 0.31, "all methods": {"on_each_member's_sign": {"agree": 15, "disagree": 0}, "on_each_pair's_order": {"agree": 65, "disagree": 0, "too_close_to_tell": 40}}, "HSE06 against r²SCAN": {"on_each_member's_sign": {"agree": 15, "disagree": 0}, "on_each_pair's_order": {"agree": 73, "disagree": 0, "too_close_to_tell": 32}, "mean_difference": 0.0613, "mean_absolute_difference_as_percent_of_the_mean_size": 2.7, "mean_absolute_difference_in_changes_between_members_as_percent_of_their_mean_size": 8.6}, "DD-PBE0 against r²SCAN": {"on_each_member's_sign": {"agree": 15, "disagree": 0}, "on_each_pair's_order": {"agree": 70, "disagree": 0, "too_close_to_tell": 35}, "mean_difference": 0.687, "mean_absolute_difference_as_percent_of_the_mean_size": 28.7, "mean_absolute_difference_in_changes_between_members_as_percent_of_their_mean_size": 19.6}, "HISS against r²SCAN": {"on_each_member's_sign": {"agree": 15, "disagree": 0}, "on_each_pair's_order": {"agree": 67, "disagree": 0, "too_close_to_tell": 38}, "mean_difference": 1.09, "mean_absolute_difference_as_percent_of_the_mean_size": 45.5, "mean_absolute_difference_in_changes_between_members_as_percent_of_their_mean_size": 13.5}, "HSE06, relaxed against r²SCAN": {"on_each_member's_sign": {"agree": 14, "disagree": 0}, "on_each_pair's_order": {"agree": 64, "disagree": 0, "too_close_to_tell": 27}, "mean_difference": 0.129, "mean_absolute_difference_as_percent_of_the_mean_size": 5.4, "mean_absolute_difference_in_changes_between_members_as_percent_of_their_mean_size": 10.2}}}, {"quantity": "the mean over sites of the formation energy at charge 0, in eV", "methods_and_checks": [{"for": ["In₂O₃, in cells of 150 atoms, cooled at 30 K/ps", "In:Mg = 5:1, in cells of 145 atoms, cooled at 30 K/ps", "In:Sc = 5:1, in cells of 150 atoms, cooled at 30 K/ps", "In:Y = 5:1, in cells of 150 atoms, cooled at 30 K/ps", "In:La = 5:1, in cells of 150 atoms, cooled at 30 K/ps", "In:Si = 5:1, in cells of 155 atoms, cooled at 30 K/ps", "In:Ge = 5:1, in cells of 155 atoms, cooled at 30 K/ps", "In:Sn = 5:1, in cells of 155 atoms, cooled at 30 K/ps", "In:Hf = 5:1, in cells of 155 atoms, cooled at 30 K/ps", "In:Sb = 5:1, in cells of 160 atoms, cooled at 30 K/ps"], "about": "Plane-wave PAW DFT, in periodic amorphous cells of 52 to 72 metal atoms that a learned potential quenched and r²SCAN relaxed. r²SCAN found the structures, and the hybrids are single points there. DD-PBE0 has 1/ε∞ of exact exchange, and HISS is a double range-separated hybrid. \"HSE06, relaxed\" is no single point, but has each structure converged again in HSE06. At each charge DFT relaxed starting structures about the site, and for a full shell that stayed there a learned potential proposed more. The lowest form at the site was taken, which needn't be the lowest in the cell. Where hops were searched, it then settled, step by step, into any lower minimum that it reaches with its electrons kept, either over less than 0.2 eV or, if that minimum is no hop away, by a way no higher than its lowest hop. Values are for the settled form unless they say otherwise. A vacancy lies at that O site of the perfect film which is left over when all O are matched to those by the least movement, so it can move while trapped electrons stay on some of the same metals. An ionised one often settles at another site, and its main level then includes that move. Annealing, which wasn't done, would let an ionised one find lower sites and the glass close up further about it, and so raise its levels. Where no other start held two electrons, some moved metals or an O by 1 to 3 Å to make room for them, and how fast such a form arises is unknown. A formation energy has the Fermi level at the conduction edge, counts O from ½O₂ and H from ½H₂ at rest, and has Kumagai and Oba's correction for a charge's images. A level (q/q′) is the Fermi level at which those charges tie. Levels are counted from the same method's conduction edge in the perfect cell, with its atoms at rest, so a negative one is in the gap and a positive one in the band. A site that has no such form, as one that traps nothing, has no value. Two sites of a cell that give the same values, as where they lead to one form, count once. The methods share their sites, so they can agree on a difference that is only the sites' scatter, and the margin is only about one standard error of a difference. A random sample of defects was repeated, across some tens of amorphous oxides of In or Sn with various other cations. From each method's conduction edge, 136 levels lay on average 0.53 eV higher in r²SCAN than in the RPA with G₀W₀'s edge, and 0.38 higher in HSE06 (20 and 14% of G₀W₀'s gap). DD-PBE0's and HISS's differed from the RPA's by 2 and 4% of it (root mean squares), though their gaps are 19 and 23% wider. None of those was a one-electron level, or that of a hydroxyl's own search. Shallow forms may ionise in a larger cell. Nothing that this method gives for defects in this film has been checked against measurements. Against six measured amorphous oxides with Sn or Mg, HSE06's gaps were on average 31% too narrow, and HISS's and DD-PBE0's 12 and 15% off (root mean squares). What follows is of the same method in oxides of In, Ga and Zn alone. We found no measured thermodynamic level or formation energy of this defect in an amorphous film, so those and their trends with composition are unchecked. In crystalline ZnO, each method makes the vacancy deep, with no stable +1 charge, as is observed. Its filled level's depth there was 32% (1.0 eV) less than its absorption peak's energy in HSE06, which misses our bar of 0.8 eV, and 9 to 11% less in DD-PBE0 and HISS. With no bar set, 53 neutral vacancies' filled levels in amorphous InGaZnO₄ were compared with the mean optical depths of states in two sorts of transistor, which were put down to vacancies only by comparison with DFT. On average HSE06's were 17 and 31% too shallow, DD-PBE0's 36 and 13% too deep, and HISS's within 15%. HSE06's gap of amorphous InGaZnO₄ is 21% under measured ones, and DD-PBE0's and HISS's are 8 to 9% over."}, {"for": ["In:Zn = 5:1, in cells of 174 atoms, cooled at 30 K/ps"], "about": "Plane-wave PAW DFT, in periodic amorphous cells of about 72 metal atoms that a learned potential quenched and r²SCAN relaxed. r²SCAN found the structures, and the hybrids are single points there. DD-PBE0 has 1/ε∞ of exact exchange, and HISS is a double range-separated hybrid. \"HSE06, relaxed\" is no single point, but has each structure converged again in HSE06. At each charge DFT relaxed starting structures about the site, and for a full shell that stayed there a learned potential proposed more. The lowest form at the site was taken, which needn't be the lowest in the cell. Where hops were searched, it then settled, step by step, into any lower minimum that it reaches with its electrons kept, either over less than 0.2 eV or, if that minimum is no hop away, by a way no higher than its lowest hop. Values are for the settled form unless they say otherwise. A vacancy lies at that O site of the perfect film which is left over when all O are matched to those by the least movement, so it can move while trapped electrons stay on some of the same metals. An ionised one often settles at another site, and its main level then includes that move. Annealing, which wasn't done, would let an ionised one find lower sites and the glass close up further about it, and so raise its levels. A formation energy has the Fermi level at the conduction edge, counts O from ½O₂ and H from ½H₂ at rest, and has Kumagai and Oba's correction for a charge's images. A level (q/q′) is the Fermi level at which those charges tie. Levels are counted from the same method's conduction edge in the perfect cell, with its atoms at rest, so a negative one is in the gap and a positive one in the band. A site that has no such form, as one that traps nothing, has no value. Two sites of a cell that give the same values, as where they lead to one form, count once. The methods share their sites, so they can agree on a difference that is only the sites' scatter, and the margin is only about one standard error of a difference. From each method's conduction edge, 29 levels lay on average 0.57 eV higher in r²SCAN than in the RPA with G₀W₀'s edge, and 0.40 higher in HSE06 (19 and 14% of G₀W₀'s gap). DD-PBE0's and HISS's differed from the RPA's by 2 and 5% of it (root mean squares), though their gaps are 17% wider. In a larger sample r²SCAN's offset from the RPA was about 60% greater in Ga₂O₃ than in In-rich films, and HSE06's 35% (from seven and eight levels), so both probably understate a fall in levels with Ga. Shallow forms may ionise in a larger cell, and are commonest in films with little Ga. We found no measured thermodynamic level or formation energy of this defect in an amorphous film, so those and their trends with composition are unchecked. In crystalline ZnO, each method makes the vacancy deep, with no stable +1 charge, as is observed. Its filled level's depth there was 32% (1.0 eV) less than its absorption peak's energy in HSE06, which misses our bar of 0.8 eV, and 9 to 11% less in DD-PBE0 and HISS. With no bar set, 53 neutral vacancies' filled levels in amorphous InGaZnO₄ were compared with the mean optical depths of states in two sorts of transistor, which were put down to vacancies only by comparison with DFT. On average HSE06's were 17 and 31% too shallow, DD-PBE0's 36 and 13% too deep, and HISS's within 15%. HSE06's gap of amorphous InGaZnO₄ is 21% under measured ones, and DD-PBE0's and HISS's are 8 to 9% over."}, {"for": ["In:Ti = 5:1, in cells of 155 atoms, cooled at 30 K/ps"], "about": "Plane-wave PAW DFT, in periodic amorphous cells of 52 to 72 metal atoms that a learned potential quenched and r²SCAN relaxed. r²SCAN found the structures, and the hybrids are single points there. DD-PBE0 has 1/ε∞ of exact exchange, and HISS is a double range-separated hybrid. \"HSE06, relaxed\" is no single point, but has each structure converged again in HSE06. At each charge DFT relaxed starting structures about the site, and for a full shell that stayed there a learned potential proposed more. The lowest form at the site was taken, which needn't be the lowest in the cell. Where hops were searched, it then settled, step by step, into any lower minimum that it reaches with its electrons kept, either over less than 0.2 eV or, if that minimum is no hop away, by a way no higher than its lowest hop. Values are for the settled form unless they say otherwise. No search was made for single electrons on one or two Ti ions, which r²SCAN may not hold. A vacancy lies at that O site of the perfect film which is left over when all O are matched to those by the least movement, so it can move while trapped electrons stay on some of the same metals. An ionised one often settles at another site, and its main level then includes that move. Annealing, which wasn't done, would let an ionised one find lower sites and the glass close up further about it, and so raise its levels. Where no other start held two electrons, some moved metals or an O by 1 to 3 Å to make room for them, and how fast such a form arises is unknown. A formation energy has the Fermi level at the conduction edge, counts O from ½O₂ and H from ½H₂ at rest, and has Kumagai and Oba's correction for a charge's images. A level (q/q′) is the Fermi level at which those charges tie. Levels are counted from the same method's conduction edge in the perfect cell, with its atoms at rest, so a negative one is in the gap and a positive one in the band. A site that has no such form, as one that traps nothing, has no value. Two sites of a cell that give the same values, as where they lead to one form, count once. The methods share their sites, so they can agree on a difference that is only the sites' scatter, and the margin is only about one standard error of a difference. A random sample of defects was repeated, across some tens of amorphous oxides of In or Sn with various other cations. From each method's conduction edge, 136 levels lay on average 0.53 eV higher in r²SCAN than in the RPA with G₀W₀'s edge, and 0.38 higher in HSE06 (20 and 14% of G₀W₀'s gap). DD-PBE0's and HISS's differed from the RPA's by 2 and 4% of it (root mean squares), though their gaps are 19 and 23% wider. None of those was a one-electron level, or that of a hydroxyl's own search. Shallow forms may ionise in a larger cell. Nothing that this method gives for defects in this film has been checked against measurements. Against six measured amorphous oxides with Sn or Mg, HSE06's gaps were on average 31% too narrow, and HISS's and DD-PBE0's 12 and 15% off (root mean squares). What follows is of the same method in oxides of In, Ga and Zn alone. We found no measured thermodynamic level or formation energy of this defect in an amorphous film, so those and their trends with composition are unchecked. In crystalline ZnO, each method makes the vacancy deep, with no stable +1 charge, as is observed. Its filled level's depth there was 32% (1.0 eV) less than its absorption peak's energy in HSE06, which misses our bar of 0.8 eV, and 9 to 11% less in DD-PBE0 and HISS. With no bar set, 53 neutral vacancies' filled levels in amorphous InGaZnO₄ were compared with the mean optical depths of states in two sorts of transistor, which were put down to vacancies only by comparison with DFT. On average HSE06's were 17 and 31% too shallow, DD-PBE0's 36 and 13% too deep, and HISS's within 15%. HSE06's gap of amorphous InGaZnO₄ is 21% under measured ones, and DD-PBE0's and HISS's are 8 to 9% over."}, {"for": ["In:Nb = 5:1, in cells of 160 atoms, cooled at 30 K/ps"], "about": "Plane-wave PAW DFT, in periodic amorphous cells of 52 to 72 metal atoms that a learned potential quenched and r²SCAN relaxed. r²SCAN found the structures, and the hybrids are single points there. DD-PBE0 has 1/ε∞ of exact exchange, and HISS is a double range-separated hybrid. \"HSE06, relaxed\" is no single point, but has each structure converged again in HSE06. At each charge DFT relaxed starting structures about the site, and for a full shell that stayed there a learned potential proposed more. The lowest form at the site was taken, which needn't be the lowest in the cell. Where hops were searched, it then settled, step by step, into any lower minimum that it reaches with its electrons kept, either over less than 0.2 eV or, if that minimum is no hop away, by a way no higher than its lowest hop. Values are for the settled form unless they say otherwise. No search was made for single electrons on one or two Nb ions, which r²SCAN may not hold. A vacancy lies at that O site of the perfect film which is left over when all O are matched to those by the least movement, so it can move while trapped electrons stay on some of the same metals. An ionised one often settles at another site, and its main level then includes that move. Annealing, which wasn't done, would let an ionised one find lower sites and the glass close up further about it, and so raise its levels. Where no other start held two electrons, some moved metals or an O by 1 to 3 Å to make room for them, and how fast such a form arises is unknown. A formation energy has the Fermi level at the conduction edge, counts O from ½O₂ and H from ½H₂ at rest, and has Kumagai and Oba's correction for a charge's images. A level (q/q′) is the Fermi level at which those charges tie. Levels are counted from the same method's conduction edge in the perfect cell, with its atoms at rest, so a negative one is in the gap and a positive one in the band. A site that has no such form, as one that traps nothing, has no value. Two sites of a cell that give the same values, as where they lead to one form, count once. The methods share their sites, so they can agree on a difference that is only the sites' scatter, and the margin is only about one standard error of a difference. A random sample of defects was repeated, across some tens of amorphous oxides of In or Sn with various other cations. From each method's conduction edge, 136 levels lay on average 0.53 eV higher in r²SCAN than in the RPA with G₀W₀'s edge, and 0.38 higher in HSE06 (20 and 14% of G₀W₀'s gap). DD-PBE0's and HISS's differed from the RPA's by 2 and 4% of it (root mean squares), though their gaps are 19 and 23% wider. None of those was a one-electron level, or that of a hydroxyl's own search. Shallow forms may ionise in a larger cell. Nothing that this method gives for defects in this film has been checked against measurements. Against six measured amorphous oxides with Sn or Mg, HSE06's gaps were on average 31% too narrow, and HISS's and DD-PBE0's 12 and 15% off (root mean squares). What follows is of the same method in oxides of In, Ga and Zn alone. We found no measured thermodynamic level or formation energy of this defect in an amorphous film, so those and their trends with composition are unchecked. In crystalline ZnO, each method makes the vacancy deep, with no stable +1 charge, as is observed. Its filled level's depth there was 32% (1.0 eV) less than its absorption peak's energy in HSE06, which misses our bar of 0.8 eV, and 9 to 11% less in DD-PBE0 and HISS. With no bar set, 53 neutral vacancies' filled levels in amorphous InGaZnO₄ were compared with the mean optical depths of states in two sorts of transistor, which were put down to vacancies only by comparison with DFT. On average HSE06's were 17 and 31% too shallow, DD-PBE0's 36 and 13% too deep, and HISS's within 15%. HSE06's gap of amorphous InGaZnO₄ is 21% under measured ones, and DD-PBE0's and HISS's are 8 to 9% over."}, {"for": ["In:Ta = 5:1, in cells of 160 atoms, cooled at 30 K/ps"], "about": "Plane-wave PAW DFT, in periodic amorphous cells of 52 to 72 metal atoms that a learned potential quenched and r²SCAN relaxed. r²SCAN found the structures, and the hybrids are single points there. DD-PBE0 has 1/ε∞ of exact exchange, and HISS is a double range-separated hybrid. \"HSE06, relaxed\" is no single point, but has each structure converged again in HSE06. At each charge DFT relaxed starting structures about the site, and for a full shell that stayed there a learned potential proposed more. The lowest form at the site was taken, which needn't be the lowest in the cell. Where hops were searched, it then settled, step by step, into any lower minimum that it reaches with its electrons kept, either over less than 0.2 eV or, if that minimum is no hop away, by a way no higher than its lowest hop. Values are for the settled form unless they say otherwise. No search was made for single electrons on one or two Ta ions, which r²SCAN may not hold. A vacancy lies at that O site of the perfect film which is left over when all O are matched to those by the least movement, so it can move while trapped electrons stay on some of the same metals. An ionised one often settles at another site, and its main level then includes that move. Annealing, which wasn't done, would let an ionised one find lower sites and the glass close up further about it, and so raise its levels. Where no other start held two electrons, some moved metals or an O by 1 to 3 Å to make room for them, and how fast such a form arises is unknown. A formation energy has the Fermi level at the conduction edge, counts O from ½O₂ and H from ½H₂ at rest, and has Kumagai and Oba's correction for a charge's images. A level (q/q′) is the Fermi level at which those charges tie. Levels are counted from the same method's conduction edge in the perfect cell, with its atoms at rest, so a negative one is in the gap and a positive one in the band. A site that has no such form, as one that traps nothing, has no value. Two sites of a cell that give the same values, as where they lead to one form, count once. The methods share their sites, so they can agree on a difference that is only the sites' scatter, and the margin is only about one standard error of a difference. A random sample of defects was repeated, across some tens of amorphous oxides of In or Sn with various other cations. From each method's conduction edge, 136 levels lay on average 0.53 eV higher in r²SCAN than in the RPA with G₀W₀'s edge, and 0.38 higher in HSE06 (20 and 14% of G₀W₀'s gap). DD-PBE0's and HISS's differed from the RPA's by 2 and 4% of it (root mean squares), though their gaps are 19 and 23% wider. None of those was a one-electron level, or that of a hydroxyl's own search. Shallow forms may ionise in a larger cell. Nothing that this method gives for defects in this film has been checked against measurements. Against six measured amorphous oxides with Sn or Mg, HSE06's gaps were on average 31% too narrow, and HISS's and DD-PBE0's 12 and 15% off (root mean squares). What follows is of the same method in oxides of In, Ga and Zn alone. We found no measured thermodynamic level or formation energy of this defect in an amorphous film, so those and their trends with composition are unchecked. In crystalline ZnO, each method makes the vacancy deep, with no stable +1 charge, as is observed. Its filled level's depth there was 32% (1.0 eV) less than its absorption peak's energy in HSE06, which misses our bar of 0.8 eV, and 9 to 11% less in DD-PBE0 and HISS. With no bar set, 53 neutral vacancies' filled levels in amorphous InGaZnO₄ were compared with the mean optical depths of states in two sorts of transistor, which were put down to vacancies only by comparison with DFT. On average HSE06's were 17 and 31% too shallow, DD-PBE0's 36 and 13% too deep, and HISS's within 15%. HSE06's gap of amorphous InGaZnO₄ is 21% under measured ones, and DD-PBE0's and HISS's are 8 to 9% over."}, {"for": ["In:W = 5:1, in cells of 165 atoms, cooled at 30 K/ps"], "about": "Plane-wave PAW DFT, in periodic amorphous cells of 52 to 72 metal atoms that a learned potential quenched and r²SCAN relaxed. r²SCAN found the structures, and the hybrids are single points there. DD-PBE0 has 1/ε∞ of exact exchange, and HISS is a double range-separated hybrid. \"HSE06, relaxed\" is no single point, but has each structure converged again in HSE06. At each charge DFT relaxed starting structures about the site, and for a full shell that stayed there a learned potential proposed more. The lowest form at the site was taken, which needn't be the lowest in the cell. Where hops were searched, it then settled, step by step, into any lower minimum that it reaches with its electrons kept, either over less than 0.2 eV or, if that minimum is no hop away, by a way no higher than its lowest hop. Values are for the settled form unless they say otherwise. No search was made for single electrons on one or two W ions, which r²SCAN may not hold. A vacancy lies at that O site of the perfect film which is left over when all O are matched to those by the least movement, so it can move while trapped electrons stay on some of the same metals. An ionised one often settles at another site, and its main level then includes that move. Annealing, which wasn't done, would let an ionised one find lower sites and the glass close up further about it, and so raise its levels. Where no other start held two electrons, some moved metals or an O by 1 to 3 Å to make room for them, and how fast such a form arises is unknown. A formation energy has the Fermi level at the conduction edge, counts O from ½O₂ and H from ½H₂ at rest, and has Kumagai and Oba's correction for a charge's images. A level (q/q′) is the Fermi level at which those charges tie. Levels are counted from the same method's conduction edge in the perfect cell, with its atoms at rest, so a negative one is in the gap and a positive one in the band. A site that has no such form, as one that traps nothing, has no value. Two sites of a cell that give the same values, as where they lead to one form, count once. The methods share their sites, so they can agree on a difference that is only the sites' scatter, and the margin is only about one standard error of a difference. A random sample of defects was repeated, across some tens of amorphous oxides of In or Sn with various other cations. From each method's conduction edge, 136 levels lay on average 0.53 eV higher in r²SCAN than in the RPA with G₀W₀'s edge, and 0.38 higher in HSE06 (20 and 14% of G₀W₀'s gap). DD-PBE0's and HISS's differed from the RPA's by 2 and 4% of it (root mean squares), though their gaps are 19 and 23% wider. None of those was a one-electron level, or that of a hydroxyl's own search. Shallow forms may ionise in a larger cell. Nothing that this method gives for defects in this film has been checked against measurements. Against six measured amorphous oxides with Sn or Mg, HSE06's gaps were on average 31% too narrow, and HISS's and DD-PBE0's 12 and 15% off (root mean squares). What follows is of the same method in oxides of In, Ga and Zn alone. We found no measured thermodynamic level or formation energy of this defect in an amorphous film, so those and their trends with composition are unchecked. In crystalline ZnO, each method makes the vacancy deep, with no stable +1 charge, as is observed. Its filled level's depth there was 32% (1.0 eV) less than its absorption peak's energy in HSE06, which misses our bar of 0.8 eV, and 9 to 11% less in DD-PBE0 and HISS. With no bar set, 53 neutral vacancies' filled levels in amorphous InGaZnO₄ were compared with the mean optical depths of states in two sorts of transistor, which were put down to vacancies only by comparison with DFT. On average HSE06's were 17 and 31% too shallow, DD-PBE0's 36 and 13% too deep, and HISS's within 15%. HSE06's gap of amorphous InGaZnO₄ is 21% under measured ones, and DD-PBE0's and HISS's are 8 to 9% over."}], "members": [{"member": "In₂O₃, in cells of 150 atoms, cooled at 30 K/ps", "note": "Over 16 of 24 sites, with a standard error of about 0.07. At 12 of those 16 sites it rests on a form that is shallow in r²SCAN, with a filled level over the conduction edge or within 0.3 eV of it, and half or more of such forms ionised in a larger cell of an In–Ga–Zn oxide.", "r²SCAN": 3.31, "HSE06": 3.04, "DD-PBE0": 3.05, "HISS": 3.5, "HSE06, relaxed": 3.03}, {"member": "In:Mg = 5:1, in cells of 145 atoms, cooled at 30 K/ps", "note": "Over 20 of 24 sites, with a standard error of about 0.09. At 11 of those 20 sites it rests on a form that is shallow in r²SCAN, with a filled level over the conduction edge or within 0.3 eV of it, and half or more of such forms ionised in a larger cell of an In–Ga–Zn oxide.", "r²SCAN": 3.53, "HSE06": 3.29, "DD-PBE0": 3.33, "HISS": 3.79, "HSE06, relaxed": 3.28}, {"member": "In:Zn = 5:1, in cells of 174 atoms, cooled at 30 K/ps", "note": "Over 19 of 28 sites, with a standard error of about 0.13. At 1 of the film's sites the form at charge 0 lies over 1 eV above another trap that its search found, and such sites raise the mean. At 11 of those 19 sites it rests on a form that is shallow in r²SCAN, with a filled level over the conduction edge or within 0.3 eV of it, and half or more of such forms ionised in a larger cell.", "r²SCAN": 3.35, "HSE06": 3.16, "DD-PBE0": 3.17, "HISS": 3.67, "HSE06, relaxed": 3.15}, {"member": "In:Sc = 5:1, in cells of 150 atoms, cooled at 30 K/ps", "note": "Over 10 of 12 sites, with a standard error of about 0.21. At 1 of the film's sites the form at charge 0 lies over 1 eV above another trap that its search found, and such sites raise the mean.", "r²SCAN": 3.83, "HSE06": 3.59, "DD-PBE0": 3.6, "HISS": 4.08, "HSE06, relaxed": 3.58}, {"member": "In:Y = 5:1, in cells of 150 atoms, cooled at 30 K/ps", "note": "Over 11 of 12 sites, with a standard error of about 0.31. At 1 of the film's sites the form at charge 0 lies over 1 eV above another trap that its search found, and such sites raise the mean. At 1 of those 11 sites it rests on a form that is shallow in r²SCAN, with a filled level over the conduction edge or within 0.3 eV of it, and half or more of such forms ionised in a larger cell of an In–Ga–Zn oxide.", "r²SCAN": 3.85, "HSE06": 3.6, "DD-PBE0": 3.62, "HISS": 4.08}, {"member": "In:La = 5:1, in cells of 150 atoms, cooled at 30 K/ps", "note": "Over 12 of 12 sites, with a standard error of about 0.24. At 2 of the film's sites the form at charge 0 lies over 1 eV above another trap that its search found, and such sites raise the mean. At 2 of those 12 sites it rests on a form that is shallow in r²SCAN, with a filled level over the conduction edge or within 0.3 eV of it, and half or more of such forms ionised in a larger cell of an In–Ga–Zn oxide.", "r²SCAN": 3.93, "HSE06": 3.68, "DD-PBE0": 3.7, "HISS": 4.16, "HSE06, relaxed": 3.67}, {"member": "In:Si = 5:1, in cells of 155 atoms, cooled at 30 K/ps", "note": "Over 22 of 24 sites, with a standard error of about 0.14. At 5 of those 22 sites it rests on a form that is shallow in r²SCAN, with a filled level over the conduction edge or within 0.3 eV of it, and half or more of such forms ionised in a larger cell of an In–Ga–Zn oxide.", "r²SCAN": 3.98, "HSE06": 3.76, "DD-PBE0": 3.83, "HISS": 4.25, "HSE06, relaxed": 3.76}, {"member": "In:Ge = 5:1, in cells of 155 atoms, cooled at 30 K/ps", "note": "Over 22 of 24 sites, with a standard error of about 0.09. At 1 of the film's sites the form at charge 0 lies over 1 eV above another trap that its search found, and such sites raise the mean. At 6 of those 22 sites it rests on a form that is shallow in r²SCAN, with a filled level over the conduction edge or within 0.3 eV of it, and half or more of such forms ionised in a larger cell of an In–Ga–Zn oxide.", "r²SCAN": 3.24, "HSE06": 3.04, "DD-PBE0": 3.08, "HISS": 3.5, "HSE06, relaxed": 3.03}, {"member": "In:Sn = 5:1, in cells of 155 atoms, cooled at 30 K/ps", "note": "Over 17 of 24 sites, with a standard error of about 0.19. At 4 of the film's sites the form at charge 0 lies over 1 eV above another trap that its search found, and such sites raise the mean. At 11 of those 17 sites it rests on a form that is shallow in r²SCAN, with a filled level over the conduction edge or within 0.3 eV of it, and half or more of such forms ionised in a larger cell of an In–Ga–Zn oxide.", "r²SCAN": 3.51, "HSE06": 3.31, "DD-PBE0": 3.31, "HISS": 3.82, "HSE06, relaxed": 3.29}, {"member": "In:Ti = 5:1, in cells of 155 atoms, cooled at 30 K/ps", "note": "Over 18 of 24 sites, with a standard error of about 0.15. At 2 of those 18 sites it rests on a form that is shallow in r²SCAN, with a filled level over the conduction edge or within 0.3 eV of it, and half or more of such forms ionised in a larger cell of an In–Ga–Zn oxide.", "r²SCAN": 3.66, "HSE06": 3.41, "DD-PBE0": 3.41, "HISS": 3.88, "HSE06, relaxed": 3.39}, {"member": "In:Hf = 5:1, in cells of 155 atoms, cooled at 30 K/ps", "note": "Over 19 of 24 sites, with a standard error of about 0.11. At 4 of those 19 sites it rests on a form that is shallow in r²SCAN, with a filled level over the conduction edge or within 0.3 eV of it, and half or more of such forms ionised in a larger cell of an In–Ga–Zn oxide.", "r²SCAN": 3.72, "HSE06": 3.43, "DD-PBE0": 3.45, "HISS": 3.88, "HSE06, relaxed": 3.42}, {"member": "In:Sb = 5:1, in cells of 160 atoms, cooled at 30 K/ps", "note": "Over 11 of 12 sites, with a standard error of about 0.17. At 2 of the film's sites the form at charge 0 lies over 1 eV above another trap that its search found, and such sites raise the mean. At 3 of those 11 sites it rests on a form that is shallow in r²SCAN, with a filled level over the conduction edge or within 0.3 eV of it, and half or more of such forms ionised in a larger cell of an In–Ga–Zn oxide.", "r²SCAN": 3.35, "HSE06": 3.14, "DD-PBE0": 3.16, "HISS": 3.59, "HSE06, relaxed": 3.14}, {"member": "In:Nb = 5:1, in cells of 160 atoms, cooled at 30 K/ps", "note": "Over 12 of 12 sites, with a standard error of about 0.19. At 2 of the film's sites the form at charge 0 lies over 1 eV above another trap that its search found, and such sites raise the mean. At 1 of those 12 sites it rests on a form that is shallow in r²SCAN, with a filled level over the conduction edge or within 0.3 eV of it, and half or more of such forms ionised in a larger cell of an In–Ga–Zn oxide.", "r²SCAN": 3.78, "HSE06": 3.56, "DD-PBE0": 3.56, "HISS": 4.04}, {"member": "In:Ta = 5:1, in cells of 160 atoms, cooled at 30 K/ps", "note": "Over 11 of 12 sites, with a standard error of about 0.18. At 1 of the film's sites the form at charge 0 lies over 1 eV above another trap that its search found, and such sites raise the mean. At 1 of those 11 sites it rests on a form that is shallow in r²SCAN, with a filled level over the conduction edge or within 0.3 eV of it, and half or more of such forms ionised in a larger cell of an In–Ga–Zn oxide.", "r²SCAN": 3.6, "HSE06": 3.39, "DD-PBE0": 3.39, "HISS": 3.87, "HSE06, relaxed": 3.38}, {"member": "In:W = 5:1, in cells of 165 atoms, cooled at 30 K/ps", "note": "Over 23 of 24 sites, with a standard error of about 0.17. At 2 of the film's sites the form at charge 0 lies over 1 eV above another trap that its search found, and such sites raise the mean.", "r²SCAN": 3.75, "HSE06": 3.52, "DD-PBE0": 3.55, "HISS": 3.97, "HSE06, relaxed": 3.51}], "agreement": {"margin": 0.43, "all methods": {"on_each_member's_sign": {"agree": 15, "disagree": 0}, "on_each_pair's_order": {"agree": 19, "disagree": 0, "too_close_to_tell": 86}}, "HSE06 against r²SCAN": {"on_each_member's_sign": {"agree": 15, "disagree": 0}, "on_each_pair's_order": {"agree": 21, "disagree": 0, "too_close_to_tell": 84}, "mean_difference": -0.231, "mean_absolute_difference_as_percent_of_the_mean_size": 6.4, "mean_absolute_difference_in_changes_between_members_as_percent_of_their_mean_size": null}, "DD-PBE0 against r²SCAN": {"on_each_member's_sign": {"agree": 15, "disagree": 0}, "on_each_pair's_order": {"agree": 21, "disagree": 0, "too_close_to_tell": 84}, "mean_difference": -0.212, "mean_absolute_difference_as_percent_of_the_mean_size": 5.8, "mean_absolute_difference_in_changes_between_members_as_percent_of_their_mean_size": null}, "HISS against r²SCAN": {"on_each_member's_sign": {"agree": 15, "disagree": 0}, "on_each_pair's_order": {"agree": 19, "disagree": 0, "too_close_to_tell": 86}, "mean_difference": 0.246, "mean_absolute_difference_as_percent_of_the_mean_size": 6.8, "mean_absolute_difference_in_changes_between_members_as_percent_of_their_mean_size": null}, "HSE06, relaxed against r²SCAN": {"on_each_member's_sign": {"agree": 13, "disagree": 0}, "on_each_pair's_order": {"agree": 15, "disagree": 0, "too_close_to_tell": 63}, "mean_difference": -0.241, "mean_absolute_difference_as_percent_of_the_mean_size": 6.7, "mean_absolute_difference_in_changes_between_members_as_percent_of_their_mean_size": null}}}, {"quantity": "the mean over sites of the trapped electrons' Kohn–Sham level, where it's the highest filled one, at charge 0, from the conduction edge, in eV", "methods_and_checks": [{"for": ["In₂O₃, in cells of 150 atoms, cooled at 30 K/ps", "In:Mg = 5:1, in cells of 145 atoms, cooled at 30 K/ps", "In:Sc = 5:1, in cells of 150 atoms, cooled at 30 K/ps", "In:Y = 5:1, in cells of 150 atoms, cooled at 30 K/ps", "In:La = 5:1, in cells of 150 atoms, cooled at 30 K/ps", "In:Si = 5:1, in cells of 155 atoms, cooled at 30 K/ps", "In:Ge = 5:1, in cells of 155 atoms, cooled at 30 K/ps", "In:Sn = 5:1, in cells of 155 atoms, cooled at 30 K/ps", "In:Hf = 5:1, in cells of 155 atoms, cooled at 30 K/ps", "In:Sb = 5:1, in cells of 160 atoms, cooled at 30 K/ps"], "about": "Plane-wave PAW DFT, in periodic amorphous cells of 52 to 72 metal atoms that a learned potential quenched and r²SCAN relaxed. r²SCAN found the structures, and the hybrids are single points there. DD-PBE0 has 1/ε∞ of exact exchange, and HISS is a double range-separated hybrid. \"HSE06, relaxed\" is no single point, but has each structure converged again in HSE06. At each charge DFT relaxed starting structures about the site, and for a full shell that stayed there a learned potential proposed more. The lowest form at the site was taken, which needn't be the lowest in the cell. Where hops were searched, it then settled, step by step, into any lower minimum that it reaches with its electrons kept, either over less than 0.2 eV or, if that minimum is no hop away, by a way no higher than its lowest hop. Values are for the settled form unless they say otherwise. A vacancy lies at that O site of the perfect film which is left over when all O are matched to those by the least movement, so it can move while trapped electrons stay on some of the same metals. An ionised one often settles at another site, and its main level then includes that move. Annealing, which wasn't done, would let an ionised one find lower sites and the glass close up further about it, and so raise its levels. Where no other start held two electrons, some moved metals or an O by 1 to 3 Å to make room for them, and how fast such a form arises is unknown. A formation energy has the Fermi level at the conduction edge, counts O from ½O₂ and H from ½H₂ at rest, and has Kumagai and Oba's correction for a charge's images. A level (q/q′) is the Fermi level at which those charges tie. Levels are counted from the same method's conduction edge in the perfect cell, with its atoms at rest, so a negative one is in the gap and a positive one in the band. A site that has no such form, as one that traps nothing, has no value. Two sites of a cell that give the same values, as where they lead to one form, count once. The methods share their sites, so they can agree on a difference that is only the sites' scatter, and the margin is only about one standard error of a difference. A random sample of defects was repeated, across some tens of amorphous oxides of In or Sn with various other cations. From each method's conduction edge, 136 levels lay on average 0.53 eV higher in r²SCAN than in the RPA with G₀W₀'s edge, and 0.38 higher in HSE06 (20 and 14% of G₀W₀'s gap). DD-PBE0's and HISS's differed from the RPA's by 2 and 4% of it (root mean squares), though their gaps are 19 and 23% wider. None of those was a one-electron level, or that of a hydroxyl's own search. Shallow forms may ionise in a larger cell. Nothing that this method gives for defects in this film has been checked against measurements. Against six measured amorphous oxides with Sn or Mg, HSE06's gaps were on average 31% too narrow, and HISS's and DD-PBE0's 12 and 15% off (root mean squares). What follows is of the same method in oxides of In, Ga and Zn alone. We found no measured thermodynamic level or formation energy of this defect in an amorphous film, so those and their trends with composition are unchecked. In crystalline ZnO, each method makes the vacancy deep, with no stable +1 charge, as is observed. Its filled level's depth there was 32% (1.0 eV) less than its absorption peak's energy in HSE06, which misses our bar of 0.8 eV, and 9 to 11% less in DD-PBE0 and HISS. With no bar set, 53 neutral vacancies' filled levels in amorphous InGaZnO₄ were compared with the mean optical depths of states in two sorts of transistor, which were put down to vacancies only by comparison with DFT. On average HSE06's were 17 and 31% too shallow, DD-PBE0's 36 and 13% too deep, and HISS's within 15%. HSE06's gap of amorphous InGaZnO₄ is 21% under measured ones, and DD-PBE0's and HISS's are 8 to 9% over."}, {"for": ["In:Zn = 5:1, in cells of 174 atoms, cooled at 30 K/ps"], "about": "Plane-wave PAW DFT, in periodic amorphous cells of about 72 metal atoms that a learned potential quenched and r²SCAN relaxed. r²SCAN found the structures, and the hybrids are single points there. DD-PBE0 has 1/ε∞ of exact exchange, and HISS is a double range-separated hybrid. \"HSE06, relaxed\" is no single point, but has each structure converged again in HSE06. At each charge DFT relaxed starting structures about the site, and for a full shell that stayed there a learned potential proposed more. The lowest form at the site was taken, which needn't be the lowest in the cell. Where hops were searched, it then settled, step by step, into any lower minimum that it reaches with its electrons kept, either over less than 0.2 eV or, if that minimum is no hop away, by a way no higher than its lowest hop. Values are for the settled form unless they say otherwise. A vacancy lies at that O site of the perfect film which is left over when all O are matched to those by the least movement, so it can move while trapped electrons stay on some of the same metals. An ionised one often settles at another site, and its main level then includes that move. Annealing, which wasn't done, would let an ionised one find lower sites and the glass close up further about it, and so raise its levels. A formation energy has the Fermi level at the conduction edge, counts O from ½O₂ and H from ½H₂ at rest, and has Kumagai and Oba's correction for a charge's images. A level (q/q′) is the Fermi level at which those charges tie. Levels are counted from the same method's conduction edge in the perfect cell, with its atoms at rest, so a negative one is in the gap and a positive one in the band. A site that has no such form, as one that traps nothing, has no value. Two sites of a cell that give the same values, as where they lead to one form, count once. The methods share their sites, so they can agree on a difference that is only the sites' scatter, and the margin is only about one standard error of a difference. From each method's conduction edge, 29 levels lay on average 0.57 eV higher in r²SCAN than in the RPA with G₀W₀'s edge, and 0.40 higher in HSE06 (19 and 14% of G₀W₀'s gap). DD-PBE0's and HISS's differed from the RPA's by 2 and 5% of it (root mean squares), though their gaps are 17% wider. In a larger sample r²SCAN's offset from the RPA was about 60% greater in Ga₂O₃ than in In-rich films, and HSE06's 35% (from seven and eight levels), so both probably understate a fall in levels with Ga. Shallow forms may ionise in a larger cell, and are commonest in films with little Ga. We found no measured thermodynamic level or formation energy of this defect in an amorphous film, so those and their trends with composition are unchecked. In crystalline ZnO, each method makes the vacancy deep, with no stable +1 charge, as is observed. Its filled level's depth there was 32% (1.0 eV) less than its absorption peak's energy in HSE06, which misses our bar of 0.8 eV, and 9 to 11% less in DD-PBE0 and HISS. With no bar set, 53 neutral vacancies' filled levels in amorphous InGaZnO₄ were compared with the mean optical depths of states in two sorts of transistor, which were put down to vacancies only by comparison with DFT. On average HSE06's were 17 and 31% too shallow, DD-PBE0's 36 and 13% too deep, and HISS's within 15%. HSE06's gap of amorphous InGaZnO₄ is 21% under measured ones, and DD-PBE0's and HISS's are 8 to 9% over."}, {"for": ["In:Ti = 5:1, in cells of 155 atoms, cooled at 30 K/ps"], "about": "Plane-wave PAW DFT, in periodic amorphous cells of 52 to 72 metal atoms that a learned potential quenched and r²SCAN relaxed. r²SCAN found the structures, and the hybrids are single points there. DD-PBE0 has 1/ε∞ of exact exchange, and HISS is a double range-separated hybrid. \"HSE06, relaxed\" is no single point, but has each structure converged again in HSE06. At each charge DFT relaxed starting structures about the site, and for a full shell that stayed there a learned potential proposed more. The lowest form at the site was taken, which needn't be the lowest in the cell. Where hops were searched, it then settled, step by step, into any lower minimum that it reaches with its electrons kept, either over less than 0.2 eV or, if that minimum is no hop away, by a way no higher than its lowest hop. Values are for the settled form unless they say otherwise. No search was made for single electrons on one or two Ti ions, which r²SCAN may not hold. A vacancy lies at that O site of the perfect film which is left over when all O are matched to those by the least movement, so it can move while trapped electrons stay on some of the same metals. An ionised one often settles at another site, and its main level then includes that move. Annealing, which wasn't done, would let an ionised one find lower sites and the glass close up further about it, and so raise its levels. Where no other start held two electrons, some moved metals or an O by 1 to 3 Å to make room for them, and how fast such a form arises is unknown. A formation energy has the Fermi level at the conduction edge, counts O from ½O₂ and H from ½H₂ at rest, and has Kumagai and Oba's correction for a charge's images. A level (q/q′) is the Fermi level at which those charges tie. Levels are counted from the same method's conduction edge in the perfect cell, with its atoms at rest, so a negative one is in the gap and a positive one in the band. A site that has no such form, as one that traps nothing, has no value. Two sites of a cell that give the same values, as where they lead to one form, count once. The methods share their sites, so they can agree on a difference that is only the sites' scatter, and the margin is only about one standard error of a difference. A random sample of defects was repeated, across some tens of amorphous oxides of In or Sn with various other cations. From each method's conduction edge, 136 levels lay on average 0.53 eV higher in r²SCAN than in the RPA with G₀W₀'s edge, and 0.38 higher in HSE06 (20 and 14% of G₀W₀'s gap). DD-PBE0's and HISS's differed from the RPA's by 2 and 4% of it (root mean squares), though their gaps are 19 and 23% wider. None of those was a one-electron level, or that of a hydroxyl's own search. Shallow forms may ionise in a larger cell. Nothing that this method gives for defects in this film has been checked against measurements. Against six measured amorphous oxides with Sn or Mg, HSE06's gaps were on average 31% too narrow, and HISS's and DD-PBE0's 12 and 15% off (root mean squares). What follows is of the same method in oxides of In, Ga and Zn alone. We found no measured thermodynamic level or formation energy of this defect in an amorphous film, so those and their trends with composition are unchecked. In crystalline ZnO, each method makes the vacancy deep, with no stable +1 charge, as is observed. Its filled level's depth there was 32% (1.0 eV) less than its absorption peak's energy in HSE06, which misses our bar of 0.8 eV, and 9 to 11% less in DD-PBE0 and HISS. With no bar set, 53 neutral vacancies' filled levels in amorphous InGaZnO₄ were compared with the mean optical depths of states in two sorts of transistor, which were put down to vacancies only by comparison with DFT. On average HSE06's were 17 and 31% too shallow, DD-PBE0's 36 and 13% too deep, and HISS's within 15%. HSE06's gap of amorphous InGaZnO₄ is 21% under measured ones, and DD-PBE0's and HISS's are 8 to 9% over."}, {"for": ["In:Nb = 5:1, in cells of 160 atoms, cooled at 30 K/ps"], "about": "Plane-wave PAW DFT, in periodic amorphous cells of 52 to 72 metal atoms that a learned potential quenched and r²SCAN relaxed. r²SCAN found the structures, and the hybrids are single points there. DD-PBE0 has 1/ε∞ of exact exchange, and HISS is a double range-separated hybrid. \"HSE06, relaxed\" is no single point, but has each structure converged again in HSE06. At each charge DFT relaxed starting structures about the site, and for a full shell that stayed there a learned potential proposed more. The lowest form at the site was taken, which needn't be the lowest in the cell. Where hops were searched, it then settled, step by step, into any lower minimum that it reaches with its electrons kept, either over less than 0.2 eV or, if that minimum is no hop away, by a way no higher than its lowest hop. Values are for the settled form unless they say otherwise. No search was made for single electrons on one or two Nb ions, which r²SCAN may not hold. A vacancy lies at that O site of the perfect film which is left over when all O are matched to those by the least movement, so it can move while trapped electrons stay on some of the same metals. An ionised one often settles at another site, and its main level then includes that move. Annealing, which wasn't done, would let an ionised one find lower sites and the glass close up further about it, and so raise its levels. Where no other start held two electrons, some moved metals or an O by 1 to 3 Å to make room for them, and how fast such a form arises is unknown. A formation energy has the Fermi level at the conduction edge, counts O from ½O₂ and H from ½H₂ at rest, and has Kumagai and Oba's correction for a charge's images. A level (q/q′) is the Fermi level at which those charges tie. Levels are counted from the same method's conduction edge in the perfect cell, with its atoms at rest, so a negative one is in the gap and a positive one in the band. A site that has no such form, as one that traps nothing, has no value. Two sites of a cell that give the same values, as where they lead to one form, count once. The methods share their sites, so they can agree on a difference that is only the sites' scatter, and the margin is only about one standard error of a difference. A random sample of defects was repeated, across some tens of amorphous oxides of In or Sn with various other cations. From each method's conduction edge, 136 levels lay on average 0.53 eV higher in r²SCAN than in the RPA with G₀W₀'s edge, and 0.38 higher in HSE06 (20 and 14% of G₀W₀'s gap). DD-PBE0's and HISS's differed from the RPA's by 2 and 4% of it (root mean squares), though their gaps are 19 and 23% wider. None of those was a one-electron level, or that of a hydroxyl's own search. Shallow forms may ionise in a larger cell. Nothing that this method gives for defects in this film has been checked against measurements. Against six measured amorphous oxides with Sn or Mg, HSE06's gaps were on average 31% too narrow, and HISS's and DD-PBE0's 12 and 15% off (root mean squares). What follows is of the same method in oxides of In, Ga and Zn alone. We found no measured thermodynamic level or formation energy of this defect in an amorphous film, so those and their trends with composition are unchecked. In crystalline ZnO, each method makes the vacancy deep, with no stable +1 charge, as is observed. Its filled level's depth there was 32% (1.0 eV) less than its absorption peak's energy in HSE06, which misses our bar of 0.8 eV, and 9 to 11% less in DD-PBE0 and HISS. With no bar set, 53 neutral vacancies' filled levels in amorphous InGaZnO₄ were compared with the mean optical depths of states in two sorts of transistor, which were put down to vacancies only by comparison with DFT. On average HSE06's were 17 and 31% too shallow, DD-PBE0's 36 and 13% too deep, and HISS's within 15%. HSE06's gap of amorphous InGaZnO₄ is 21% under measured ones, and DD-PBE0's and HISS's are 8 to 9% over."}, {"for": ["In:Ta = 5:1, in cells of 160 atoms, cooled at 30 K/ps"], "about": "Plane-wave PAW DFT, in periodic amorphous cells of 52 to 72 metal atoms that a learned potential quenched and r²SCAN relaxed. r²SCAN found the structures, and the hybrids are single points there. DD-PBE0 has 1/ε∞ of exact exchange, and HISS is a double range-separated hybrid. \"HSE06, relaxed\" is no single point, but has each structure converged again in HSE06. At each charge DFT relaxed starting structures about the site, and for a full shell that stayed there a learned potential proposed more. The lowest form at the site was taken, which needn't be the lowest in the cell. Where hops were searched, it then settled, step by step, into any lower minimum that it reaches with its electrons kept, either over less than 0.2 eV or, if that minimum is no hop away, by a way no higher than its lowest hop. Values are for the settled form unless they say otherwise. No search was made for single electrons on one or two Ta ions, which r²SCAN may not hold. A vacancy lies at that O site of the perfect film which is left over when all O are matched to those by the least movement, so it can move while trapped electrons stay on some of the same metals. An ionised one often settles at another site, and its main level then includes that move. Annealing, which wasn't done, would let an ionised one find lower sites and the glass close up further about it, and so raise its levels. Where no other start held two electrons, some moved metals or an O by 1 to 3 Å to make room for them, and how fast such a form arises is unknown. A formation energy has the Fermi level at the conduction edge, counts O from ½O₂ and H from ½H₂ at rest, and has Kumagai and Oba's correction for a charge's images. A level (q/q′) is the Fermi level at which those charges tie. Levels are counted from the same method's conduction edge in the perfect cell, with its atoms at rest, so a negative one is in the gap and a positive one in the band. A site that has no such form, as one that traps nothing, has no value. Two sites of a cell that give the same values, as where they lead to one form, count once. The methods share their sites, so they can agree on a difference that is only the sites' scatter, and the margin is only about one standard error of a difference. A random sample of defects was repeated, across some tens of amorphous oxides of In or Sn with various other cations. From each method's conduction edge, 136 levels lay on average 0.53 eV higher in r²SCAN than in the RPA with G₀W₀'s edge, and 0.38 higher in HSE06 (20 and 14% of G₀W₀'s gap). DD-PBE0's and HISS's differed from the RPA's by 2 and 4% of it (root mean squares), though their gaps are 19 and 23% wider. None of those was a one-electron level, or that of a hydroxyl's own search. Shallow forms may ionise in a larger cell. Nothing that this method gives for defects in this film has been checked against measurements. Against six measured amorphous oxides with Sn or Mg, HSE06's gaps were on average 31% too narrow, and HISS's and DD-PBE0's 12 and 15% off (root mean squares). What follows is of the same method in oxides of In, Ga and Zn alone. We found no measured thermodynamic level or formation energy of this defect in an amorphous film, so those and their trends with composition are unchecked. In crystalline ZnO, each method makes the vacancy deep, with no stable +1 charge, as is observed. Its filled level's depth there was 32% (1.0 eV) less than its absorption peak's energy in HSE06, which misses our bar of 0.8 eV, and 9 to 11% less in DD-PBE0 and HISS. With no bar set, 53 neutral vacancies' filled levels in amorphous InGaZnO₄ were compared with the mean optical depths of states in two sorts of transistor, which were put down to vacancies only by comparison with DFT. On average HSE06's were 17 and 31% too shallow, DD-PBE0's 36 and 13% too deep, and HISS's within 15%. HSE06's gap of amorphous InGaZnO₄ is 21% under measured ones, and DD-PBE0's and HISS's are 8 to 9% over."}, {"for": ["In:W = 5:1, in cells of 165 atoms, cooled at 30 K/ps"], "about": "Plane-wave PAW DFT, in periodic amorphous cells of 52 to 72 metal atoms that a learned potential quenched and r²SCAN relaxed. r²SCAN found the structures, and the hybrids are single points there. DD-PBE0 has 1/ε∞ of exact exchange, and HISS is a double range-separated hybrid. \"HSE06, relaxed\" is no single point, but has each structure converged again in HSE06. At each charge DFT relaxed starting structures about the site, and for a full shell that stayed there a learned potential proposed more. The lowest form at the site was taken, which needn't be the lowest in the cell. Where hops were searched, it then settled, step by step, into any lower minimum that it reaches with its electrons kept, either over less than 0.2 eV or, if that minimum is no hop away, by a way no higher than its lowest hop. Values are for the settled form unless they say otherwise. No search was made for single electrons on one or two W ions, which r²SCAN may not hold. A vacancy lies at that O site of the perfect film which is left over when all O are matched to those by the least movement, so it can move while trapped electrons stay on some of the same metals. An ionised one often settles at another site, and its main level then includes that move. Annealing, which wasn't done, would let an ionised one find lower sites and the glass close up further about it, and so raise its levels. Where no other start held two electrons, some moved metals or an O by 1 to 3 Å to make room for them, and how fast such a form arises is unknown. A formation energy has the Fermi level at the conduction edge, counts O from ½O₂ and H from ½H₂ at rest, and has Kumagai and Oba's correction for a charge's images. A level (q/q′) is the Fermi level at which those charges tie. Levels are counted from the same method's conduction edge in the perfect cell, with its atoms at rest, so a negative one is in the gap and a positive one in the band. A site that has no such form, as one that traps nothing, has no value. Two sites of a cell that give the same values, as where they lead to one form, count once. The methods share their sites, so they can agree on a difference that is only the sites' scatter, and the margin is only about one standard error of a difference. A random sample of defects was repeated, across some tens of amorphous oxides of In or Sn with various other cations. From each method's conduction edge, 136 levels lay on average 0.53 eV higher in r²SCAN than in the RPA with G₀W₀'s edge, and 0.38 higher in HSE06 (20 and 14% of G₀W₀'s gap). DD-PBE0's and HISS's differed from the RPA's by 2 and 4% of it (root mean squares), though their gaps are 19 and 23% wider. None of those was a one-electron level, or that of a hydroxyl's own search. Shallow forms may ionise in a larger cell. Nothing that this method gives for defects in this film has been checked against measurements. Against six measured amorphous oxides with Sn or Mg, HSE06's gaps were on average 31% too narrow, and HISS's and DD-PBE0's 12 and 15% off (root mean squares). What follows is of the same method in oxides of In, Ga and Zn alone. We found no measured thermodynamic level or formation energy of this defect in an amorphous film, so those and their trends with composition are unchecked. In crystalline ZnO, each method makes the vacancy deep, with no stable +1 charge, as is observed. Its filled level's depth there was 32% (1.0 eV) less than its absorption peak's energy in HSE06, which misses our bar of 0.8 eV, and 9 to 11% less in DD-PBE0 and HISS. With no bar set, 53 neutral vacancies' filled levels in amorphous InGaZnO₄ were compared with the mean optical depths of states in two sorts of transistor, which were put down to vacancies only by comparison with DFT. On average HSE06's were 17 and 31% too shallow, DD-PBE0's 36 and 13% too deep, and HISS's within 15%. HSE06's gap of amorphous InGaZnO₄ is 21% under measured ones, and DD-PBE0's and HISS's are 8 to 9% over."}], "members": [{"member": "In₂O₃, in cells of 150 atoms, cooled at 30 K/ps", "note": "Over 16 of 24 sites, with a standard error of about 0.07. It leaves out any site whose level is buried in the valence band in one of these methods, and so may be too shallow. At 12 of those 16 sites it rests on a form that is shallow in r²SCAN, with a filled level over the conduction edge or within 0.3 eV of it, and half or more of such forms ionised in a larger cell of an In–Ga–Zn oxide.", "r²SCAN": -0.16, "HSE06": -0.58, "DD-PBE0": -1.14, "HISS": -1.02, "HSE06, relaxed": -0.76}, {"member": "In:Mg = 5:1, in cells of 145 atoms, cooled at 30 K/ps", "note": "Over 20 of 24 sites, with a standard error of about 0.08. It leaves out any site whose level is buried in the valence band in one of these methods, and so may be too shallow. At 11 of those 20 sites it rests on a form that is shallow in r²SCAN, with a filled level over the conduction edge or within 0.3 eV of it, and half or more of such forms ionised in a larger cell of an In–Ga–Zn oxide.", "r²SCAN": -0.27, "HSE06": -0.68, "DD-PBE0": -1.33, "HISS": -1.06, "HSE06, relaxed": -0.84}, {"member": "In:Zn = 5:1, in cells of 174 atoms, cooled at 30 K/ps", "note": "Over 18 of 28 sites, with a standard error of about 0.08. It leaves out any site whose level is buried in the valence band in one of these methods, and so may be too shallow. At 11 of those 18 sites it rests on a form that is shallow in r²SCAN, with a filled level over the conduction edge or within 0.3 eV of it, and half or more of such forms ionised in a larger cell.", "r²SCAN": -0.25, "HSE06": -0.69, "DD-PBE0": -1.28, "HISS": -1.11, "HSE06, relaxed": -0.86}, {"member": "In:Sc = 5:1, in cells of 150 atoms, cooled at 30 K/ps", "note": "Over 10 of 12 sites, with a standard error of about 0.07. It leaves out any site whose level is buried in the valence band in one of these methods, and so may be too shallow.", "r²SCAN": -0.66, "HSE06": -1.14, "DD-PBE0": -1.78, "HISS": -1.61, "HSE06, relaxed": -1.24}, {"member": "In:Y = 5:1, in cells of 150 atoms, cooled at 30 K/ps", "note": "Over 11 of 12 sites, with a standard error of about 0.09. It leaves out any site whose level is buried in the valence band in one of these methods, and so may be too shallow. At 1 of those 11 sites it rests on a form that is shallow in r²SCAN, with a filled level over the conduction edge or within 0.3 eV of it, and half or more of such forms ionised in a larger cell of an In–Ga–Zn oxide.", "r²SCAN": -0.49, "HSE06": -0.94, "DD-PBE0": -1.58, "HISS": -1.35}, {"member": "In:La = 5:1, in cells of 150 atoms, cooled at 30 K/ps", "note": "Over 12 of 12 sites, with a standard error of about 0.12. It leaves out any site whose level is buried in the valence band in one of these methods, and so may be too shallow. At 2 of those 12 sites it rests on a form that is shallow in r²SCAN, with a filled level over the conduction edge or within 0.3 eV of it, and half or more of such forms ionised in a larger cell of an In–Ga–Zn oxide.", "HSE06": -1.02, "DD-PBE0": -1.64, "HISS": -1.44, "HSE06, relaxed": -1.13}, {"member": "In:Si = 5:1, in cells of 155 atoms, cooled at 30 K/ps", "note": "Over 22 of 24 sites, with a standard error of about 0.10. It leaves out any site whose level is buried in the valence band in one of these methods, and so may be too shallow. At 5 of those 22 sites it rests on a form that is shallow in r²SCAN, with a filled level over the conduction edge or within 0.3 eV of it, and half or more of such forms ionised in a larger cell of an In–Ga–Zn oxide.", "r²SCAN": -0.69, "HSE06": -1.23, "DD-PBE0": -2.05, "HISS": -1.73, "HSE06, relaxed": -1.35}, {"member": "In:Ge = 5:1, in cells of 155 atoms, cooled at 30 K/ps", "note": "Over 21 of 24 sites, with a standard error of about 0.10. It leaves out any site whose level is buried in the valence band in one of these methods, and so may be too shallow. At 6 of those 21 sites it rests on a form that is shallow in r²SCAN, with a filled level over the conduction edge or within 0.3 eV of it, and half or more of such forms ionised in a larger cell of an In–Ga–Zn oxide.", "HSE06": -1.08, "DD-PBE0": -1.8, "HISS": -1.6, "HSE06, relaxed": -1.22}, {"member": "In:Sn = 5:1, in cells of 155 atoms, cooled at 30 K/ps", "note": "Over 17 of 24 sites, with a standard error of about 0.06. It leaves out any site whose level is buried in the valence band in one of these methods, and so may be too shallow. At 11 of those 17 sites it rests on a form that is shallow in r²SCAN, with a filled level over the conduction edge or within 0.3 eV of it, and half or more of such forms ionised in a larger cell of an In–Ga–Zn oxide.", "r²SCAN": -0.21, "HSE06": -0.64, "DD-PBE0": -1.23, "HISS": -1.1, "HSE06, relaxed": -0.8}, {"member": "In:Ti = 5:1, in cells of 155 atoms, cooled at 30 K/ps", "note": "Over 18 of 24 sites, with a standard error of about 0.09. It leaves out any site whose level is buried in the valence band in one of these methods, and so may be too shallow. At 2 of those 18 sites it rests on a form that is shallow in r²SCAN, with a filled level over the conduction edge or within 0.3 eV of it, and half or more of such forms ionised in a larger cell of an In–Ga–Zn oxide.", "r²SCAN": -0.65, "HSE06": -1.13, "DD-PBE0": -1.73, "HISS": -1.58, "HSE06, relaxed": -1.25}, {"member": "In:Hf = 5:1, in cells of 155 atoms, cooled at 30 K/ps", "note": "Over 19 of 24 sites, with a standard error of about 0.10. It leaves out any site whose level is buried in the valence band in one of these methods, and so may be too shallow. At 4 of those 19 sites it rests on a form that is shallow in r²SCAN, with a filled level over the conduction edge or within 0.3 eV of it, and half or more of such forms ionised in a larger cell of an In–Ga–Zn oxide.", "HSE06": -1.1, "DD-PBE0": -1.71, "HISS": -1.54, "HSE06, relaxed": -1.21}, {"member": "In:Sb = 5:1, in cells of 160 atoms, cooled at 30 K/ps", "note": "Over 10 of 12 sites, with a standard error of about 0.12. It leaves out any site whose level is buried in the valence band in one of these methods, and so may be too shallow. At 3 of those 10 sites it rests on a form that is shallow in r²SCAN, with a filled level over the conduction edge or within 0.3 eV of it, and half or more of such forms ionised in a larger cell of an In–Ga–Zn oxide.", "r²SCAN": -0.42, "HSE06": -0.94, "DD-PBE0": -1.59, "HISS": -1.48, "HSE06, relaxed": -1.1}, {"member": "In:Nb = 5:1, in cells of 160 atoms, cooled at 30 K/ps", "note": "Over 12 of 12 sites, with a standard error of about 0.10. It leaves out any site whose level is buried in the valence band in one of these methods, and so may be too shallow. At 1 of those 12 sites it rests on a form that is shallow in r²SCAN, with a filled level over the conduction edge or within 0.3 eV of it, and half or more of such forms ionised in a larger cell of an In–Ga–Zn oxide.", "r²SCAN": -0.76, "HSE06": -1.25, "DD-PBE0": -1.87, "HISS": -1.69}, {"member": "In:Ta = 5:1, in cells of 160 atoms, cooled at 30 K/ps", "note": "Over 11 of 12 sites, with a standard error of about 0.15. It leaves out any site whose level is buried in the valence band in one of these methods, and so may be too shallow. At 1 of those 11 sites it rests on a form that is shallow in r²SCAN, with a filled level over the conduction edge or within 0.3 eV of it, and half or more of such forms ionised in a larger cell of an In–Ga–Zn oxide.", "r²SCAN": -0.75, "HSE06": -1.27, "DD-PBE0": -1.89, "HISS": -1.74, "HSE06, relaxed": -1.39}, {"member": "In:W = 5:1, in cells of 165 atoms, cooled at 30 K/ps", "note": "Over 21 of 24 sites, with a standard error of about 0.08. It leaves out any site whose level is buried in the valence band in one of these methods, and so may be too shallow.", "r²SCAN": -1.02, "HSE06": -1.57, "DD-PBE0": -2.3, "HISS": -2.06, "HSE06, relaxed": -1.66}]}, {"quantity": "the mean over sites of the barrier of the lowest hop found at charge +2 (the vacancy moves), in eV", "methods_and_checks": [{"for": ["In₂O₃, in cells of 150 atoms, cooled at 30 K/ps", "In:Mg = 5:1, in cells of 145 atoms, cooled at 30 K/ps", "In:Sc = 5:1, in cells of 150 atoms, cooled at 30 K/ps", "In:Y = 5:1, in cells of 150 atoms, cooled at 30 K/ps", "In:La = 5:1, in cells of 150 atoms, cooled at 30 K/ps", "In:Si = 5:1, in cells of 155 atoms, cooled at 30 K/ps", "In:Ge = 5:1, in cells of 155 atoms, cooled at 30 K/ps", "In:Sn = 5:1, in cells of 155 atoms, cooled at 30 K/ps", "In:Hf = 5:1, in cells of 155 atoms, cooled at 30 K/ps", "In:Sb = 5:1, in cells of 160 atoms, cooled at 30 K/ps"], "about": "Plane-wave PAW DFT, in periodic amorphous cells of 52 to 72 metal atoms that a learned potential quenched and r²SCAN relaxed. r²SCAN found the structures, and the hybrids are single points there. DD-PBE0 has 1/ε∞ of exact exchange, and HISS is a double range-separated hybrid. \"HSE06, relaxed\" is no single point, but has each structure converged again in HSE06. At each charge DFT relaxed starting structures about the site, and for a full shell that stayed there a learned potential proposed more. The lowest form at the site was taken, which needn't be the lowest in the cell. Where hops were searched, it then settled, step by step, into any lower minimum that it reaches with its electrons kept, either over less than 0.2 eV or, if that minimum is no hop away, by a way no higher than its lowest hop. Values are for the settled form unless they say otherwise. A vacancy lies at that O site of the perfect film which is left over when all O are matched to those by the least movement, so it can move while trapped electrons stay on some of the same metals. An ionised one often settles at another site, and its main level then includes that move. Annealing, which wasn't done, would let an ionised one find lower sites and the glass close up further about it, and so raise its levels. Where no other start held two electrons, some moved metals or an O by 1 to 3 Å to make room for them, and how fast such a form arises is unknown. A hop moves an O or H by over 1.5 Å to another site, or changes what an H is bonded to. It keeps any trapped electrons at every minimum and saddle on its way, and in r²SCAN has a barrier back of at least 0.15 eV. Its barrier is r²SCAN's highest saddle over the start, with no zero-point energy or correction for images. Where it has several, those within 0.1 eV of that one were tested too, and some lower ones, as where its prefactor is large. Its rate adds the waiting time over any of them that lengthens the wait by a quarter or more in some method. An untested one may still be the slowest. A rate is along that one way, and counts no time in any minimum but the start. A hop's end may fall further. A single hop may be undone, so these aren't the activation energies of diffusion. A hop is a site's lowest of its sort in r²SCAN, even where the defect would sooner ionise. A site has no value where none of that sort was converged, and may have none where its search suggests a lower one, so those that have one needn't be typical. Nor has it one in a method in which the hop is shallow, with a filled level at its start or a counted saddle over the conduction edge or within 0.3 eV of it. Two sites of a cell that give the same values, as where they lead to one form, count once. The methods share their sites, so they can agree on a difference that is only the sites' scatter, and the margin is only about one standard error of a difference. A random sample of defects was repeated, across some tens of amorphous oxides of In or Sn with various other cations. Against the RPA at the same structures, 227 barriers differed by 14% of their mean in r²SCAN, 8% in HSE06, 7% in DD-PBE0 and 18% in HISS (root mean squares). On average r²SCAN's were 7% lower, and HISS's 7% higher. The following tests are of the same methods in amorphous In–Ga–Zn oxides, and not in this film. Converged again in cells eight times as large, in r²SCAN at the lower cutoff, 61 barriers moved by 0.10 eV (root mean square; 12% of their mean), and most where the defect rearranges the film widely. Nine more had saddles whose filled level lay over r²SCAN's conduction edge or within 0.3 eV of it, and at least four of those ionised. Even with their electrons kept at the defect, the nine fell by 25% on average (17% in HSE06 at those structures), and two by over 75%. Nothing that this method gives for defects in this film has been checked against measurements. Against six measured amorphous oxides with Sn or Mg, HSE06's gaps were on average 31% too narrow, and HISS's and DD-PBE0's 12 and 15% off (root mean squares). What follows is of the same method in oxides of In, Ga and Zn alone. We found no measured barrier or rate that is known to be this defect's, so these values are unchecked. Models of films' anneals and transistors' drift that were built on like calculations have missed their tests against measurements."}, {"for": ["In:Zn = 5:1, in cells of 174 atoms, cooled at 30 K/ps"], "about": "Plane-wave PAW DFT, in periodic amorphous cells of about 72 metal atoms that a learned potential quenched and r²SCAN relaxed. r²SCAN found the structures, and the hybrids are single points there. DD-PBE0 has 1/ε∞ of exact exchange, and HISS is a double range-separated hybrid. \"HSE06, relaxed\" is no single point, but has each structure converged again in HSE06. At each charge DFT relaxed starting structures about the site, and for a full shell that stayed there a learned potential proposed more. The lowest form at the site was taken, which needn't be the lowest in the cell. Where hops were searched, it then settled, step by step, into any lower minimum that it reaches with its electrons kept, either over less than 0.2 eV or, if that minimum is no hop away, by a way no higher than its lowest hop. Values are for the settled form unless they say otherwise. A vacancy lies at that O site of the perfect film which is left over when all O are matched to those by the least movement, so it can move while trapped electrons stay on some of the same metals. An ionised one often settles at another site, and its main level then includes that move. Annealing, which wasn't done, would let an ionised one find lower sites and the glass close up further about it, and so raise its levels. A hop moves an O or H by over 1.5 Å to another site, or changes what an H is bonded to. It keeps any trapped electrons at every minimum and saddle on its way, and in r²SCAN has a barrier back of at least 0.15 eV. Its barrier is r²SCAN's highest saddle over the start, with no zero-point energy or correction for images. Where it has several, those within 0.1 eV of that one were tested too, and some lower ones, as where its prefactor is large. Its rate adds the waiting time over any of them that lengthens the wait by a quarter or more in some method. An untested one may still be the slowest. A rate is along that one way, and counts no time in any minimum but the start. A hop's end may fall further. A single hop may be undone, so these aren't the activation energies of diffusion. A hop is a site's lowest of its sort in r²SCAN, even where the defect would sooner ionise. A site has no value where none of that sort was converged, and may have none where its search suggests a lower one, so those that have one needn't be typical. Nor has it one in a method in which the hop is shallow, with a filled level at its start or a counted saddle over the conduction edge or within 0.3 eV of it. Two sites of a cell that give the same values, as where they lead to one form, count once. The methods share their sites, so they can agree on a difference that is only the sites' scatter, and the margin is only about one standard error of a difference. Against the RPA at the same structures, 36 barriers of defects with H were on average 12% lower in r²SCAN, and 7 to 8% in HSE06 and DD-PBE0, while HISS's scattered by 12%. For 24 of bare vacancies, the root mean square difference was 5% in HSE06 and DD-PBE0, 10% in r²SCAN and 14% in HISS. Converged again in cells eight times as large, in r²SCAN at the lower cutoff, 61 barriers moved by 0.10 eV (root mean square; 12% of their mean), and most where the defect rearranges the film widely. Nine more had saddles whose filled level lay over r²SCAN's conduction edge or within 0.3 eV of it, and at least four of those ionised. Even with their electrons kept at the defect, the nine fell by 25% on average (17% in HSE06 at those structures), and two by over 75%. We found no measured barrier or rate that is known to be this defect's, so these values are unchecked. Models of films' anneals and transistors' drift that were built on like calculations have missed their tests against measurements."}, {"for": ["In:Ti = 5:1, in cells of 155 atoms, cooled at 30 K/ps"], "about": "Plane-wave PAW DFT, in periodic amorphous cells of 52 to 72 metal atoms that a learned potential quenched and r²SCAN relaxed. r²SCAN found the structures, and the hybrids are single points there. DD-PBE0 has 1/ε∞ of exact exchange, and HISS is a double range-separated hybrid. \"HSE06, relaxed\" is no single point, but has each structure converged again in HSE06. At each charge DFT relaxed starting structures about the site, and for a full shell that stayed there a learned potential proposed more. The lowest form at the site was taken, which needn't be the lowest in the cell. Where hops were searched, it then settled, step by step, into any lower minimum that it reaches with its electrons kept, either over less than 0.2 eV or, if that minimum is no hop away, by a way no higher than its lowest hop. Values are for the settled form unless they say otherwise. No search was made for single electrons on one or two Ti ions, which r²SCAN may not hold. A vacancy lies at that O site of the perfect film which is left over when all O are matched to those by the least movement, so it can move while trapped electrons stay on some of the same metals. An ionised one often settles at another site, and its main level then includes that move. Annealing, which wasn't done, would let an ionised one find lower sites and the glass close up further about it, and so raise its levels. Where no other start held two electrons, some moved metals or an O by 1 to 3 Å to make room for them, and how fast such a form arises is unknown. A hop moves an O or H by over 1.5 Å to another site, or changes what an H is bonded to. It keeps any trapped electrons at every minimum and saddle on its way, and in r²SCAN has a barrier back of at least 0.15 eV. Its barrier is r²SCAN's highest saddle over the start, with no zero-point energy or correction for images. Where it has several, those within 0.1 eV of that one were tested too, and some lower ones, as where its prefactor is large. Its rate adds the waiting time over any of them that lengthens the wait by a quarter or more in some method. An untested one may still be the slowest. A rate is along that one way, and counts no time in any minimum but the start. A hop's end may fall further. A single hop may be undone, so these aren't the activation energies of diffusion. A hop is a site's lowest of its sort in r²SCAN, even where the defect would sooner ionise. A site has no value where none of that sort was converged, and may have none where its search suggests a lower one, so those that have one needn't be typical. Nor has it one in a method in which the hop is shallow, with a filled level at its start or a counted saddle over the conduction edge or within 0.3 eV of it. Two sites of a cell that give the same values, as where they lead to one form, count once. The methods share their sites, so they can agree on a difference that is only the sites' scatter, and the margin is only about one standard error of a difference. A random sample of defects was repeated, across some tens of amorphous oxides of In or Sn with various other cations. Against the RPA at the same structures, 227 barriers differed by 14% of their mean in r²SCAN, 8% in HSE06, 7% in DD-PBE0 and 18% in HISS (root mean squares). On average r²SCAN's were 7% lower, and HISS's 7% higher. The following tests are of the same methods in amorphous In–Ga–Zn oxides, and not in this film. Converged again in cells eight times as large, in r²SCAN at the lower cutoff, 61 barriers moved by 0.10 eV (root mean square; 12% of their mean), and most where the defect rearranges the film widely. Nine more had saddles whose filled level lay over r²SCAN's conduction edge or within 0.3 eV of it, and at least four of those ionised. Even with their electrons kept at the defect, the nine fell by 25% on average (17% in HSE06 at those structures), and two by over 75%. Nothing that this method gives for defects in this film has been checked against measurements. Against six measured amorphous oxides with Sn or Mg, HSE06's gaps were on average 31% too narrow, and HISS's and DD-PBE0's 12 and 15% off (root mean squares). What follows is of the same method in oxides of In, Ga and Zn alone. We found no measured barrier or rate that is known to be this defect's, so these values are unchecked. Models of films' anneals and transistors' drift that were built on like calculations have missed their tests against measurements."}, {"for": ["In:Nb = 5:1, in cells of 160 atoms, cooled at 30 K/ps"], "about": "Plane-wave PAW DFT, in periodic amorphous cells of 52 to 72 metal atoms that a learned potential quenched and r²SCAN relaxed. r²SCAN found the structures, and the hybrids are single points there. DD-PBE0 has 1/ε∞ of exact exchange, and HISS is a double range-separated hybrid. \"HSE06, relaxed\" is no single point, but has each structure converged again in HSE06. At each charge DFT relaxed starting structures about the site, and for a full shell that stayed there a learned potential proposed more. The lowest form at the site was taken, which needn't be the lowest in the cell. Where hops were searched, it then settled, step by step, into any lower minimum that it reaches with its electrons kept, either over less than 0.2 eV or, if that minimum is no hop away, by a way no higher than its lowest hop. Values are for the settled form unless they say otherwise. No search was made for single electrons on one or two Nb ions, which r²SCAN may not hold. A vacancy lies at that O site of the perfect film which is left over when all O are matched to those by the least movement, so it can move while trapped electrons stay on some of the same metals. An ionised one often settles at another site, and its main level then includes that move. Annealing, which wasn't done, would let an ionised one find lower sites and the glass close up further about it, and so raise its levels. Where no other start held two electrons, some moved metals or an O by 1 to 3 Å to make room for them, and how fast such a form arises is unknown. A hop moves an O or H by over 1.5 Å to another site, or changes what an H is bonded to. It keeps any trapped electrons at every minimum and saddle on its way, and in r²SCAN has a barrier back of at least 0.15 eV. Its barrier is r²SCAN's highest saddle over the start, with no zero-point energy or correction for images. Where it has several, those within 0.1 eV of that one were tested too, and some lower ones, as where its prefactor is large. Its rate adds the waiting time over any of them that lengthens the wait by a quarter or more in some method. An untested one may still be the slowest. A rate is along that one way, and counts no time in any minimum but the start. A hop's end may fall further. A single hop may be undone, so these aren't the activation energies of diffusion. A hop is a site's lowest of its sort in r²SCAN, even where the defect would sooner ionise. A site has no value where none of that sort was converged, and may have none where its search suggests a lower one, so those that have one needn't be typical. Nor has it one in a method in which the hop is shallow, with a filled level at its start or a counted saddle over the conduction edge or within 0.3 eV of it. Two sites of a cell that give the same values, as where they lead to one form, count once. The methods share their sites, so they can agree on a difference that is only the sites' scatter, and the margin is only about one standard error of a difference. A random sample of defects was repeated, across some tens of amorphous oxides of In or Sn with various other cations. Against the RPA at the same structures, 227 barriers differed by 14% of their mean in r²SCAN, 8% in HSE06, 7% in DD-PBE0 and 18% in HISS (root mean squares). On average r²SCAN's were 7% lower, and HISS's 7% higher. The following tests are of the same methods in amorphous In–Ga–Zn oxides, and not in this film. Converged again in cells eight times as large, in r²SCAN at the lower cutoff, 61 barriers moved by 0.10 eV (root mean square; 12% of their mean), and most where the defect rearranges the film widely. Nine more had saddles whose filled level lay over r²SCAN's conduction edge or within 0.3 eV of it, and at least four of those ionised. Even with their electrons kept at the defect, the nine fell by 25% on average (17% in HSE06 at those structures), and two by over 75%. Nothing that this method gives for defects in this film has been checked against measurements. Against six measured amorphous oxides with Sn or Mg, HSE06's gaps were on average 31% too narrow, and HISS's and DD-PBE0's 12 and 15% off (root mean squares). What follows is of the same method in oxides of In, Ga and Zn alone. We found no measured barrier or rate that is known to be this defect's, so these values are unchecked. Models of films' anneals and transistors' drift that were built on like calculations have missed their tests against measurements."}, {"for": ["In:Ta = 5:1, in cells of 160 atoms, cooled at 30 K/ps"], "about": "Plane-wave PAW DFT, in periodic amorphous cells of 52 to 72 metal atoms that a learned potential quenched and r²SCAN relaxed. r²SCAN found the structures, and the hybrids are single points there. DD-PBE0 has 1/ε∞ of exact exchange, and HISS is a double range-separated hybrid. \"HSE06, relaxed\" is no single point, but has each structure converged again in HSE06. At each charge DFT relaxed starting structures about the site, and for a full shell that stayed there a learned potential proposed more. The lowest form at the site was taken, which needn't be the lowest in the cell. Where hops were searched, it then settled, step by step, into any lower minimum that it reaches with its electrons kept, either over less than 0.2 eV or, if that minimum is no hop away, by a way no higher than its lowest hop. Values are for the settled form unless they say otherwise. No search was made for single electrons on one or two Ta ions, which r²SCAN may not hold. A vacancy lies at that O site of the perfect film which is left over when all O are matched to those by the least movement, so it can move while trapped electrons stay on some of the same metals. An ionised one often settles at another site, and its main level then includes that move. Annealing, which wasn't done, would let an ionised one find lower sites and the glass close up further about it, and so raise its levels. Where no other start held two electrons, some moved metals or an O by 1 to 3 Å to make room for them, and how fast such a form arises is unknown. A hop moves an O or H by over 1.5 Å to another site, or changes what an H is bonded to. It keeps any trapped electrons at every minimum and saddle on its way, and in r²SCAN has a barrier back of at least 0.15 eV. Its barrier is r²SCAN's highest saddle over the start, with no zero-point energy or correction for images. Where it has several, those within 0.1 eV of that one were tested too, and some lower ones, as where its prefactor is large. Its rate adds the waiting time over any of them that lengthens the wait by a quarter or more in some method. An untested one may still be the slowest. A rate is along that one way, and counts no time in any minimum but the start. A hop's end may fall further. A single hop may be undone, so these aren't the activation energies of diffusion. A hop is a site's lowest of its sort in r²SCAN, even where the defect would sooner ionise. A site has no value where none of that sort was converged, and may have none where its search suggests a lower one, so those that have one needn't be typical. Nor has it one in a method in which the hop is shallow, with a filled level at its start or a counted saddle over the conduction edge or within 0.3 eV of it. Two sites of a cell that give the same values, as where they lead to one form, count once. The methods share their sites, so they can agree on a difference that is only the sites' scatter, and the margin is only about one standard error of a difference. A random sample of defects was repeated, across some tens of amorphous oxides of In or Sn with various other cations. Against the RPA at the same structures, 227 barriers differed by 14% of their mean in r²SCAN, 8% in HSE06, 7% in DD-PBE0 and 18% in HISS (root mean squares). On average r²SCAN's were 7% lower, and HISS's 7% higher. The following tests are of the same methods in amorphous In–Ga–Zn oxides, and not in this film. Converged again in cells eight times as large, in r²SCAN at the lower cutoff, 61 barriers moved by 0.10 eV (root mean square; 12% of their mean), and most where the defect rearranges the film widely. Nine more had saddles whose filled level lay over r²SCAN's conduction edge or within 0.3 eV of it, and at least four of those ionised. Even with their electrons kept at the defect, the nine fell by 25% on average (17% in HSE06 at those structures), and two by over 75%. Nothing that this method gives for defects in this film has been checked against measurements. Against six measured amorphous oxides with Sn or Mg, HSE06's gaps were on average 31% too narrow, and HISS's and DD-PBE0's 12 and 15% off (root mean squares). What follows is of the same method in oxides of In, Ga and Zn alone. We found no measured barrier or rate that is known to be this defect's, so these values are unchecked. Models of films' anneals and transistors' drift that were built on like calculations have missed their tests against measurements."}, {"for": ["In:W = 5:1, in cells of 165 atoms, cooled at 30 K/ps"], "about": "Plane-wave PAW DFT, in periodic amorphous cells of 52 to 72 metal atoms that a learned potential quenched and r²SCAN relaxed. r²SCAN found the structures, and the hybrids are single points there. DD-PBE0 has 1/ε∞ of exact exchange, and HISS is a double range-separated hybrid. \"HSE06, relaxed\" is no single point, but has each structure converged again in HSE06. At each charge DFT relaxed starting structures about the site, and for a full shell that stayed there a learned potential proposed more. The lowest form at the site was taken, which needn't be the lowest in the cell. Where hops were searched, it then settled, step by step, into any lower minimum that it reaches with its electrons kept, either over less than 0.2 eV or, if that minimum is no hop away, by a way no higher than its lowest hop. Values are for the settled form unless they say otherwise. No search was made for single electrons on one or two W ions, which r²SCAN may not hold. A vacancy lies at that O site of the perfect film which is left over when all O are matched to those by the least movement, so it can move while trapped electrons stay on some of the same metals. An ionised one often settles at another site, and its main level then includes that move. Annealing, which wasn't done, would let an ionised one find lower sites and the glass close up further about it, and so raise its levels. Where no other start held two electrons, some moved metals or an O by 1 to 3 Å to make room for them, and how fast such a form arises is unknown. A hop moves an O or H by over 1.5 Å to another site, or changes what an H is bonded to. It keeps any trapped electrons at every minimum and saddle on its way, and in r²SCAN has a barrier back of at least 0.15 eV. Its barrier is r²SCAN's highest saddle over the start, with no zero-point energy or correction for images. Where it has several, those within 0.1 eV of that one were tested too, and some lower ones, as where its prefactor is large. Its rate adds the waiting time over any of them that lengthens the wait by a quarter or more in some method. An untested one may still be the slowest. A rate is along that one way, and counts no time in any minimum but the start. A hop's end may fall further. A single hop may be undone, so these aren't the activation energies of diffusion. A hop is a site's lowest of its sort in r²SCAN, even where the defect would sooner ionise. A site has no value where none of that sort was converged, and may have none where its search suggests a lower one, so those that have one needn't be typical. Nor has it one in a method in which the hop is shallow, with a filled level at its start or a counted saddle over the conduction edge or within 0.3 eV of it. Two sites of a cell that give the same values, as where they lead to one form, count once. The methods share their sites, so they can agree on a difference that is only the sites' scatter, and the margin is only about one standard error of a difference. A random sample of defects was repeated, across some tens of amorphous oxides of In or Sn with various other cations. Against the RPA at the same structures, 227 barriers differed by 14% of their mean in r²SCAN, 8% in HSE06, 7% in DD-PBE0 and 18% in HISS (root mean squares). On average r²SCAN's were 7% lower, and HISS's 7% higher. The following tests are of the same methods in amorphous In–Ga–Zn oxides, and not in this film. Converged again in cells eight times as large, in r²SCAN at the lower cutoff, 61 barriers moved by 0.10 eV (root mean square; 12% of their mean), and most where the defect rearranges the film widely. Nine more had saddles whose filled level lay over r²SCAN's conduction edge or within 0.3 eV of it, and at least four of those ionised. Even with their electrons kept at the defect, the nine fell by 25% on average (17% in HSE06 at those structures), and two by over 75%. Nothing that this method gives for defects in this film has been checked against measurements. Against six measured amorphous oxides with Sn or Mg, HSE06's gaps were on average 31% too narrow, and HISS's and DD-PBE0's 12 and 15% off (root mean squares). What follows is of the same method in oxides of In, Ga and Zn alone. We found no measured barrier or rate that is known to be this defect's, so these values are unchecked. Models of films' anneals and transistors' drift that were built on like calculations have missed their tests against measurements."}], "members": [{"member": "In₂O₃, in cells of 150 atoms, cooled at 30 K/ps", "note": "Over 19 of 24 sites, with a standard error of about 0.07.", "r²SCAN": 0.59}, {"member": "In:Mg = 5:1, in cells of 145 atoms, cooled at 30 K/ps", "note": "Over 21 of 24 sites, with a standard error of about 0.06.", "r²SCAN": 0.58, "HSE06": 0.62, "DD-PBE0": 0.62, "HISS": 0.67, "HSE06, relaxed": 0.61}, {"member": "In:Zn = 5:1, in cells of 174 atoms, cooled at 30 K/ps", "note": "Over 21 of 28 sites, with a standard error of about 0.05.", "r²SCAN": 0.47, "HSE06": 0.49, "DD-PBE0": 0.49, "HSE06, relaxed": 0.49}, {"member": "In:Sc = 5:1, in cells of 150 atoms, cooled at 30 K/ps", "note": "Over 11 of 12 sites, with a standard error of about 0.12.", "r²SCAN": 0.6, "HSE06": 0.62, "DD-PBE0": 0.62, "HISS": 0.65, "HSE06, relaxed": 0.62}, {"member": "In:Y = 5:1, in cells of 150 atoms, cooled at 30 K/ps", "note": "Over 11 of 12 sites, with a standard error of about 0.12.", "r²SCAN": 0.64, "HSE06": 0.66, "DD-PBE0": 0.67, "HISS": 0.72, "HSE06, relaxed": 0.66}, {"member": "In:La = 5:1, in cells of 150 atoms, cooled at 30 K/ps", "note": "Over 12 of 12 sites, with a standard error of about 0.07.", "r²SCAN": 0.4, "HSE06": 0.36, "DD-PBE0": 0.36, "HISS": 0.33}, {"member": "In:Si = 5:1, in cells of 155 atoms, cooled at 30 K/ps", "note": "Over 19 of 24 sites, with a standard error of about 0.10.", "r²SCAN": 0.67, "HSE06": 0.7, "DD-PBE0": 0.71, "HISS": 0.75, "HSE06, relaxed": 0.7}, {"member": "In:Ge = 5:1, in cells of 155 atoms, cooled at 30 K/ps", "note": "Over 21 of 24 sites, with a standard error of about 0.07.", "r²SCAN": 0.62, "DD-PBE0": 0.64, "HISS": 0.69, "HSE06, relaxed": 0.62}, {"member": "In:Sn = 5:1, in cells of 155 atoms, cooled at 30 K/ps", "note": "Over 19 of 24 sites, with a standard error of about 0.10.", "r²SCAN": 0.67, "HSE06": 0.7, "DD-PBE0": 0.7, "HISS": 0.76, "HSE06, relaxed": 0.71}, {"member": "In:Ti = 5:1, in cells of 155 atoms, cooled at 30 K/ps", "note": "Over 23 of 24 sites, with a standard error of about 0.07."}, {"member": "In:Hf = 5:1, in cells of 155 atoms, cooled at 30 K/ps", "note": "Over 21 of 24 sites, with a standard error of about 0.07.", "HSE06": 0.51, "DD-PBE0": 0.51, "HISS": 0.53, "HSE06, relaxed": 0.5}, {"member": "In:Sb = 5:1, in cells of 160 atoms, cooled at 30 K/ps", "note": "Over 10 of 12 sites, with a standard error of about 0.07."}, {"member": "In:Nb = 5:1, in cells of 160 atoms, cooled at 30 K/ps", "note": "Over 11 of 12 sites, with a standard error of about 0.09.", "r²SCAN": 0.6, "HISS": 0.6}, {"member": "In:Ta = 5:1, in cells of 160 atoms, cooled at 30 K/ps", "note": "Over 11 of 12 sites, with a standard error of about 0.09.", "r²SCAN": 0.54, "HISS": 0.61}, {"member": "In:W = 5:1, in cells of 165 atoms, cooled at 30 K/ps", "note": "Over 19 of 24 sites, with a standard error of about 0.09.", "HSE06": 0.64, "DD-PBE0": 0.64, "HISS": 0.67}]}, {"quantity": "the mean over sites of log10 of the rate per second of the lowest hop found at charge +2 (the vacancy moves), at 400 °C", "methods_and_checks": [{"for": ["In₂O₃, in cells of 150 atoms, cooled at 30 K/ps", "In:Mg = 5:1, in cells of 145 atoms, cooled at 30 K/ps", "In:Sc = 5:1, in cells of 150 atoms, cooled at 30 K/ps", "In:Y = 5:1, in cells of 150 atoms, cooled at 30 K/ps", "In:La = 5:1, in cells of 150 atoms, cooled at 30 K/ps", "In:Si = 5:1, in cells of 155 atoms, cooled at 30 K/ps", "In:Ge = 5:1, in cells of 155 atoms, cooled at 30 K/ps", "In:Sn = 5:1, in cells of 155 atoms, cooled at 30 K/ps", "In:Hf = 5:1, in cells of 155 atoms, cooled at 30 K/ps", "In:Sb = 5:1, in cells of 160 atoms, cooled at 30 K/ps"], "about": "Plane-wave PAW DFT, in periodic amorphous cells of 52 to 72 metal atoms that a learned potential quenched and r²SCAN relaxed. r²SCAN found the structures, and the hybrids are single points there. DD-PBE0 has 1/ε∞ of exact exchange, and HISS is a double range-separated hybrid. \"HSE06, relaxed\" is no single point, but has each structure converged again in HSE06. At each charge DFT relaxed starting structures about the site, and for a full shell that stayed there a learned potential proposed more. The lowest form at the site was taken, which needn't be the lowest in the cell. Where hops were searched, it then settled, step by step, into any lower minimum that it reaches with its electrons kept, either over less than 0.2 eV or, if that minimum is no hop away, by a way no higher than its lowest hop. Values are for the settled form unless they say otherwise. A vacancy lies at that O site of the perfect film which is left over when all O are matched to those by the least movement, so it can move while trapped electrons stay on some of the same metals. An ionised one often settles at another site, and its main level then includes that move. Annealing, which wasn't done, would let an ionised one find lower sites and the glass close up further about it, and so raise its levels. Where no other start held two electrons, some moved metals or an O by 1 to 3 Å to make room for them, and how fast such a form arises is unknown. A hop moves an O or H by over 1.5 Å to another site, or changes what an H is bonded to. It keeps any trapped electrons at every minimum and saddle on its way, and in r²SCAN has a barrier back of at least 0.15 eV. Its barrier is r²SCAN's highest saddle over the start, with no zero-point energy or correction for images. Where it has several, those within 0.1 eV of that one were tested too, and some lower ones, as where its prefactor is large. Its rate adds the waiting time over any of them that lengthens the wait by a quarter or more in some method. An untested one may still be the slowest. A rate is along that one way, and counts no time in any minimum but the start. A hop's end may fall further. A single hop may be undone, so these aren't the activation energies of diffusion. A hop is a site's lowest of its sort in r²SCAN, even where the defect would sooner ionise. A site has no value where none of that sort was converged, and may have none where its search suggests a lower one, so those that have one needn't be typical. Nor has it one in a method in which the hop is shallow, with a filled level at its start or a counted saddle over the conduction edge or within 0.3 eV of it. Rates are from harmonic transition-state theory with quantum modes and no thermal expansion, times Skodje and Truhlar's tunnelling factor for a parabolic barrier. A prefactor is one saddle's rate divided by exp(−barrier/kT), so it includes the zero-point energy, which the barrier leaves out. Every method's rate has r²SCAN's prefactor, in which any other mode within 15 cm⁻¹ of zero counts as 15. Two sites of a cell that give the same values, as where they lead to one form, count once. The methods share their sites, so they can agree on a difference that is only the sites' scatter, and the margin is only about one standard error of a difference. A random sample of defects was repeated, across some tens of amorphous oxides of In or Sn with various other cations. Against the RPA at the same structures, 227 barriers differed by 14% of their mean in r²SCAN, 8% in HSE06, 7% in DD-PBE0 and 18% in HISS (root mean squares). On average r²SCAN's were 7% lower, and HISS's 7% higher. The following tests are of the same methods in amorphous In–Ga–Zn oxides, and not in this film. Converged again in cells eight times as large, in r²SCAN at the lower cutoff, 61 barriers moved by 0.10 eV (root mean square; 12% of their mean), and most where the defect rearranges the film widely. Nine more had saddles whose filled level lay over r²SCAN's conduction edge or within 0.3 eV of it, and at least four of those ionised. Even with their electrons kept at the defect, the nine fell by 25% on average (17% in HSE06 at those structures), and two by over 75%. Nothing that this method gives for defects in this film has been checked against measurements. Against six measured amorphous oxides with Sn or Mg, HSE06's gaps were on average 31% too narrow, and HISS's and DD-PBE0's 12 and 15% off (root mean squares). What follows is of the same method in oxides of In, Ga and Zn alone. We found no measured barrier or rate that is known to be this defect's, so these values are unchecked. Models of films' anneals and transistors' drift that were built on like calculations have missed their tests against measurements."}, {"for": ["In:Zn = 5:1, in cells of 174 atoms, cooled at 30 K/ps"], "about": "Plane-wave PAW DFT, in periodic amorphous cells of about 72 metal atoms that a learned potential quenched and r²SCAN relaxed. r²SCAN found the structures, and the hybrids are single points there. DD-PBE0 has 1/ε∞ of exact exchange, and HISS is a double range-separated hybrid. \"HSE06, relaxed\" is no single point, but has each structure converged again in HSE06. At each charge DFT relaxed starting structures about the site, and for a full shell that stayed there a learned potential proposed more. The lowest form at the site was taken, which needn't be the lowest in the cell. Where hops were searched, it then settled, step by step, into any lower minimum that it reaches with its electrons kept, either over less than 0.2 eV or, if that minimum is no hop away, by a way no higher than its lowest hop. Values are for the settled form unless they say otherwise. A vacancy lies at that O site of the perfect film which is left over when all O are matched to those by the least movement, so it can move while trapped electrons stay on some of the same metals. An ionised one often settles at another site, and its main level then includes that move. Annealing, which wasn't done, would let an ionised one find lower sites and the glass close up further about it, and so raise its levels. A hop moves an O or H by over 1.5 Å to another site, or changes what an H is bonded to. It keeps any trapped electrons at every minimum and saddle on its way, and in r²SCAN has a barrier back of at least 0.15 eV. Its barrier is r²SCAN's highest saddle over the start, with no zero-point energy or correction for images. Where it has several, those within 0.1 eV of that one were tested too, and some lower ones, as where its prefactor is large. Its rate adds the waiting time over any of them that lengthens the wait by a quarter or more in some method. An untested one may still be the slowest. A rate is along that one way, and counts no time in any minimum but the start. A hop's end may fall further. A single hop may be undone, so these aren't the activation energies of diffusion. A hop is a site's lowest of its sort in r²SCAN, even where the defect would sooner ionise. A site has no value where none of that sort was converged, and may have none where its search suggests a lower one, so those that have one needn't be typical. Nor has it one in a method in which the hop is shallow, with a filled level at its start or a counted saddle over the conduction edge or within 0.3 eV of it. Rates are from harmonic transition-state theory with quantum modes and no thermal expansion, times Skodje and Truhlar's tunnelling factor for a parabolic barrier. A prefactor is one saddle's rate divided by exp(−barrier/kT), so it includes the zero-point energy, which the barrier leaves out. Every method's rate has r²SCAN's prefactor, in which any other mode within 15 cm⁻¹ of zero counts as 15. Two sites of a cell that give the same values, as where they lead to one form, count once. The methods share their sites, so they can agree on a difference that is only the sites' scatter, and the margin is only about one standard error of a difference. Against the RPA at the same structures, 36 barriers of defects with H were on average 12% lower in r²SCAN, and 7 to 8% in HSE06 and DD-PBE0, while HISS's scattered by 12%. For 24 of bare vacancies, the root mean square difference was 5% in HSE06 and DD-PBE0, 10% in r²SCAN and 14% in HISS. Converged again in cells eight times as large, in r²SCAN at the lower cutoff, 61 barriers moved by 0.10 eV (root mean square; 12% of their mean), and most where the defect rearranges the film widely. Nine more had saddles whose filled level lay over r²SCAN's conduction edge or within 0.3 eV of it, and at least four of those ionised. Even with their electrons kept at the defect, the nine fell by 25% on average (17% in HSE06 at those structures), and two by over 75%. We found no measured barrier or rate that is known to be this defect's, so these values are unchecked. Models of films' anneals and transistors' drift that were built on like calculations have missed their tests against measurements."}, {"for": ["In:Ti = 5:1, in cells of 155 atoms, cooled at 30 K/ps"], "about": "Plane-wave PAW DFT, in periodic amorphous cells of 52 to 72 metal atoms that a learned potential quenched and r²SCAN relaxed. r²SCAN found the structures, and the hybrids are single points there. DD-PBE0 has 1/ε∞ of exact exchange, and HISS is a double range-separated hybrid. \"HSE06, relaxed\" is no single point, but has each structure converged again in HSE06. At each charge DFT relaxed starting structures about the site, and for a full shell that stayed there a learned potential proposed more. The lowest form at the site was taken, which needn't be the lowest in the cell. Where hops were searched, it then settled, step by step, into any lower minimum that it reaches with its electrons kept, either over less than 0.2 eV or, if that minimum is no hop away, by a way no higher than its lowest hop. Values are for the settled form unless they say otherwise. No search was made for single electrons on one or two Ti ions, which r²SCAN may not hold. A vacancy lies at that O site of the perfect film which is left over when all O are matched to those by the least movement, so it can move while trapped electrons stay on some of the same metals. An ionised one often settles at another site, and its main level then includes that move. Annealing, which wasn't done, would let an ionised one find lower sites and the glass close up further about it, and so raise its levels. Where no other start held two electrons, some moved metals or an O by 1 to 3 Å to make room for them, and how fast such a form arises is unknown. A hop moves an O or H by over 1.5 Å to another site, or changes what an H is bonded to. It keeps any trapped electrons at every minimum and saddle on its way, and in r²SCAN has a barrier back of at least 0.15 eV. Its barrier is r²SCAN's highest saddle over the start, with no zero-point energy or correction for images. Where it has several, those within 0.1 eV of that one were tested too, and some lower ones, as where its prefactor is large. Its rate adds the waiting time over any of them that lengthens the wait by a quarter or more in some method. An untested one may still be the slowest. A rate is along that one way, and counts no time in any minimum but the start. A hop's end may fall further. A single hop may be undone, so these aren't the activation energies of diffusion. A hop is a site's lowest of its sort in r²SCAN, even where the defect would sooner ionise. A site has no value where none of that sort was converged, and may have none where its search suggests a lower one, so those that have one needn't be typical. Nor has it one in a method in which the hop is shallow, with a filled level at its start or a counted saddle over the conduction edge or within 0.3 eV of it. Rates are from harmonic transition-state theory with quantum modes and no thermal expansion, times Skodje and Truhlar's tunnelling factor for a parabolic barrier. A prefactor is one saddle's rate divided by exp(−barrier/kT), so it includes the zero-point energy, which the barrier leaves out. Every method's rate has r²SCAN's prefactor, in which any other mode within 15 cm⁻¹ of zero counts as 15. Two sites of a cell that give the same values, as where they lead to one form, count once. The methods share their sites, so they can agree on a difference that is only the sites' scatter, and the margin is only about one standard error of a difference. A random sample of defects was repeated, across some tens of amorphous oxides of In or Sn with various other cations. Against the RPA at the same structures, 227 barriers differed by 14% of their mean in r²SCAN, 8% in HSE06, 7% in DD-PBE0 and 18% in HISS (root mean squares). On average r²SCAN's were 7% lower, and HISS's 7% higher. The following tests are of the same methods in amorphous In–Ga–Zn oxides, and not in this film. Converged again in cells eight times as large, in r²SCAN at the lower cutoff, 61 barriers moved by 0.10 eV (root mean square; 12% of their mean), and most where the defect rearranges the film widely. Nine more had saddles whose filled level lay over r²SCAN's conduction edge or within 0.3 eV of it, and at least four of those ionised. Even with their electrons kept at the defect, the nine fell by 25% on average (17% in HSE06 at those structures), and two by over 75%. Nothing that this method gives for defects in this film has been checked against measurements. Against six measured amorphous oxides with Sn or Mg, HSE06's gaps were on average 31% too narrow, and HISS's and DD-PBE0's 12 and 15% off (root mean squares). What follows is of the same method in oxides of In, Ga and Zn alone. We found no measured barrier or rate that is known to be this defect's, so these values are unchecked. Models of films' anneals and transistors' drift that were built on like calculations have missed their tests against measurements."}, {"for": ["In:Nb = 5:1, in cells of 160 atoms, cooled at 30 K/ps"], "about": "Plane-wave PAW DFT, in periodic amorphous cells of 52 to 72 metal atoms that a learned potential quenched and r²SCAN relaxed. r²SCAN found the structures, and the hybrids are single points there. DD-PBE0 has 1/ε∞ of exact exchange, and HISS is a double range-separated hybrid. \"HSE06, relaxed\" is no single point, but has each structure converged again in HSE06. At each charge DFT relaxed starting structures about the site, and for a full shell that stayed there a learned potential proposed more. The lowest form at the site was taken, which needn't be the lowest in the cell. Where hops were searched, it then settled, step by step, into any lower minimum that it reaches with its electrons kept, either over less than 0.2 eV or, if that minimum is no hop away, by a way no higher than its lowest hop. Values are for the settled form unless they say otherwise. No search was made for single electrons on one or two Nb ions, which r²SCAN may not hold. A vacancy lies at that O site of the perfect film which is left over when all O are matched to those by the least movement, so it can move while trapped electrons stay on some of the same metals. An ionised one often settles at another site, and its main level then includes that move. Annealing, which wasn't done, would let an ionised one find lower sites and the glass close up further about it, and so raise its levels. Where no other start held two electrons, some moved metals or an O by 1 to 3 Å to make room for them, and how fast such a form arises is unknown. A hop moves an O or H by over 1.5 Å to another site, or changes what an H is bonded to. It keeps any trapped electrons at every minimum and saddle on its way, and in r²SCAN has a barrier back of at least 0.15 eV. Its barrier is r²SCAN's highest saddle over the start, with no zero-point energy or correction for images. Where it has several, those within 0.1 eV of that one were tested too, and some lower ones, as where its prefactor is large. Its rate adds the waiting time over any of them that lengthens the wait by a quarter or more in some method. An untested one may still be the slowest. A rate is along that one way, and counts no time in any minimum but the start. A hop's end may fall further. A single hop may be undone, so these aren't the activation energies of diffusion. A hop is a site's lowest of its sort in r²SCAN, even where the defect would sooner ionise. A site has no value where none of that sort was converged, and may have none where its search suggests a lower one, so those that have one needn't be typical. Nor has it one in a method in which the hop is shallow, with a filled level at its start or a counted saddle over the conduction edge or within 0.3 eV of it. Rates are from harmonic transition-state theory with quantum modes and no thermal expansion, times Skodje and Truhlar's tunnelling factor for a parabolic barrier. A prefactor is one saddle's rate divided by exp(−barrier/kT), so it includes the zero-point energy, which the barrier leaves out. Every method's rate has r²SCAN's prefactor, in which any other mode within 15 cm⁻¹ of zero counts as 15. Two sites of a cell that give the same values, as where they lead to one form, count once. The methods share their sites, so they can agree on a difference that is only the sites' scatter, and the margin is only about one standard error of a difference. A random sample of defects was repeated, across some tens of amorphous oxides of In or Sn with various other cations. Against the RPA at the same structures, 227 barriers differed by 14% of their mean in r²SCAN, 8% in HSE06, 7% in DD-PBE0 and 18% in HISS (root mean squares). On average r²SCAN's were 7% lower, and HISS's 7% higher. The following tests are of the same methods in amorphous In–Ga–Zn oxides, and not in this film. Converged again in cells eight times as large, in r²SCAN at the lower cutoff, 61 barriers moved by 0.10 eV (root mean square; 12% of their mean), and most where the defect rearranges the film widely. Nine more had saddles whose filled level lay over r²SCAN's conduction edge or within 0.3 eV of it, and at least four of those ionised. Even with their electrons kept at the defect, the nine fell by 25% on average (17% in HSE06 at those structures), and two by over 75%. Nothing that this method gives for defects in this film has been checked against measurements. Against six measured amorphous oxides with Sn or Mg, HSE06's gaps were on average 31% too narrow, and HISS's and DD-PBE0's 12 and 15% off (root mean squares). What follows is of the same method in oxides of In, Ga and Zn alone. We found no measured barrier or rate that is known to be this defect's, so these values are unchecked. Models of films' anneals and transistors' drift that were built on like calculations have missed their tests against measurements."}, {"for": ["In:Ta = 5:1, in cells of 160 atoms, cooled at 30 K/ps"], "about": "Plane-wave PAW DFT, in periodic amorphous cells of 52 to 72 metal atoms that a learned potential quenched and r²SCAN relaxed. r²SCAN found the structures, and the hybrids are single points there. DD-PBE0 has 1/ε∞ of exact exchange, and HISS is a double range-separated hybrid. \"HSE06, relaxed\" is no single point, but has each structure converged again in HSE06. At each charge DFT relaxed starting structures about the site, and for a full shell that stayed there a learned potential proposed more. The lowest form at the site was taken, which needn't be the lowest in the cell. Where hops were searched, it then settled, step by step, into any lower minimum that it reaches with its electrons kept, either over less than 0.2 eV or, if that minimum is no hop away, by a way no higher than its lowest hop. Values are for the settled form unless they say otherwise. No search was made for single electrons on one or two Ta ions, which r²SCAN may not hold. A vacancy lies at that O site of the perfect film which is left over when all O are matched to those by the least movement, so it can move while trapped electrons stay on some of the same metals. An ionised one often settles at another site, and its main level then includes that move. Annealing, which wasn't done, would let an ionised one find lower sites and the glass close up further about it, and so raise its levels. Where no other start held two electrons, some moved metals or an O by 1 to 3 Å to make room for them, and how fast such a form arises is unknown. A hop moves an O or H by over 1.5 Å to another site, or changes what an H is bonded to. It keeps any trapped electrons at every minimum and saddle on its way, and in r²SCAN has a barrier back of at least 0.15 eV. Its barrier is r²SCAN's highest saddle over the start, with no zero-point energy or correction for images. Where it has several, those within 0.1 eV of that one were tested too, and some lower ones, as where its prefactor is large. Its rate adds the waiting time over any of them that lengthens the wait by a quarter or more in some method. An untested one may still be the slowest. A rate is along that one way, and counts no time in any minimum but the start. A hop's end may fall further. A single hop may be undone, so these aren't the activation energies of diffusion. A hop is a site's lowest of its sort in r²SCAN, even where the defect would sooner ionise. A site has no value where none of that sort was converged, and may have none where its search suggests a lower one, so those that have one needn't be typical. Nor has it one in a method in which the hop is shallow, with a filled level at its start or a counted saddle over the conduction edge or within 0.3 eV of it. Rates are from harmonic transition-state theory with quantum modes and no thermal expansion, times Skodje and Truhlar's tunnelling factor for a parabolic barrier. A prefactor is one saddle's rate divided by exp(−barrier/kT), so it includes the zero-point energy, which the barrier leaves out. Every method's rate has r²SCAN's prefactor, in which any other mode within 15 cm⁻¹ of zero counts as 15. Two sites of a cell that give the same values, as where they lead to one form, count once. The methods share their sites, so they can agree on a difference that is only the sites' scatter, and the margin is only about one standard error of a difference. A random sample of defects was repeated, across some tens of amorphous oxides of In or Sn with various other cations. Against the RPA at the same structures, 227 barriers differed by 14% of their mean in r²SCAN, 8% in HSE06, 7% in DD-PBE0 and 18% in HISS (root mean squares). On average r²SCAN's were 7% lower, and HISS's 7% higher. The following tests are of the same methods in amorphous In–Ga–Zn oxides, and not in this film. Converged again in cells eight times as large, in r²SCAN at the lower cutoff, 61 barriers moved by 0.10 eV (root mean square; 12% of their mean), and most where the defect rearranges the film widely. Nine more had saddles whose filled level lay over r²SCAN's conduction edge or within 0.3 eV of it, and at least four of those ionised. Even with their electrons kept at the defect, the nine fell by 25% on average (17% in HSE06 at those structures), and two by over 75%. Nothing that this method gives for defects in this film has been checked against measurements. Against six measured amorphous oxides with Sn or Mg, HSE06's gaps were on average 31% too narrow, and HISS's and DD-PBE0's 12 and 15% off (root mean squares). What follows is of the same method in oxides of In, Ga and Zn alone. We found no measured barrier or rate that is known to be this defect's, so these values are unchecked. Models of films' anneals and transistors' drift that were built on like calculations have missed their tests against measurements."}, {"for": ["In:W = 5:1, in cells of 165 atoms, cooled at 30 K/ps"], "about": "Plane-wave PAW DFT, in periodic amorphous cells of 52 to 72 metal atoms that a learned potential quenched and r²SCAN relaxed. r²SCAN found the structures, and the hybrids are single points there. DD-PBE0 has 1/ε∞ of exact exchange, and HISS is a double range-separated hybrid. \"HSE06, relaxed\" is no single point, but has each structure converged again in HSE06. At each charge DFT relaxed starting structures about the site, and for a full shell that stayed there a learned potential proposed more. The lowest form at the site was taken, which needn't be the lowest in the cell. Where hops were searched, it then settled, step by step, into any lower minimum that it reaches with its electrons kept, either over less than 0.2 eV or, if that minimum is no hop away, by a way no higher than its lowest hop. Values are for the settled form unless they say otherwise. No search was made for single electrons on one or two W ions, which r²SCAN may not hold. A vacancy lies at that O site of the perfect film which is left over when all O are matched to those by the least movement, so it can move while trapped electrons stay on some of the same metals. An ionised one often settles at another site, and its main level then includes that move. Annealing, which wasn't done, would let an ionised one find lower sites and the glass close up further about it, and so raise its levels. Where no other start held two electrons, some moved metals or an O by 1 to 3 Å to make room for them, and how fast such a form arises is unknown. A hop moves an O or H by over 1.5 Å to another site, or changes what an H is bonded to. It keeps any trapped electrons at every minimum and saddle on its way, and in r²SCAN has a barrier back of at least 0.15 eV. Its barrier is r²SCAN's highest saddle over the start, with no zero-point energy or correction for images. Where it has several, those within 0.1 eV of that one were tested too, and some lower ones, as where its prefactor is large. Its rate adds the waiting time over any of them that lengthens the wait by a quarter or more in some method. An untested one may still be the slowest. A rate is along that one way, and counts no time in any minimum but the start. A hop's end may fall further. A single hop may be undone, so these aren't the activation energies of diffusion. A hop is a site's lowest of its sort in r²SCAN, even where the defect would sooner ionise. A site has no value where none of that sort was converged, and may have none where its search suggests a lower one, so those that have one needn't be typical. Nor has it one in a method in which the hop is shallow, with a filled level at its start or a counted saddle over the conduction edge or within 0.3 eV of it. Rates are from harmonic transition-state theory with quantum modes and no thermal expansion, times Skodje and Truhlar's tunnelling factor for a parabolic barrier. A prefactor is one saddle's rate divided by exp(−barrier/kT), so it includes the zero-point energy, which the barrier leaves out. Every method's rate has r²SCAN's prefactor, in which any other mode within 15 cm⁻¹ of zero counts as 15. Two sites of a cell that give the same values, as where they lead to one form, count once. The methods share their sites, so they can agree on a difference that is only the sites' scatter, and the margin is only about one standard error of a difference. A random sample of defects was repeated, across some tens of amorphous oxides of In or Sn with various other cations. Against the RPA at the same structures, 227 barriers differed by 14% of their mean in r²SCAN, 8% in HSE06, 7% in DD-PBE0 and 18% in HISS (root mean squares). On average r²SCAN's were 7% lower, and HISS's 7% higher. The following tests are of the same methods in amorphous In–Ga–Zn oxides, and not in this film. Converged again in cells eight times as large, in r²SCAN at the lower cutoff, 61 barriers moved by 0.10 eV (root mean square; 12% of their mean), and most where the defect rearranges the film widely. Nine more had saddles whose filled level lay over r²SCAN's conduction edge or within 0.3 eV of it, and at least four of those ionised. Even with their electrons kept at the defect, the nine fell by 25% on average (17% in HSE06 at those structures), and two by over 75%. Nothing that this method gives for defects in this film has been checked against measurements. Against six measured amorphous oxides with Sn or Mg, HSE06's gaps were on average 31% too narrow, and HISS's and DD-PBE0's 12 and 15% off (root mean squares). What follows is of the same method in oxides of In, Ga and Zn alone. We found no measured barrier or rate that is known to be this defect's, so these values are unchecked. Models of films' anneals and transistors' drift that were built on like calculations have missed their tests against measurements."}], "members": [{"member": "In₂O₃, in cells of 150 atoms, cooled at 30 K/ps", "note": "Over 20 of 24 sites, with a standard error of about 0.55.", "r²SCAN": 8.0, "HSE06": 8.2, "DD-PBE0": 8.2, "HISS": 8.1, "HSE06, relaxed": 8.2}, {"member": "In:Mg = 5:1, in cells of 145 atoms, cooled at 30 K/ps", "note": "Over 21 of 24 sites, with a standard error of about 0.34.", "r²SCAN": 8.6, "HSE06": 8.3, "DD-PBE0": 8.3, "HISS": 7.9, "HSE06, relaxed": 8.4}, {"member": "In:Zn = 5:1, in cells of 174 atoms, cooled at 30 K/ps", "note": "Over 21 of 28 sites, with a standard error of about 0.37. At 1 of the 28 sites the hop is too fast for the theory in some method, and the mean takes its formula's rate all the same, up to kT/h.", "r²SCAN": 9.3, "HSE06": 9.3, "DD-PBE0": 9.2, "HISS": 9.0, "HSE06, relaxed": 9.2}, {"member": "In:Sc = 5:1, in cells of 150 atoms, cooled at 30 K/ps", "note": "Over 11 of 12 sites, with a standard error of about 0.90.", "r²SCAN": 8.6, "HSE06": 8.4, "DD-PBE0": 8.4, "HISS": 8.1, "HSE06, relaxed": 8.4}, {"member": "In:Y = 5:1, in cells of 150 atoms, cooled at 30 K/ps", "note": "Over 11 of 12 sites, with a standard error of about 0.89.", "r²SCAN": 8.2, "HSE06": 8.0, "DD-PBE0": 8.0, "HISS": 7.5, "HSE06, relaxed": 8.0}, {"member": "In:La = 5:1, in cells of 150 atoms, cooled at 30 K/ps", "note": "Over 12 of 12 sites, with a standard error of about 0.43. At 3 of the 12 sites the hop is too fast for the theory in some method, and the mean takes its formula's rate all the same, up to kT/h.", "r²SCAN": 9.6, "HSE06": 9.9, "DD-PBE0": 9.9, "HISS": 10.1}, {"member": "In:Si = 5:1, in cells of 155 atoms, cooled at 30 K/ps", "note": "Over 19 of 24 sites, with a standard error of about 0.69.", "r²SCAN": 8.0, "HSE06": 7.8, "DD-PBE0": 7.8, "HISS": 7.4, "HSE06, relaxed": 7.8}, {"member": "In:Ge = 5:1, in cells of 155 atoms, cooled at 30 K/ps", "note": "Over 20 of 24 sites, with a standard error of about 0.49. At 1 of the 24 sites the hop is too fast for the theory in some method, and the mean takes its formula's rate all the same, up to kT/h.", "r²SCAN": 8.3, "HSE06": 8.2, "DD-PBE0": 8.1, "HISS": 7.7, "HSE06, relaxed": 8.3}, {"member": "In:Sn = 5:1, in cells of 155 atoms, cooled at 30 K/ps", "note": "Over 19 of 24 sites, with a standard error of about 0.61.", "r²SCAN": 7.7, "HSE06": 7.5, "DD-PBE0": 7.5, "HISS": 7.0, "HSE06, relaxed": 7.4}, {"member": "In:Ti = 5:1, in cells of 155 atoms, cooled at 30 K/ps", "note": "Over 23 of 24 sites, with a standard error of about 0.54. At 1 of the 24 sites the hop is too fast for the theory in some method, and the mean takes its formula's rate all the same, up to kT/h.", "r²SCAN": 8.9, "HSE06": 9.0, "DD-PBE0": 9.0, "HISS": 8.7}, {"member": "In:Hf = 5:1, in cells of 155 atoms, cooled at 30 K/ps", "note": "Over 19 of 24 sites, with a standard error of about 0.50. At 3 of the 24 sites the hop is too fast for the theory in some method, and the mean takes its formula's rate all the same, up to kT/h.", "r²SCAN": 8.5, "HSE06": 8.6, "DD-PBE0": 8.6, "HISS": 8.4, "HSE06, relaxed": 8.7}, {"member": "In:Sb = 5:1, in cells of 160 atoms, cooled at 30 K/ps", "note": "Over 10 of 12 sites, with a standard error of about 0.53.", "r²SCAN": 9.2, "HSE06": 8.9, "DD-PBE0": 8.9, "HISS": 8.3, "HSE06, relaxed": 9.0}, {"member": "In:Nb = 5:1, in cells of 160 atoms, cooled at 30 K/ps", "note": "Over 11 of 12 sites, with a standard error of about 0.51. At 1 of the 12 sites the hop is too fast for the theory in some method, and the mean takes its formula's rate all the same, up to kT/h.", "r²SCAN": 8.5, "HSE06": 8.6, "DD-PBE0": 8.5, "HISS": 8.3, "HSE06, relaxed": 8.5}, {"member": "In:Ta = 5:1, in cells of 160 atoms, cooled at 30 K/ps", "note": "Over 11 of 12 sites, with a standard error of about 0.67. At 2 of the 12 sites the hop is too fast for the theory in some method, and the mean takes its formula's rate all the same, up to kT/h.", "r²SCAN": 8.8, "HSE06": 8.7, "DD-PBE0": 8.7, "HISS": 8.3, "HSE06, relaxed": 8.6}, {"member": "In:W = 5:1, in cells of 165 atoms, cooled at 30 K/ps", "note": "Over 19 of 24 sites, with a standard error of about 0.69.", "r²SCAN": 8.0, "HSE06": 7.9, "DD-PBE0": 7.9, "HISS": 7.6, "HSE06, relaxed": 8.0}], "agreement": {"margin": 1.28, "all methods": {"on_each_member's_sign": {"agree": 15, "disagree": 0}, "on_each_pair's_order": {"agree": 9, "disagree": 0, "too_close_to_tell": 96}}, "HSE06 against r²SCAN": {"on_each_member's_sign": {"agree": 15, "disagree": 0}, "on_each_pair's_order": {"agree": 10, "disagree": 0, "too_close_to_tell": 95}, "mean_difference": -0.06, "mean_absolute_difference_as_percent_of_the_mean_size": 2.0, "mean_absolute_difference_in_changes_between_members_as_percent_of_their_mean_size": null}, "DD-PBE0 against r²SCAN": {"on_each_member's_sign": {"agree": 15, "disagree": 0}, "on_each_pair's_order": {"agree": 10, "disagree": 0, "too_close_to_tell": 95}, "mean_difference": -0.08, "mean_absolute_difference_as_percent_of_the_mean_size": 2.0, "mean_absolute_difference_in_changes_between_members_as_percent_of_their_mean_size": null}, "HISS against r²SCAN": {"on_each_member's_sign": {"agree": 15, "disagree": 0}, "on_each_pair's_order": {"agree": 10, "disagree": 0, "too_close_to_tell": 95}, "mean_difference": -0.387, "mean_absolute_difference_as_percent_of_the_mean_size": 5.5, "mean_absolute_difference_in_changes_between_members_as_percent_of_their_mean_size": null}, "HSE06, relaxed against r²SCAN": {"on_each_member's_sign": {"agree": 13, "disagree": 0}, "on_each_pair's_order": {"agree": 3, "disagree": 0, "too_close_to_tell": 75}, "mean_difference": -0.0923, "mean_absolute_difference_as_percent_of_the_mean_size": 1.8, "mean_absolute_difference_in_changes_between_members_as_percent_of_their_mean_size": null}}}, {"quantity": "the mean over sites of the barrier of the lowest hop found at charge 0 (the vacancy moves), in eV", "methods_and_checks": [{"for": ["In:Mg = 5:1, in cells of 145 atoms, cooled at 30 K/ps", "In:Sc = 5:1, in cells of 150 atoms, cooled at 30 K/ps", "In:Y = 5:1, in cells of 150 atoms, cooled at 30 K/ps", "In:La = 5:1, in cells of 150 atoms, cooled at 30 K/ps", "In:Si = 5:1, in cells of 155 atoms, cooled at 30 K/ps", "In:Ge = 5:1, in cells of 155 atoms, cooled at 30 K/ps", "In:Sn = 5:1, in cells of 155 atoms, cooled at 30 K/ps", "In:Hf = 5:1, in cells of 155 atoms, cooled at 30 K/ps"], "about": "Plane-wave PAW DFT, in periodic amorphous cells of 52 to 72 metal atoms that a learned potential quenched and r²SCAN relaxed. r²SCAN found the structures, and the hybrids are single points there. DD-PBE0 has 1/ε∞ of exact exchange, and HISS is a double range-separated hybrid. \"HSE06, relaxed\" is no single point, but has each structure converged again in HSE06. At each charge DFT relaxed starting structures about the site, and for a full shell that stayed there a learned potential proposed more. The lowest form at the site was taken, which needn't be the lowest in the cell. Where hops were searched, it then settled, step by step, into any lower minimum that it reaches with its electrons kept, either over less than 0.2 eV or, if that minimum is no hop away, by a way no higher than its lowest hop. Values are for the settled form unless they say otherwise. A vacancy lies at that O site of the perfect film which is left over when all O are matched to those by the least movement, so it can move while trapped electrons stay on some of the same metals. An ionised one often settles at another site, and its main level then includes that move. Annealing, which wasn't done, would let an ionised one find lower sites and the glass close up further about it, and so raise its levels. Where no other start held two electrons, some moved metals or an O by 1 to 3 Å to make room for them, and how fast such a form arises is unknown. A hop moves an O or H by over 1.5 Å to another site, or changes what an H is bonded to. It keeps any trapped electrons at every minimum and saddle on its way, and in r²SCAN has a barrier back of at least 0.15 eV. Its barrier is r²SCAN's highest saddle over the start, with no zero-point energy or correction for images. Where it has several, those within 0.1 eV of that one were tested too, and some lower ones, as where its prefactor is large. Its rate adds the waiting time over any of them that lengthens the wait by a quarter or more in some method. An untested one may still be the slowest. A rate is along that one way, and counts no time in any minimum but the start. A hop's end may fall further. A single hop may be undone, so these aren't the activation energies of diffusion. A hop is a site's lowest of its sort in r²SCAN, even where the defect would sooner ionise. A site has no value where none of that sort was converged, and may have none where its search suggests a lower one, so those that have one needn't be typical. Nor has it one in a method in which the hop is shallow, with a filled level at its start or a counted saddle over the conduction edge or within 0.3 eV of it. Two sites of a cell that give the same values, as where they lead to one form, count once. The methods share their sites, so they can agree on a difference that is only the sites' scatter, and the margin is only about one standard error of a difference. A random sample of defects was repeated, across some tens of amorphous oxides of In or Sn with various other cations. Against the RPA at the same structures, 227 barriers differed by 14% of their mean in r²SCAN, 8% in HSE06, 7% in DD-PBE0 and 18% in HISS (root mean squares). On average r²SCAN's were 7% lower, and HISS's 7% higher. The following tests are of the same methods in amorphous In–Ga–Zn oxides, and not in this film. Converged again in cells eight times as large, in r²SCAN at the lower cutoff, 61 barriers moved by 0.10 eV (root mean square; 12% of their mean), and most where the defect rearranges the film widely. Nine more had saddles whose filled level lay over r²SCAN's conduction edge or within 0.3 eV of it, and at least four of those ionised. Even with their electrons kept at the defect, the nine fell by 25% on average (17% in HSE06 at those structures), and two by over 75%. Nothing that this method gives for defects in this film has been checked against measurements. Against six measured amorphous oxides with Sn or Mg, HSE06's gaps were on average 31% too narrow, and HISS's and DD-PBE0's 12 and 15% off (root mean squares). What follows is of the same method in oxides of In, Ga and Zn alone. We found no measured barrier or rate that is known to be this defect's, so these values are unchecked. Models of films' anneals and transistors' drift that were built on like calculations have missed their tests against measurements."}, {"for": ["In:Ti = 5:1, in cells of 155 atoms, cooled at 30 K/ps"], "about": "Plane-wave PAW DFT, in periodic amorphous cells of 52 to 72 metal atoms that a learned potential quenched and r²SCAN relaxed. r²SCAN found the structures, and the hybrids are single points there. DD-PBE0 has 1/ε∞ of exact exchange, and HISS is a double range-separated hybrid. \"HSE06, relaxed\" is no single point, but has each structure converged again in HSE06. At each charge DFT relaxed starting structures about the site, and for a full shell that stayed there a learned potential proposed more. The lowest form at the site was taken, which needn't be the lowest in the cell. Where hops were searched, it then settled, step by step, into any lower minimum that it reaches with its electrons kept, either over less than 0.2 eV or, if that minimum is no hop away, by a way no higher than its lowest hop. Values are for the settled form unless they say otherwise. No search was made for single electrons on one or two Ti ions, which r²SCAN may not hold. A vacancy lies at that O site of the perfect film which is left over when all O are matched to those by the least movement, so it can move while trapped electrons stay on some of the same metals. An ionised one often settles at another site, and its main level then includes that move. Annealing, which wasn't done, would let an ionised one find lower sites and the glass close up further about it, and so raise its levels. Where no other start held two electrons, some moved metals or an O by 1 to 3 Å to make room for them, and how fast such a form arises is unknown. A hop moves an O or H by over 1.5 Å to another site, or changes what an H is bonded to. It keeps any trapped electrons at every minimum and saddle on its way, and in r²SCAN has a barrier back of at least 0.15 eV. Its barrier is r²SCAN's highest saddle over the start, with no zero-point energy or correction for images. Where it has several, those within 0.1 eV of that one were tested too, and some lower ones, as where its prefactor is large. Its rate adds the waiting time over any of them that lengthens the wait by a quarter or more in some method. An untested one may still be the slowest. A rate is along that one way, and counts no time in any minimum but the start. A hop's end may fall further. A single hop may be undone, so these aren't the activation energies of diffusion. A hop is a site's lowest of its sort in r²SCAN, even where the defect would sooner ionise. A site has no value where none of that sort was converged, and may have none where its search suggests a lower one, so those that have one needn't be typical. Nor has it one in a method in which the hop is shallow, with a filled level at its start or a counted saddle over the conduction edge or within 0.3 eV of it. Two sites of a cell that give the same values, as where they lead to one form, count once. The methods share their sites, so they can agree on a difference that is only the sites' scatter, and the margin is only about one standard error of a difference. A random sample of defects was repeated, across some tens of amorphous oxides of In or Sn with various other cations. Against the RPA at the same structures, 227 barriers differed by 14% of their mean in r²SCAN, 8% in HSE06, 7% in DD-PBE0 and 18% in HISS (root mean squares). On average r²SCAN's were 7% lower, and HISS's 7% higher. The following tests are of the same methods in amorphous In–Ga–Zn oxides, and not in this film. Converged again in cells eight times as large, in r²SCAN at the lower cutoff, 61 barriers moved by 0.10 eV (root mean square; 12% of their mean), and most where the defect rearranges the film widely. Nine more had saddles whose filled level lay over r²SCAN's conduction edge or within 0.3 eV of it, and at least four of those ionised. Even with their electrons kept at the defect, the nine fell by 25% on average (17% in HSE06 at those structures), and two by over 75%. Nothing that this method gives for defects in this film has been checked against measurements. Against six measured amorphous oxides with Sn or Mg, HSE06's gaps were on average 31% too narrow, and HISS's and DD-PBE0's 12 and 15% off (root mean squares). What follows is of the same method in oxides of In, Ga and Zn alone. We found no measured barrier or rate that is known to be this defect's, so these values are unchecked. Models of films' anneals and transistors' drift that were built on like calculations have missed their tests against measurements."}, {"for": ["In:Nb = 5:1, in cells of 160 atoms, cooled at 30 K/ps"], "about": "Plane-wave PAW DFT, in periodic amorphous cells of 52 to 72 metal atoms that a learned potential quenched and r²SCAN relaxed. r²SCAN found the structures, and the hybrids are single points there. DD-PBE0 has 1/ε∞ of exact exchange, and HISS is a double range-separated hybrid. \"HSE06, relaxed\" is no single point, but has each structure converged again in HSE06. At each charge DFT relaxed starting structures about the site, and for a full shell that stayed there a learned potential proposed more. The lowest form at the site was taken, which needn't be the lowest in the cell. Where hops were searched, it then settled, step by step, into any lower minimum that it reaches with its electrons kept, either over less than 0.2 eV or, if that minimum is no hop away, by a way no higher than its lowest hop. Values are for the settled form unless they say otherwise. No search was made for single electrons on one or two Nb ions, which r²SCAN may not hold. A vacancy lies at that O site of the perfect film which is left over when all O are matched to those by the least movement, so it can move while trapped electrons stay on some of the same metals. An ionised one often settles at another site, and its main level then includes that move. Annealing, which wasn't done, would let an ionised one find lower sites and the glass close up further about it, and so raise its levels. Where no other start held two electrons, some moved metals or an O by 1 to 3 Å to make room for them, and how fast such a form arises is unknown. A hop moves an O or H by over 1.5 Å to another site, or changes what an H is bonded to. It keeps any trapped electrons at every minimum and saddle on its way, and in r²SCAN has a barrier back of at least 0.15 eV. Its barrier is r²SCAN's highest saddle over the start, with no zero-point energy or correction for images. Where it has several, those within 0.1 eV of that one were tested too, and some lower ones, as where its prefactor is large. Its rate adds the waiting time over any of them that lengthens the wait by a quarter or more in some method. An untested one may still be the slowest. A rate is along that one way, and counts no time in any minimum but the start. A hop's end may fall further. A single hop may be undone, so these aren't the activation energies of diffusion. A hop is a site's lowest of its sort in r²SCAN, even where the defect would sooner ionise. A site has no value where none of that sort was converged, and may have none where its search suggests a lower one, so those that have one needn't be typical. Nor has it one in a method in which the hop is shallow, with a filled level at its start or a counted saddle over the conduction edge or within 0.3 eV of it. Two sites of a cell that give the same values, as where they lead to one form, count once. The methods share their sites, so they can agree on a difference that is only the sites' scatter, and the margin is only about one standard error of a difference. A random sample of defects was repeated, across some tens of amorphous oxides of In or Sn with various other cations. Against the RPA at the same structures, 227 barriers differed by 14% of their mean in r²SCAN, 8% in HSE06, 7% in DD-PBE0 and 18% in HISS (root mean squares). On average r²SCAN's were 7% lower, and HISS's 7% higher. The following tests are of the same methods in amorphous In–Ga–Zn oxides, and not in this film. Converged again in cells eight times as large, in r²SCAN at the lower cutoff, 61 barriers moved by 0.10 eV (root mean square; 12% of their mean), and most where the defect rearranges the film widely. Nine more had saddles whose filled level lay over r²SCAN's conduction edge or within 0.3 eV of it, and at least four of those ionised. Even with their electrons kept at the defect, the nine fell by 25% on average (17% in HSE06 at those structures), and two by over 75%. Nothing that this method gives for defects in this film has been checked against measurements. Against six measured amorphous oxides with Sn or Mg, HSE06's gaps were on average 31% too narrow, and HISS's and DD-PBE0's 12 and 15% off (root mean squares). What follows is of the same method in oxides of In, Ga and Zn alone. We found no measured barrier or rate that is known to be this defect's, so these values are unchecked. Models of films' anneals and transistors' drift that were built on like calculations have missed their tests against measurements."}, {"for": ["In:W = 5:1, in cells of 165 atoms, cooled at 30 K/ps"], "about": "Plane-wave PAW DFT, in periodic amorphous cells of 52 to 72 metal atoms that a learned potential quenched and r²SCAN relaxed. r²SCAN found the structures, and the hybrids are single points there. DD-PBE0 has 1/ε∞ of exact exchange, and HISS is a double range-separated hybrid. \"HSE06, relaxed\" is no single point, but has each structure converged again in HSE06. At each charge DFT relaxed starting structures about the site, and for a full shell that stayed there a learned potential proposed more. The lowest form at the site was taken, which needn't be the lowest in the cell. Where hops were searched, it then settled, step by step, into any lower minimum that it reaches with its electrons kept, either over less than 0.2 eV or, if that minimum is no hop away, by a way no higher than its lowest hop. Values are for the settled form unless they say otherwise. No search was made for single electrons on one or two W ions, which r²SCAN may not hold. A vacancy lies at that O site of the perfect film which is left over when all O are matched to those by the least movement, so it can move while trapped electrons stay on some of the same metals. An ionised one often settles at another site, and its main level then includes that move. Annealing, which wasn't done, would let an ionised one find lower sites and the glass close up further about it, and so raise its levels. Where no other start held two electrons, some moved metals or an O by 1 to 3 Å to make room for them, and how fast such a form arises is unknown. A hop moves an O or H by over 1.5 Å to another site, or changes what an H is bonded to. It keeps any trapped electrons at every minimum and saddle on its way, and in r²SCAN has a barrier back of at least 0.15 eV. Its barrier is r²SCAN's highest saddle over the start, with no zero-point energy or correction for images. Where it has several, those within 0.1 eV of that one were tested too, and some lower ones, as where its prefactor is large. Its rate adds the waiting time over any of them that lengthens the wait by a quarter or more in some method. An untested one may still be the slowest. A rate is along that one way, and counts no time in any minimum but the start. A hop's end may fall further. A single hop may be undone, so these aren't the activation energies of diffusion. A hop is a site's lowest of its sort in r²SCAN, even where the defect would sooner ionise. A site has no value where none of that sort was converged, and may have none where its search suggests a lower one, so those that have one needn't be typical. Nor has it one in a method in which the hop is shallow, with a filled level at its start or a counted saddle over the conduction edge or within 0.3 eV of it. Two sites of a cell that give the same values, as where they lead to one form, count once. The methods share their sites, so they can agree on a difference that is only the sites' scatter, and the margin is only about one standard error of a difference. A random sample of defects was repeated, across some tens of amorphous oxides of In or Sn with various other cations. Against the RPA at the same structures, 227 barriers differed by 14% of their mean in r²SCAN, 8% in HSE06, 7% in DD-PBE0 and 18% in HISS (root mean squares). On average r²SCAN's were 7% lower, and HISS's 7% higher. The following tests are of the same methods in amorphous In–Ga–Zn oxides, and not in this film. Converged again in cells eight times as large, in r²SCAN at the lower cutoff, 61 barriers moved by 0.10 eV (root mean square; 12% of their mean), and most where the defect rearranges the film widely. Nine more had saddles whose filled level lay over r²SCAN's conduction edge or within 0.3 eV of it, and at least four of those ionised. Even with their electrons kept at the defect, the nine fell by 25% on average (17% in HSE06 at those structures), and two by over 75%. Nothing that this method gives for defects in this film has been checked against measurements. Against six measured amorphous oxides with Sn or Mg, HSE06's gaps were on average 31% too narrow, and HISS's and DD-PBE0's 12 and 15% off (root mean squares). What follows is of the same method in oxides of In, Ga and Zn alone. We found no measured barrier or rate that is known to be this defect's, so these values are unchecked. Models of films' anneals and transistors' drift that were built on like calculations have missed their tests against measurements."}], "members": [{"member": "In:Mg = 5:1, in cells of 145 atoms, cooled at 30 K/ps", "note": "Over 6 of 24 sites, with a standard error of about 0.15. In r²SCAN the defect would probably ionise first at 6 of them, and the hop is shallow at 6 of them, where a larger cell would probably lower its barrier.", "DD-PBE0": 1.6}, {"member": "In:Sc = 5:1, in cells of 150 atoms, cooled at 30 K/ps", "note": "Over 5 of 12 sites, with a standard error of about 0.12. In r²SCAN the defect would probably ionise first at 5 of them, and the hop is shallow at 5 of them, where a larger cell would probably lower its barrier.", "DD-PBE0": 1.85}, {"member": "In:Y = 5:1, in cells of 150 atoms, cooled at 30 K/ps", "note": "Over 5 of 12 sites, with a standard error of about 0.23. In r²SCAN the defect would probably ionise first at 4 of them, and the hop is shallow at 5 of them, where a larger cell would probably lower its barrier.", "DD-PBE0": 1.32, "HISS": 1.48}, {"member": "In:La = 5:1, in cells of 150 atoms, cooled at 30 K/ps", "note": "Over 4 of 12 sites, with a standard error of about 0.40. In r²SCAN the defect would probably ionise first at 3 of them, and the hop is shallow at 4 of them, where a larger cell would probably lower its barrier.", "DD-PBE0": 1.67}, {"member": "In:Si = 5:1, in cells of 155 atoms, cooled at 30 K/ps", "note": "Over 15 of 24 sites, with a standard error of about 0.15. In r²SCAN the defect would probably ionise first at 12 of them, and the hop is shallow at 10 of them, where a larger cell would probably lower its barrier.", "DD-PBE0": 1.47}, {"member": "In:Ge = 5:1, in cells of 155 atoms, cooled at 30 K/ps", "note": "Over 10 of 24 sites, with a standard error of about 0.20. In r²SCAN the defect would probably ionise first at 10 of them, and the hop is shallow at 10 of them, where a larger cell would probably lower its barrier.", "DD-PBE0": 1.99}, {"member": "In:Sn = 5:1, in cells of 155 atoms, cooled at 30 K/ps", "note": "Over 5 of 24 sites, with a standard error of about 0.17. In r²SCAN the defect would probably ionise first at 5 of them, and the hop is shallow at 5 of them, where a larger cell would probably lower its barrier.", "DD-PBE0": 2.33}, {"member": "In:Ti = 5:1, in cells of 155 atoms, cooled at 30 K/ps", "note": "Over 9 of 24 sites, with a standard error of about 0.18. In r²SCAN the defect would probably ionise first at 8 of them, and the hop is shallow at 5 of them, where a larger cell would probably lower its barrier.", "DD-PBE0": 1.47}, {"member": "In:Hf = 5:1, in cells of 155 atoms, cooled at 30 K/ps", "note": "Over 8 of 24 sites, with a standard error of about 0.14. In r²SCAN the defect would probably ionise first at 7 of them, and the hop is shallow at 8 of them, where a larger cell would probably lower its barrier.", "DD-PBE0": 1.56}, {"member": "In:Nb = 5:1, in cells of 160 atoms, cooled at 30 K/ps", "note": "Over 5 of 12 sites, with a standard error of about 0.15. In r²SCAN the defect would probably ionise first at 5 of them, and the hop is shallow at 3 of them, where a larger cell would probably lower its barrier.", "HSE06": 1.56, "DD-PBE0": 1.58, "HISS": 1.93}, {"member": "In:W = 5:1, in cells of 165 atoms, cooled at 30 K/ps", "note": "Over 13 of 24 sites, with a standard error of about 0.22. In r²SCAN the defect would probably ionise first at 9 of them, and the hop is shallow at 7 of them, where a larger cell would probably lower its barrier.", "DD-PBE0": 1.37, "HISS": 1.62}], "agreement": {"all methods": {"on_each_member's_sign": {"agree": 3, "disagree": 0}, "on_each_pair's_order": {"agree": 0, "disagree": 0, "too_close_to_tell": 3}}, "HISS against DD-PBE0": {"on_each_member's_sign": {"agree": 3, "disagree": 0}, "on_each_pair's_order": {"agree": 0, "disagree": 0, "too_close_to_tell": 3}, "mean_difference": 0.253, "mean_absolute_difference_as_percent_of_the_mean_size": 17.8, "mean_absolute_difference_in_changes_between_members_as_percent_of_their_mean_size": null}}}, {"quantity": "the mean over sites of log10 of the rate per second of the lowest hop found at charge 0 (the vacancy moves), at 400 °C", "methods_and_checks": [{"for": ["In:Mg = 5:1, in cells of 145 atoms, cooled at 30 K/ps", "In:Sc = 5:1, in cells of 150 atoms, cooled at 30 K/ps", "In:Y = 5:1, in cells of 150 atoms, cooled at 30 K/ps", "In:La = 5:1, in cells of 150 atoms, cooled at 30 K/ps", "In:Si = 5:1, in cells of 155 atoms, cooled at 30 K/ps", "In:Ge = 5:1, in cells of 155 atoms, cooled at 30 K/ps", "In:Sn = 5:1, in cells of 155 atoms, cooled at 30 K/ps", "In:Hf = 5:1, in cells of 155 atoms, cooled at 30 K/ps"], "about": "Plane-wave PAW DFT, in periodic amorphous cells of 52 to 72 metal atoms that a learned potential quenched and r²SCAN relaxed. r²SCAN found the structures, and the hybrids are single points there. DD-PBE0 has 1/ε∞ of exact exchange, and HISS is a double range-separated hybrid. \"HSE06, relaxed\" is no single point, but has each structure converged again in HSE06. At each charge DFT relaxed starting structures about the site, and for a full shell that stayed there a learned potential proposed more. The lowest form at the site was taken, which needn't be the lowest in the cell. Where hops were searched, it then settled, step by step, into any lower minimum that it reaches with its electrons kept, either over less than 0.2 eV or, if that minimum is no hop away, by a way no higher than its lowest hop. Values are for the settled form unless they say otherwise. A vacancy lies at that O site of the perfect film which is left over when all O are matched to those by the least movement, so it can move while trapped electrons stay on some of the same metals. An ionised one often settles at another site, and its main level then includes that move. Annealing, which wasn't done, would let an ionised one find lower sites and the glass close up further about it, and so raise its levels. Where no other start held two electrons, some moved metals or an O by 1 to 3 Å to make room for them, and how fast such a form arises is unknown. A hop moves an O or H by over 1.5 Å to another site, or changes what an H is bonded to. It keeps any trapped electrons at every minimum and saddle on its way, and in r²SCAN has a barrier back of at least 0.15 eV. Its barrier is r²SCAN's highest saddle over the start, with no zero-point energy or correction for images. Where it has several, those within 0.1 eV of that one were tested too, and some lower ones, as where its prefactor is large. Its rate adds the waiting time over any of them that lengthens the wait by a quarter or more in some method. An untested one may still be the slowest. A rate is along that one way, and counts no time in any minimum but the start. A hop's end may fall further. A single hop may be undone, so these aren't the activation energies of diffusion. A hop is a site's lowest of its sort in r²SCAN, even where the defect would sooner ionise. A site has no value where none of that sort was converged, and may have none where its search suggests a lower one, so those that have one needn't be typical. Nor has it one in a method in which the hop is shallow, with a filled level at its start or a counted saddle over the conduction edge or within 0.3 eV of it. Rates are from harmonic transition-state theory with quantum modes and no thermal expansion, times Skodje and Truhlar's tunnelling factor for a parabolic barrier. A prefactor is one saddle's rate divided by exp(−barrier/kT), so it includes the zero-point energy, which the barrier leaves out. Every method's rate has r²SCAN's prefactor, in which any other mode within 15 cm⁻¹ of zero counts as 15. Two sites of a cell that give the same values, as where they lead to one form, count once. The methods share their sites, so they can agree on a difference that is only the sites' scatter, and the margin is only about one standard error of a difference. A random sample of defects was repeated, across some tens of amorphous oxides of In or Sn with various other cations. Against the RPA at the same structures, 227 barriers differed by 14% of their mean in r²SCAN, 8% in HSE06, 7% in DD-PBE0 and 18% in HISS (root mean squares). On average r²SCAN's were 7% lower, and HISS's 7% higher. The following tests are of the same methods in amorphous In–Ga–Zn oxides, and not in this film. Converged again in cells eight times as large, in r²SCAN at the lower cutoff, 61 barriers moved by 0.10 eV (root mean square; 12% of their mean), and most where the defect rearranges the film widely. Nine more had saddles whose filled level lay over r²SCAN's conduction edge or within 0.3 eV of it, and at least four of those ionised. Even with their electrons kept at the defect, the nine fell by 25% on average (17% in HSE06 at those structures), and two by over 75%. Nothing that this method gives for defects in this film has been checked against measurements. Against six measured amorphous oxides with Sn or Mg, HSE06's gaps were on average 31% too narrow, and HISS's and DD-PBE0's 12 and 15% off (root mean squares). What follows is of the same method in oxides of In, Ga and Zn alone. We found no measured barrier or rate that is known to be this defect's, so these values are unchecked. Models of films' anneals and transistors' drift that were built on like calculations have missed their tests against measurements."}, {"for": ["In:Ti = 5:1, in cells of 155 atoms, cooled at 30 K/ps"], "about": "Plane-wave PAW DFT, in periodic amorphous cells of 52 to 72 metal atoms that a learned potential quenched and r²SCAN relaxed. r²SCAN found the structures, and the hybrids are single points there. DD-PBE0 has 1/ε∞ of exact exchange, and HISS is a double range-separated hybrid. \"HSE06, relaxed\" is no single point, but has each structure converged again in HSE06. At each charge DFT relaxed starting structures about the site, and for a full shell that stayed there a learned potential proposed more. The lowest form at the site was taken, which needn't be the lowest in the cell. Where hops were searched, it then settled, step by step, into any lower minimum that it reaches with its electrons kept, either over less than 0.2 eV or, if that minimum is no hop away, by a way no higher than its lowest hop. Values are for the settled form unless they say otherwise. No search was made for single electrons on one or two Ti ions, which r²SCAN may not hold. A vacancy lies at that O site of the perfect film which is left over when all O are matched to those by the least movement, so it can move while trapped electrons stay on some of the same metals. An ionised one often settles at another site, and its main level then includes that move. Annealing, which wasn't done, would let an ionised one find lower sites and the glass close up further about it, and so raise its levels. Where no other start held two electrons, some moved metals or an O by 1 to 3 Å to make room for them, and how fast such a form arises is unknown. A hop moves an O or H by over 1.5 Å to another site, or changes what an H is bonded to. It keeps any trapped electrons at every minimum and saddle on its way, and in r²SCAN has a barrier back of at least 0.15 eV. Its barrier is r²SCAN's highest saddle over the start, with no zero-point energy or correction for images. Where it has several, those within 0.1 eV of that one were tested too, and some lower ones, as where its prefactor is large. Its rate adds the waiting time over any of them that lengthens the wait by a quarter or more in some method. An untested one may still be the slowest. A rate is along that one way, and counts no time in any minimum but the start. A hop's end may fall further. A single hop may be undone, so these aren't the activation energies of diffusion. A hop is a site's lowest of its sort in r²SCAN, even where the defect would sooner ionise. A site has no value where none of that sort was converged, and may have none where its search suggests a lower one, so those that have one needn't be typical. Nor has it one in a method in which the hop is shallow, with a filled level at its start or a counted saddle over the conduction edge or within 0.3 eV of it. Rates are from harmonic transition-state theory with quantum modes and no thermal expansion, times Skodje and Truhlar's tunnelling factor for a parabolic barrier. A prefactor is one saddle's rate divided by exp(−barrier/kT), so it includes the zero-point energy, which the barrier leaves out. Every method's rate has r²SCAN's prefactor, in which any other mode within 15 cm⁻¹ of zero counts as 15. Two sites of a cell that give the same values, as where they lead to one form, count once. The methods share their sites, so they can agree on a difference that is only the sites' scatter, and the margin is only about one standard error of a difference. A random sample of defects was repeated, across some tens of amorphous oxides of In or Sn with various other cations. Against the RPA at the same structures, 227 barriers differed by 14% of their mean in r²SCAN, 8% in HSE06, 7% in DD-PBE0 and 18% in HISS (root mean squares). On average r²SCAN's were 7% lower, and HISS's 7% higher. The following tests are of the same methods in amorphous In–Ga–Zn oxides, and not in this film. Converged again in cells eight times as large, in r²SCAN at the lower cutoff, 61 barriers moved by 0.10 eV (root mean square; 12% of their mean), and most where the defect rearranges the film widely. Nine more had saddles whose filled level lay over r²SCAN's conduction edge or within 0.3 eV of it, and at least four of those ionised. Even with their electrons kept at the defect, the nine fell by 25% on average (17% in HSE06 at those structures), and two by over 75%. Nothing that this method gives for defects in this film has been checked against measurements. Against six measured amorphous oxides with Sn or Mg, HSE06's gaps were on average 31% too narrow, and HISS's and DD-PBE0's 12 and 15% off (root mean squares). What follows is of the same method in oxides of In, Ga and Zn alone. We found no measured barrier or rate that is known to be this defect's, so these values are unchecked. Models of films' anneals and transistors' drift that were built on like calculations have missed their tests against measurements."}, {"for": ["In:Nb = 5:1, in cells of 160 atoms, cooled at 30 K/ps"], "about": "Plane-wave PAW DFT, in periodic amorphous cells of 52 to 72 metal atoms that a learned potential quenched and r²SCAN relaxed. r²SCAN found the structures, and the hybrids are single points there. DD-PBE0 has 1/ε∞ of exact exchange, and HISS is a double range-separated hybrid. \"HSE06, relaxed\" is no single point, but has each structure converged again in HSE06. At each charge DFT relaxed starting structures about the site, and for a full shell that stayed there a learned potential proposed more. The lowest form at the site was taken, which needn't be the lowest in the cell. Where hops were searched, it then settled, step by step, into any lower minimum that it reaches with its electrons kept, either over less than 0.2 eV or, if that minimum is no hop away, by a way no higher than its lowest hop. Values are for the settled form unless they say otherwise. No search was made for single electrons on one or two Nb ions, which r²SCAN may not hold. A vacancy lies at that O site of the perfect film which is left over when all O are matched to those by the least movement, so it can move while trapped electrons stay on some of the same metals. An ionised one often settles at another site, and its main level then includes that move. Annealing, which wasn't done, would let an ionised one find lower sites and the glass close up further about it, and so raise its levels. Where no other start held two electrons, some moved metals or an O by 1 to 3 Å to make room for them, and how fast such a form arises is unknown. A hop moves an O or H by over 1.5 Å to another site, or changes what an H is bonded to. It keeps any trapped electrons at every minimum and saddle on its way, and in r²SCAN has a barrier back of at least 0.15 eV. Its barrier is r²SCAN's highest saddle over the start, with no zero-point energy or correction for images. Where it has several, those within 0.1 eV of that one were tested too, and some lower ones, as where its prefactor is large. Its rate adds the waiting time over any of them that lengthens the wait by a quarter or more in some method. An untested one may still be the slowest. A rate is along that one way, and counts no time in any minimum but the start. A hop's end may fall further. A single hop may be undone, so these aren't the activation energies of diffusion. A hop is a site's lowest of its sort in r²SCAN, even where the defect would sooner ionise. A site has no value where none of that sort was converged, and may have none where its search suggests a lower one, so those that have one needn't be typical. Nor has it one in a method in which the hop is shallow, with a filled level at its start or a counted saddle over the conduction edge or within 0.3 eV of it. Rates are from harmonic transition-state theory with quantum modes and no thermal expansion, times Skodje and Truhlar's tunnelling factor for a parabolic barrier. A prefactor is one saddle's rate divided by exp(−barrier/kT), so it includes the zero-point energy, which the barrier leaves out. Every method's rate has r²SCAN's prefactor, in which any other mode within 15 cm⁻¹ of zero counts as 15. Two sites of a cell that give the same values, as where they lead to one form, count once. The methods share their sites, so they can agree on a difference that is only the sites' scatter, and the margin is only about one standard error of a difference. A random sample of defects was repeated, across some tens of amorphous oxides of In or Sn with various other cations. Against the RPA at the same structures, 227 barriers differed by 14% of their mean in r²SCAN, 8% in HSE06, 7% in DD-PBE0 and 18% in HISS (root mean squares). On average r²SCAN's were 7% lower, and HISS's 7% higher. The following tests are of the same methods in amorphous In–Ga–Zn oxides, and not in this film. Converged again in cells eight times as large, in r²SCAN at the lower cutoff, 61 barriers moved by 0.10 eV (root mean square; 12% of their mean), and most where the defect rearranges the film widely. Nine more had saddles whose filled level lay over r²SCAN's conduction edge or within 0.3 eV of it, and at least four of those ionised. Even with their electrons kept at the defect, the nine fell by 25% on average (17% in HSE06 at those structures), and two by over 75%. Nothing that this method gives for defects in this film has been checked against measurements. Against six measured amorphous oxides with Sn or Mg, HSE06's gaps were on average 31% too narrow, and HISS's and DD-PBE0's 12 and 15% off (root mean squares). What follows is of the same method in oxides of In, Ga and Zn alone. We found no measured barrier or rate that is known to be this defect's, so these values are unchecked. Models of films' anneals and transistors' drift that were built on like calculations have missed their tests against measurements."}, {"for": ["In:W = 5:1, in cells of 165 atoms, cooled at 30 K/ps"], "about": "Plane-wave PAW DFT, in periodic amorphous cells of 52 to 72 metal atoms that a learned potential quenched and r²SCAN relaxed. r²SCAN found the structures, and the hybrids are single points there. DD-PBE0 has 1/ε∞ of exact exchange, and HISS is a double range-separated hybrid. \"HSE06, relaxed\" is no single point, but has each structure converged again in HSE06. At each charge DFT relaxed starting structures about the site, and for a full shell that stayed there a learned potential proposed more. The lowest form at the site was taken, which needn't be the lowest in the cell. Where hops were searched, it then settled, step by step, into any lower minimum that it reaches with its electrons kept, either over less than 0.2 eV or, if that minimum is no hop away, by a way no higher than its lowest hop. Values are for the settled form unless they say otherwise. No search was made for single electrons on one or two W ions, which r²SCAN may not hold. A vacancy lies at that O site of the perfect film which is left over when all O are matched to those by the least movement, so it can move while trapped electrons stay on some of the same metals. An ionised one often settles at another site, and its main level then includes that move. Annealing, which wasn't done, would let an ionised one find lower sites and the glass close up further about it, and so raise its levels. Where no other start held two electrons, some moved metals or an O by 1 to 3 Å to make room for them, and how fast such a form arises is unknown. A hop moves an O or H by over 1.5 Å to another site, or changes what an H is bonded to. It keeps any trapped electrons at every minimum and saddle on its way, and in r²SCAN has a barrier back of at least 0.15 eV. Its barrier is r²SCAN's highest saddle over the start, with no zero-point energy or correction for images. Where it has several, those within 0.1 eV of that one were tested too, and some lower ones, as where its prefactor is large. Its rate adds the waiting time over any of them that lengthens the wait by a quarter or more in some method. An untested one may still be the slowest. A rate is along that one way, and counts no time in any minimum but the start. A hop's end may fall further. A single hop may be undone, so these aren't the activation energies of diffusion. A hop is a site's lowest of its sort in r²SCAN, even where the defect would sooner ionise. A site has no value where none of that sort was converged, and may have none where its search suggests a lower one, so those that have one needn't be typical. Nor has it one in a method in which the hop is shallow, with a filled level at its start or a counted saddle over the conduction edge or within 0.3 eV of it. Rates are from harmonic transition-state theory with quantum modes and no thermal expansion, times Skodje and Truhlar's tunnelling factor for a parabolic barrier. A prefactor is one saddle's rate divided by exp(−barrier/kT), so it includes the zero-point energy, which the barrier leaves out. Every method's rate has r²SCAN's prefactor, in which any other mode within 15 cm⁻¹ of zero counts as 15. Two sites of a cell that give the same values, as where they lead to one form, count once. The methods share their sites, so they can agree on a difference that is only the sites' scatter, and the margin is only about one standard error of a difference. A random sample of defects was repeated, across some tens of amorphous oxides of In or Sn with various other cations. Against the RPA at the same structures, 227 barriers differed by 14% of their mean in r²SCAN, 8% in HSE06, 7% in DD-PBE0 and 18% in HISS (root mean squares). On average r²SCAN's were 7% lower, and HISS's 7% higher. The following tests are of the same methods in amorphous In–Ga–Zn oxides, and not in this film. Converged again in cells eight times as large, in r²SCAN at the lower cutoff, 61 barriers moved by 0.10 eV (root mean square; 12% of their mean), and most where the defect rearranges the film widely. Nine more had saddles whose filled level lay over r²SCAN's conduction edge or within 0.3 eV of it, and at least four of those ionised. Even with their electrons kept at the defect, the nine fell by 25% on average (17% in HSE06 at those structures), and two by over 75%. Nothing that this method gives for defects in this film has been checked against measurements. Against six measured amorphous oxides with Sn or Mg, HSE06's gaps were on average 31% too narrow, and HISS's and DD-PBE0's 12 and 15% off (root mean squares). What follows is of the same method in oxides of In, Ga and Zn alone. We found no measured barrier or rate that is known to be this defect's, so these values are unchecked. Models of films' anneals and transistors' drift that were built on like calculations have missed their tests against measurements."}], "members": [{"member": "In:Mg = 5:1, in cells of 145 atoms, cooled at 30 K/ps", "note": "Over 6 of 24 sites, with a standard error of about 1.10. In r²SCAN the defect would probably ionise first at 6 of them, and the hop is shallow at 6 of them, where a larger cell would probably lower its barrier.", "DD-PBE0": 1.7}, {"member": "In:Sc = 5:1, in cells of 150 atoms, cooled at 30 K/ps", "note": "Over 5 of 12 sites, with a standard error of about 0.89. In r²SCAN the defect would probably ionise first at 5 of them, and the hop is shallow at 5 of them, where a larger cell would probably lower its barrier.", "DD-PBE0": -0.4}, {"member": "In:Y = 5:1, in cells of 150 atoms, cooled at 30 K/ps", "note": "Over 5 of 12 sites, with a standard error of about 1.70. In r²SCAN the defect would probably ionise first at 4 of them, and the hop is shallow at 5 of them, where a larger cell would probably lower its barrier.", "DD-PBE0": 3.3, "HISS": 2.1}, {"member": "In:La = 5:1, in cells of 150 atoms, cooled at 30 K/ps", "note": "Over 4 of 12 sites, with a standard error of about 2.75. In r²SCAN the defect would probably ionise first at 3 of them, and the hop is shallow at 4 of them, where a larger cell would probably lower its barrier.", "DD-PBE0": 1.2}, {"member": "In:Si = 5:1, in cells of 155 atoms, cooled at 30 K/ps", "note": "Over 15 of 24 sites, with a standard error of about 1.01. In r²SCAN the defect would probably ionise first at 12 of them, and the hop is shallow at 10 of them, where a larger cell would probably lower its barrier.", "DD-PBE0": 2.3}, {"member": "In:Ge = 5:1, in cells of 155 atoms, cooled at 30 K/ps", "note": "Over 10 of 24 sites, with a standard error of about 1.11. In r²SCAN the defect would probably ionise first at 10 of them, and the hop is shallow at 10 of them, where a larger cell would probably lower its barrier.", "DD-PBE0": -0.6}, {"member": "In:Sn = 5:1, in cells of 155 atoms, cooled at 30 K/ps", "note": "Over 5 of 24 sites, with a standard error of about 1.25. In r²SCAN the defect would probably ionise first at 5 of them, and the hop is shallow at 5 of them, where a larger cell would probably lower its barrier.", "DD-PBE0": -3.8}, {"member": "In:Ti = 5:1, in cells of 155 atoms, cooled at 30 K/ps", "note": "Over 9 of 24 sites, with a standard error of about 1.40. In r²SCAN the defect would probably ionise first at 8 of them, and the hop is shallow at 5 of them, where a larger cell would probably lower its barrier.", "DD-PBE0": 2.3}, {"member": "In:Hf = 5:1, in cells of 155 atoms, cooled at 30 K/ps", "note": "Over 8 of 24 sites, with a standard error of about 1.20. In r²SCAN the defect would probably ionise first at 7 of them, and the hop is shallow at 8 of them, where a larger cell would probably lower its barrier.", "DD-PBE0": 2.0}, {"member": "In:Nb = 5:1, in cells of 160 atoms, cooled at 30 K/ps", "note": "Over 5 of 12 sites, with a standard error of about 1.30. In r²SCAN the defect would probably ionise first at 5 of them, and the hop is shallow at 3 of them, where a larger cell would probably lower its barrier.", "HSE06": 2.0, "DD-PBE0": 1.8, "HISS": -0.8}, {"member": "In:W = 5:1, in cells of 165 atoms, cooled at 30 K/ps", "note": "Over 13 of 24 sites, with a standard error of about 1.47. In r²SCAN the defect would probably ionise first at 9 of them, and the hop is shallow at 7 of them, where a larger cell would probably lower its barrier.", "DD-PBE0": 3.5, "HISS": 1.7}], "agreement": {"margin": 3.89, "all methods": {"on_each_member's_sign": {"agree": 0, "disagree": 0, "too_close_to_tell": 3}, "on_each_pair's_order": {"agree": 0, "disagree": 0, "too_close_to_tell": 3}}, "HISS against DD-PBE0": {"on_each_member's_sign": {"agree": 0, "disagree": 0, "too_close_to_tell": 3}, "on_each_pair's_order": {"agree": 0, "disagree": 0, "too_close_to_tell": 3}, "mean_difference": -1.87, "mean_absolute_difference_as_percent_of_the_mean_size": null, "mean_absolute_difference_in_changes_between_members_as_percent_of_their_mean_size": null}}}]}